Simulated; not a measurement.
{"material": "B in Ti at 800 K", "family": "solutes at the grain boundaries of liners, plugs and other chip metals", "design": {"metal": "Ti", "solute": "B", "kelvin": 800}, "subject": "A solute's segregation to high-angle grain boundaries of a metal", "method": "The DFT code: r²SCAN with PAW at 420 eV and Gaussian smearing of 0.2 eV, extrapolated to none, with spin where the host is Co, and a starting spin on solutes that may keep one. One solute lies in a crystal of 96 to 128 atoms, or at one of three high-angle boundaries in a periodic bicrystal of 80 to 112. The learned potential PET-OMat (or PET-MAD, for Ti, and for O and F in Co, Mo and W) picks up to four sites at each, and DFT relaxes them. The boundaries' widths, the harmonic vibrations and the thermal expansion come from such a potential. White and Coghlan's isotherm combines the sites. Each energy is corrected, from DFT's stress, for the strain that the cell would release if the grain could swell or the boundary widen. The boundary's stiffness is the potential's.", "check_against_measurements": {"summary": "No usable free energy of one solute was found measured in any of these metals, so the checks are on others. On fourteen pairs in Cu, Ni, Al, Pt and Nb, the change between two solutes was 0.28 eV off, against 0.46 for predicting no change, and on ten in Fe it was 0.55 against 0.35, mostly since P and S were 1.1 and 0.7 eV too strong, with nearly every large change in the right direction. The measured values were about 0.6 of ours, so the error grows with the strength. Four pairs in hcp metals were checked, which is too few for a verdict. Ca and Y in Mg (−0.37 and −0.25 eV) were near the −0.32 and −0.27 that we derived from single boundaries' profiles (Mouhib 2024, whose own value from the peak is about −0.16, and Robson 2016). Co and Cr in Zr were too strong by 1.2 and 0.5 eV, against tracer diffusion's −0.07 and 0 (Corvalán Moya 2007), and the cause is unchecked. In an as-grown Ru film, which needn't be at equilibrium, one impurity that segregates in our calculation wasn't enriched at the boundaries (Wang and co-workers). Nothing checks the deepest site or the added volume, and the clean boundaries' energies, which the reports print, failed a check against hot metals, by threefold in W and Mo.", "properties": {"free energy of segregation to the boundaries": {"bar": "unchecked", "least_change_taken_as_resolved": "0.7 eV"}}, "failed": {"a clean boundary's energy": "an error in a change of 0.60 in the logarithm, against a bar of 0.30 and 0.50 for predicting no change"}}, "limits": "Three ordered boundaries stand for a polycrystal's. The sites fill independently, so solutes neither attract nor repel one another, beyond their own images 5 to 10 Å away. Whether the solute would dissolve or precipitate isn't tested. A site is set aside if the boundary rebuilds around it and stays so without the solute. In the small cell one grain can slide about 1 Å towards a solute. Such sites are kept, and their number is rough. A solute with no preference comes out near −0.05 eV, since the sites that are counted can make several monolayers. The boundaries in Ti, hcp Co and Au include twins or other boundaries of low energy, since some that are more general rebuild in the potential. r²SCAN in the DFT code gives hcp Co a fault of −75 mJ/m², against a measured 27 (Korner 1983), and magnetises Pd, which is held nonmagnetic here. The causes are unchecked. A solute with spin starts from one state in each cell, and no lower one is sought. In test cells of non-magnetic metals, of which only Cu's had a grain boundary, other starts lowered none by more than 0.13 eV, except Co in Au (0.7 eV). At the twist boundaries of Ti and hcp Co, the k-mesh lacks some of the cell's symmetry along its long axis, which the DFT code may warn of. The effect wasn't measured.", "values": [{"property": "volume that one dissolved atom adds", "value": 9.996, "unit": "Å³"}, {"property": "free energy of segregation to the boundaries", "value": -0.167, "unit": "eV"}, {"property": "segregation energy at the deepest site that was calculated", "value": -0.754, "unit": "eV"}], "free_energy_of_segregation_eV_by_kelvin": {"400": -0.172, "500": -0.163, "600": -0.16, "700": -0.162, "800": -0.167, "900": -0.175}, "report": "Ti is hcp here, with a = 2.935 Å, c = 4.637 Å and a bulk modulus of 118 GPa.\nIn the grain, B (interstitial, 6 neighbours at 2.16 Å and the next at 3.59) changes the volume by +10.00 Å³, or +58% of one Ti atom's. The learned potential PET-MAD relaxed that cell, and r²SCAN relaxed it further.\nAnother site there (interstitial, 6 neighbours at 2.15–2.16 Å and the next at 3.58) is 0.00 eV higher.\nThe energy to move one B from the grain to each site, without vibrations, so that a negative one attracts it. The learned potential PET-MAD picked and first relaxed these sites, and r²SCAN in the DFT code relaxed them further wherever its forces asked for that. A site's number names a place in that clean boundary, and is the same for every solute in this metal. Its count can take in other sites that are nearly alike.\n  Σ13(31-40) tilt, clean 0.84 J/m² at 0 K:\n    -0.75 eV, counted as 2.0 sites/nm² (interstitial, 9 neighbours at 2.24–2.72 Å and the next at 3.77)\n    -0.53 eV, counted as 2.0 sites/nm² (interstitial, 9 neighbours at 2.30–2.86 Å and the next at 3.61)\n    -0.51 eV, counted as 2.0 sites/nm² (interstitial, 9 neighbours at 2.30–2.80 Å and the next at 3.67)\n    -0.30 eV, counted as 2.0 sites/nm² (in place of one Ti, 1.3 Å from site 7, 10 neighbours at 2.35–3.03 Å and the next at 3.72)\n  (10-11) twin, clean 0.12 J/m² at 0 K:\n    -0.07 eV, counted as 12.9 sites/nm² (interstitial, with like sites only 2.94 Å apart, 6 neighbours at 2.14–2.30 Å and the next at 2.97)\n    -0.05 eV, counted as 6.4 sites/nm² (interstitial, with like sites only 2.94 Å apart, 6 neighbours at 2.15–2.32 Å and the next at 2.87)\n    +0.05 eV, counted as 12.9 sites/nm² (interstitial, with like sites only 2.94 Å apart, 6 neighbours at 2.13–2.26 Å and the next at 3.02)\n    +0.30 eV, counted as 6.4 sites/nm² (in place of one Ti, 0.2 Å from site 2, with like sites only 2.94 Å apart, 3 neighbours at 2.34–2.37 Å and the next at 2.59)\n  Σ7(0001) twist, clean 0.39 J/m² at 0 K:\n    -0.24 eV, counted as 3.8 sites/nm² (interstitial, 6 neighbours at 2.18–2.20 Å and the next at 3.48)\n    -0.05 eV, counted as 11.5 sites/nm² (interstitial, 6 neighbours at 2.15–2.22 Å and the next at 3.21)\n    +0.09 eV, counted as 32.6 sites/nm² (interstitial, 6 neighbours at 2.16 Å and the next at 3.58)\n    +0.86 eV, counted as 3.8 sites/nm² (in place of one Ti, with the grains slid, 9 neighbours at 2.29–3.10 Å and the next at 3.91)\nTo the three boundaries together, at 800 K and a quarter of a monolayer, the free energy of segregation is -0.17 eV. It would be -0.16 without the vibrations and thermal expansion, which are the learned potential's, on the structures that it relaxed.", "cells": [{"cell": "clean grain", "k_mesh": [5, 5, 4], "energy_eV": -240419.26746947475, "stress_GPa": [[-0.0823, -0.0, 0.0], [-0.0, -0.0823, 0.0], [0.0, 0.0, -0.0944]], "total_site_moment_bohr_magnetons": 0.0, "start_made_by": "the ideal lattice", "start_angstrom": {"symbols": ["Ti", "Ti", "Ti", "Ti", "Ti", "Ti", "Ti", "Ti", "Ti", "Ti", "Ti", "Ti", "Ti", "Ti", "Ti", "Ti", "Ti", "Ti", "Ti", "Ti", "Ti", "Ti", "Ti", "Ti", "Ti", "Ti", "Ti", "Ti", "Ti", "Ti", "Ti", "Ti", "Ti", "Ti", "Ti", "Ti", "Ti", "Ti", "Ti", "Ti", "Ti", "Ti", "Ti", "Ti", "Ti", "Ti", "Ti", "Ti", "Ti", "Ti", "Ti", "Ti", "Ti", "Ti", "Ti", "Ti", "Ti", "Ti", "Ti", "Ti", "Ti", "Ti", "Ti", "Ti", "Ti", "Ti", "Ti", "Ti", "Ti", "Ti", "Ti", "Ti", "Ti", "Ti", "Ti", "Ti", "Ti", "Ti", "Ti", "Ti", "Ti", "Ti", "Ti", "Ti", "Ti", "Ti", "Ti", "Ti", "Ti", "Ti", "Ti", "Ti", "Ti", "Ti", "Ti", "Ti"], "cell": [[11.7404, 0.0, 0.0], [-5.8702, 10.167485, 0.0], [0.0, 0.0, 13.9107]], "positions": [[0.0, 0.0, 0.0], [0.0, 1.694581, 2.31845], [0.0, 0.0, 4.6369], [0.0, 1.694581, 6.95535], [0.0, 0.0, 9.2738], [0.0, 1.694581, 11.59225], [-1.46755, 2.541871, 0.0], [-1.46755, 4.236452, 2.31845], [-1.46755, 2.541871, 4.6369], [-1.46755, 4.236452, 6.95535], [-1.46755, 2.541871, 9.2738], [-1.46755, 4.236452, 11.59225], [-2.9351, 5.083742, 0.0], [-2.9351, 6.778323, 2.31845], [-2.9351, 5.083742, 4.6369], [-2.9351, 6.778323, 6.95535], [-2.9351, 5.083742, 9.2738], [-2.9351, 6.778323, 11.59225], [-4.40265, 7.625613, 0.0], [-4.40265, 9.320194, 2.31845], [-4.40265, 7.625613, 4.6369], [-4.40265, 9.320194, 6.95535], [-4.40265, 7.625613, 9.2738], [-4.40265, 9.320194, 11.59225], [2.9351, 0.0, 0.0], [2.9351, 1.694581, 2.31845], [2.9351, 0.0, 4.6369], [2.9351, 1.694581, 6.95535], [2.9351, 0.0, 9.2738], [2.9351, 1.694581, 11.59225], [1.46755, 2.541871, 0.0], [1.46755, 4.236452, 2.31845], [1.46755, 2.541871, 4.6369], [1.46755, 4.236452, 6.95535], [1.46755, 2.541871, 9.2738], [1.46755, 4.236452, 11.59225], [0.0, 5.083742, 0.0], [0.0, 6.778323, 2.31845], [0.0, 5.083742, 4.6369], [0.0, 6.778323, 6.95535], [0.0, 5.083742, 9.2738], [0.0, 6.778323, 11.59225], [-1.46755, 7.625613, 0.0], [-1.46755, 9.320194, 2.31845], [-1.46755, 7.625613, 4.6369], [-1.46755, 9.320194, 6.95535], [-1.46755, 7.625613, 9.2738], [-1.46755, 9.320194, 11.59225], [5.8702, 0.0, 0.0], [5.8702, 1.694581, 2.31845], [5.8702, 0.0, 4.6369], [5.8702, 1.694581, 6.95535], [5.8702, 0.0, 9.2738], [5.8702, 1.694581, 11.59225], [4.40265, 2.541871, 0.0], [4.40265, 4.236452, 2.31845], [4.40265, 2.541871, 4.6369], [4.40265, 4.236452, 6.95535], [4.40265, 2.541871, 9.2738], [4.40265, 4.236452, 11.59225], [2.9351, 5.083742, 0.0], [2.9351, 6.778323, 2.31845], [2.9351, 5.083742, 4.6369], [2.9351, 6.778323, 6.95535], [2.9351, 5.083742, 9.2738], [2.9351, 6.778323, 11.59225], [1.46755, 7.625613, 0.0], [1.46755, 9.320194, 2.31845], [1.46755, 7.625613, 4.6369], [1.46755, 9.320194, 6.95535], [1.46755, 7.625613, 9.2738], [1.46755, 9.320194, 11.59225], [8.8053, 0.0, 0.0], [8.8053, 1.694581, 2.31845], [8.8053, 0.0, 4.6369], [8.8053, 1.694581, 6.95535], [8.8053, 0.0, 9.2738], [8.8053, 1.694581, 11.59225], [7.33775, 2.541871, 0.0], [7.33775, 4.236452, 2.31845], [7.33775, 2.541871, 4.6369], [7.33775, 4.236452, 6.95535], [7.33775, 2.541871, 9.2738], [7.33775, 4.236452, 11.59225], [5.8702, 5.083742, 0.0], [5.8702, 6.778323, 2.31845], [5.8702, 5.083742, 4.6369], [5.8702, 6.778323, 6.95535], [5.8702, 5.083742, 9.2738], [5.8702, 6.778323, 11.59225], [4.40265, 7.625613, 0.0], [4.40265, 9.320194, 2.31845], [4.40265, 7.625613, 4.6369], [4.40265, 9.320194, 6.95535], [4.40265, 7.625613, 9.2738], [4.40265, 9.320194, 11.59225]]}, "relaxed_by_dft_angstrom": {"symbols": ["Ti", "Ti", "Ti", "Ti", "Ti", "Ti", "Ti", "Ti", "Ti", "Ti", "Ti", "Ti", "Ti", "Ti", "Ti", "Ti", "Ti", "Ti", "Ti", "Ti", "Ti", "Ti", "Ti", "Ti", "Ti", "Ti", "Ti", "Ti", "Ti", "Ti", "Ti", "Ti", "Ti", "Ti", "Ti", "Ti", "Ti", "Ti", "Ti", "Ti", "Ti", "Ti", "Ti", "Ti", "Ti", "Ti", "Ti", "Ti", "Ti", "Ti", "Ti", "Ti", "Ti", "Ti", "Ti", "Ti", "Ti", "Ti", "Ti", "Ti", "Ti", "Ti", "Ti", "Ti", "Ti", "Ti", "Ti", "Ti", "Ti", "Ti", "Ti", "Ti", "Ti", "Ti", "Ti", "Ti", "Ti", "Ti", "Ti", "Ti", "Ti", "Ti", "Ti", "Ti", "Ti", "Ti", "Ti", "Ti", "Ti", "Ti", "Ti", "Ti", "Ti", "Ti", "Ti", "Ti"], "cell": [[11.7404, 0.0, 0.0], [-5.8702, 10.167485, 0.0], [0.0, 0.0, 13.9107]], "positions": [[-0.0, -0.0, -0.0], [0.0, 1.694581, 2.31845], [-0.0, -0.0, 4.6369], [0.0, 1.694581, 6.95535], [-0.0, -0.0, 9.2738], [0.0, 1.694581, 11.59225], [-1.46755, 2.541871, -0.0], [-1.46755, 4.236452, 2.31845], [-1.46755, 2.541871, 4.6369], [-1.46755, 4.236452, 6.95535], [-1.46755, 2.541871, 9.2738], [-1.46755, 4.236452, 11.59225], [-2.9351, 5.083742, -0.0], [-2.9351, 6.778323, 2.31845], [-2.9351, 5.083742, 4.6369], [-2.9351, 6.778323, 6.95535], [-2.9351, 5.083742, 9.2738], [-2.9351, 6.778323, 11.59225], [-4.40265, 7.625613, -0.0], [-4.40265, 9.320194, 2.31845], [-4.40265, 7.625613, 4.6369], [-4.40265, 9.320194, 6.95535], [-4.40265, 7.625613, 9.2738], [-4.40265, 9.320194, 11.59225], [2.9351, -0.0, -0.0], [2.9351, 1.694581, 2.31845], [2.9351, -0.0, 4.6369], [2.9351, 1.694581, 6.95535], [2.9351, -0.0, 9.2738], [2.9351, 1.694581, 11.59225], [1.46755, 2.541871, -0.0], [1.46755, 4.236452, 2.31845], [1.46755, 2.541871, 4.6369], [1.46755, 4.236452, 6.95535], [1.46755, 2.541871, 9.2738], [1.46755, 4.236452, 11.59225], [-0.0, 5.083742, -0.0], [-0.0, 6.778323, 2.31845], [-0.0, 5.083742, 4.6369], [-0.0, 6.778323, 6.95535], [-0.0, 5.083742, 9.2738], [-0.0, 6.778323, 11.59225], [-1.46755, 7.625613, -0.0], [-1.46755, 9.320194, 2.31845], [-1.46755, 7.625613, 4.6369], [-1.46755, 9.320194, 6.95535], [-1.46755, 7.625613, 9.2738], [-1.46755, 9.320194, 11.59225], [5.8702, -0.0, -0.0], [5.8702, 1.694581, 2.31845], [5.8702, -0.0, 4.6369], [5.8702, 1.694581, 6.95535], [5.8702, -0.0, 9.2738], [5.8702, 1.694581, 11.59225], [4.40265, 2.541871, -0.0], [4.40265, 4.236452, 2.31845], [4.40265, 2.541871, 4.6369], [4.40265, 4.236452, 6.95535], [4.40265, 2.541871, 9.2738], [4.40265, 4.236452, 11.59225], [2.9351, 5.083742, -0.0], [2.9351, 6.778323, 2.31845], [2.9351, 5.083742, 4.6369], [2.9351, 6.778323, 6.95535], [2.9351, 5.083742, 9.2738], [2.9351, 6.778323, 11.59225], [1.46755, 7.625613, -0.0], [1.46755, 9.320194, 2.31845], [1.46755, 7.625613, 4.6369], [1.46755, 9.320194, 6.95535], [1.46755, 7.625613, 9.2738], [1.46755, 9.320194, 11.59225], [8.8053, -0.0, -0.0], [8.8053, 1.694581, 2.31845], [8.8053, -0.0, 4.6369], [8.8053, 1.694581, 6.95535], [8.8053, -0.0, 9.2738], [8.8053, 1.694581, 11.59225], [7.33775, 2.541871, -0.0], [7.33775, 4.236452, 2.31845], [7.33775, 2.541871, 4.6369], [7.33775, 4.236452, 6.95535], [7.33775, 2.541871, 9.2738], [7.33775, 4.236452, 11.59225], [5.8702, 5.083742, -0.0], [5.8702, 6.778323, 2.31845], [5.8702, 5.083742, 4.6369], [5.8702, 6.778323, 6.95535], [5.8702, 5.083742, 9.2738], [5.8702, 6.778323, 11.59225], [4.40265, 7.625613, -0.0], [4.40265, 9.320194, 2.31845], [4.40265, 7.625613, 4.6369], [4.40265, 9.320194, 6.95535], [4.40265, 7.625613, 9.2738], [4.40265, 9.320194, 11.59225]]}}, {"cell": "grain with one B", "site": "interstitial, 6 neighbours at 2.16 Å and the next at 3.59", "energy_from_the_grain_eV": 0.0, "k_mesh": [5, 5, 4], "energy_eV": -240576.21961934725, "stress_GPa": [[-0.6743, 0.0, -0.0], [0.0, -0.6743, 0.0], [-0.0, 0.0, -1.0324]], "total_site_moment_bohr_magnetons": 0.0, "start_made_by": "relaxation in the learned potential PET-MAD", "start_angstrom": {"symbols": ["Ti", "Ti", "Ti", "Ti", "Ti", "Ti", "Ti", "Ti", "Ti", "Ti", "Ti", "Ti", "Ti", "Ti", "Ti", "Ti", "Ti", "Ti", "Ti", "Ti", "Ti", "Ti", "Ti", "Ti", "Ti", "Ti", "Ti", "Ti", "Ti", "Ti", "Ti", "Ti", "Ti", "Ti", "Ti", "Ti", "Ti", "Ti", "Ti", "Ti", "Ti", "Ti", "Ti", "Ti", "Ti", "Ti", "Ti", "Ti", "Ti", "Ti", "Ti", "Ti", "Ti", "Ti", "Ti", "Ti", "Ti", "Ti", "Ti", "Ti", "Ti", "Ti", "Ti", "Ti", "Ti", "Ti", "Ti", "Ti", "Ti", "Ti", "Ti", "Ti", "Ti", "Ti", "Ti", "Ti", "Ti", "Ti", "Ti", "Ti", "Ti", "Ti", "Ti", "Ti", "Ti", "Ti", "Ti", "Ti", "Ti", "Ti", "Ti", "Ti", "Ti", "Ti", "Ti", "Ti", "B"], "cell": [[11.7404, 0.0, 0.0], [-5.8702, 10.167485, 0.0], [0.0, 0.0, 13.9107]], "positions": [[-0.035184, -0.016698, -0.099852], [-0.035184, 1.719057, 2.427814], [-0.011839, -0.00322, 4.679859], [-0.002897, 1.700417, 6.976839], [-0.002897, 0.001943, 9.261823], [-0.011839, 1.705579, 11.558803], [-1.474477, 2.550033, 0.000666], [-1.471528, 4.244235, 2.32263], [-1.493224, 2.560857, 4.672369], [-1.463911, 4.244706, 6.966432], [-1.478128, 2.552141, 9.277039], [-1.458546, 4.237584, 11.60194], [-2.937829, 5.085783, 0.006094], [-2.93348, 6.776411, 2.32263], [-2.93068, 5.08991, 4.650854], [-2.929263, 6.782771, 6.966432], [-2.935613, 5.087062, 9.284201], [-2.932749, 6.790979, 11.60194], [-4.402176, 7.620957, 0.000666], [-4.402176, 9.28291, 2.427814], [-4.402176, 7.59931, 4.672369], [-4.402176, 9.320191, 6.976839], [-4.402176, 7.616741, 9.277039], [-4.402176, 9.309866, 11.558803], [2.971232, -0.016698, -0.099852], [2.971232, 1.719057, 2.427814], [2.947887, -0.00322, 4.679859], [2.938945, 1.700417, 6.976839], [2.938945, 0.001943, 9.261823], [2.947887, 1.705579, 11.558803], [1.468024, 2.586934, -0.099852], [1.468024, 4.248887, 2.327295], [1.468024, 2.559978, 4.679859], [1.468024, 4.253103, 6.961623], [1.468024, 2.549653, 9.261823], [1.468024, 4.270535, 11.566293], [-0.000672, 5.093434, 0.005332], [0.003677, 6.784062, 2.321868], [-0.001403, 5.078866, 4.636721], [0.001461, 6.782783, 6.95446], [-0.004889, 5.087073, 9.27223], [-0.003472, 6.779935, 11.587808], [-1.462624, 7.62561, 0.005332], [-1.459675, 9.319811, 2.327295], [-1.475606, 7.63226, 4.636721], [-1.456024, 9.317703, 6.961623], [-1.470241, 7.625138, 9.27223], [-1.440928, 9.308987, 11.566293], [5.876272, 0.001981, 0.005332], [5.876272, 1.700379, 2.32263], [5.864021, 0.009898, 4.636721], [5.872872, 1.693546, 6.966432], [5.872872, 0.008813, 9.27223], [5.864021, 1.692461, 11.60194], [4.410525, 2.550033, 0.000666], [4.407576, 4.244235, 2.32263], [4.429272, 2.560857, 4.672369], [4.399959, 4.244706, 6.966432], [4.414176, 2.552141, 9.277039], [4.394594, 4.237584, 11.60194], [2.93672, 5.093434, 0.005332], [2.932371, 6.784062, 2.321868], [2.937451, 5.078866, 4.636721], [2.934587, 6.782783, 6.95446], [2.940937, 5.087073, 9.27223], [2.93952, 6.779935, 11.587808], [1.468024, 7.629503, -0.001318], [1.468024, 9.320385, 2.321868], [1.468024, 7.629503, 4.639259], [1.468024, 9.322944, 6.95446], [1.468024, 7.629503, 9.275992], [1.468024, 9.32864, 11.587808], [8.800176, 0.001981, 0.005332], [8.800176, 1.700379, 2.32263], [8.812427, 0.009898, 4.636721], [8.803577, 1.693546, 6.966432], [8.803577, 0.008813, 9.27223], [8.812427, 1.692461, 11.60194], [7.338224, 2.549459, 0.006094], [7.338224, 4.240341, 2.32928], [7.338224, 2.541204, 4.650854], [7.338224, 4.240341, 6.962669], [7.338224, 2.5469, 9.284201], [7.338224, 4.240341, 11.599402], [5.873877, 5.085783, 0.006094], [5.869528, 6.776411, 2.32263], [5.866728, 5.08991, 4.650854], [5.865311, 6.782771, 6.966432], [5.871661, 5.087062, 9.284201], [5.868797, 6.790979, 11.60194], [4.398672, 7.62561, 0.005332], [4.395723, 9.319811, 2.327295], [4.411654, 7.63226, 4.636721], [4.392072, 9.317703, 6.961623], [4.406289, 7.625138, 9.27223], [4.376976, 9.308987, 11.566293], [1.468024, 0.85118, 1.163981]]}, "relaxed_by_dft_angstrom": {"symbols": ["Ti", "Ti", "Ti", "Ti", "Ti", "Ti", "Ti", "Ti", "Ti", "Ti", "Ti", "Ti", "Ti", "Ti", "Ti", "Ti", "Ti", "Ti", "Ti", "Ti", "Ti", "Ti", "Ti", "Ti", "Ti", "Ti", "Ti", "Ti", "Ti", "Ti", "Ti", "Ti", "Ti", "Ti", "Ti", "Ti", "Ti", "Ti", "Ti", "Ti", "Ti", "Ti", "Ti", "Ti", "Ti", "Ti", "Ti", "Ti", "Ti", "Ti", "Ti", "Ti", "Ti", "Ti", "Ti", "Ti", "Ti", "Ti", "Ti", "Ti", "Ti", "Ti", "Ti", "Ti", "Ti", "Ti", "Ti", "Ti", "Ti", "Ti", "Ti", "Ti", "Ti", "Ti", "Ti", "Ti", "Ti", "Ti", "Ti", "Ti", "Ti", "Ti", "Ti", "Ti", "Ti", "Ti", "Ti", "Ti", "Ti", "Ti", "Ti", "Ti", "Ti", "Ti", "Ti", "Ti", "B"], "cell": [[11.7404, 0.0, 0.0], [-5.8702, 10.167485, 0.0], [0.0, 0.0, 13.9107]], "positions": [[-0.039212, -0.019023, -0.107055], [-0.039212, 1.721383, 2.435017], [-0.01525, -0.005189, 4.664963], [-0.002965, 1.700456, 6.97738], [-0.002965, 0.001903, 9.261282], [-0.01525, 1.707548, 11.573699], [-1.472278, 2.548764, -0.014338], [-1.481109, 4.245676, 2.328474], [-1.500263, 2.564921, 4.673096], [-1.467594, 4.244902, 6.969344], [-1.47161, 2.548378, 9.270944], [-1.463022, 4.243404, 11.59424], [-2.938179, 5.085581, 0.004654], [-2.937022, 6.767392, 2.328474], [-2.92961, 5.090528, 4.658551], [-2.930935, 6.779483, 6.969344], [-2.935555, 5.087095, 9.282999], [-2.929947, 6.784192, 11.59424], [-4.402176, 7.623496, -0.014338], [-4.402176, 9.278258, 2.435017], [-4.402176, 7.591182, 4.673096], [-4.402176, 9.320112, 6.97738], [-4.402176, 7.624267, 9.270944], [-4.402176, 9.305927, 11.573699], [2.97526, -0.019023, -0.107055], [2.97526, 1.721383, 2.435017], [2.951298, -0.005189, 4.664963], [2.939014, 1.700456, 6.97738], [2.939014, 0.001903, 9.261282], [2.951298, 1.707548, 11.573699], [1.468024, 2.591586, -0.107055], [1.468024, 4.246349, 2.3423], [1.468024, 2.563917, 4.664963], [1.468024, 4.245577, 6.967717], [1.468024, 2.549732, 9.261282], [1.468024, 4.278663, 11.565566], [0.00287, 5.102452, -0.000512], [0.004027, 6.784264, 2.323308], [-0.004205, 5.085653, 4.644422], [0.001404, 6.782749, 6.955662], [-0.003217, 5.090361, 9.269318], [-0.004542, 6.779317, 11.580111], [-1.453043, 7.624168, -0.000512], [-1.461874, 9.32108, 2.3423], [-1.47113, 7.62644, 4.644422], [-1.462542, 9.321466, 6.967717], [-1.466558, 7.624942, 9.269318], [-1.433889, 9.304923, 11.565566], [5.882311, -0.005596, -0.000512], [5.882311, 1.707955, 2.328474], [5.8713, 0.008931, 4.644422], [5.874883, 1.696638, 6.969344], [5.874883, 0.005721, 9.269318], [5.8713, 1.693428, 11.59424], [4.408326, 2.548764, -0.014338], [4.417157, 4.245676, 2.328474], [4.436311, 2.564921, 4.673096], [4.403642, 4.244902, 6.969344], [4.407658, 2.548378, 9.270944], [4.39907, 4.243404, 11.59424], [2.933178, 5.102452, -0.000512], [2.932021, 6.784264, 2.323308], [2.940253, 5.085653, 4.644422], [2.934645, 6.782749, 6.955662], [2.939265, 5.090361, 9.269318], [2.94059, 6.779317, 11.580111], [1.468024, 7.629503, -0.011538], [1.468024, 9.319982, 2.323308], [1.468024, 7.629503, 4.631433], [1.468024, 9.323011, 6.955662], [1.468024, 7.629503, 9.273041], [1.468024, 9.329876, 11.580111], [8.794137, -0.005596, -0.000512], [8.794137, 1.707955, 2.328474], [8.805148, 0.008931, 4.644422], [8.801565, 1.696638, 6.969344], [8.801565, 0.005721, 9.269318], [8.805148, 1.693428, 11.59424], [7.338224, 2.549863, 0.004654], [7.338224, 4.240341, 2.3395], [7.338224, 2.539969, 4.658551], [7.338224, 4.240341, 6.965621], [7.338224, 2.546834, 9.282999], [7.338224, 4.240341, 11.607229], [5.874227, 5.085581, 0.004654], [5.87307, 6.767392, 2.328474], [5.865658, 5.090528, 4.658551], [5.866983, 6.779483, 6.969344], [5.871604, 5.087095, 9.282999], [5.865995, 6.784192, 11.59424], [4.389091, 7.624168, -0.000512], [4.397922, 9.32108, 2.3423], [4.407178, 7.62644, 4.644422], [4.39859, 9.321466, 6.967717], [4.402606, 7.624942, 9.269318], [4.369937, 9.304923, 11.565566], [1.468024, 0.85118, 1.163981]]}}, {"cell": "grain with one B", "site": "interstitial, 6 neighbours at 2.15–2.16 Å and the next at 3.58", "energy_from_the_grain_eV": 0.0, "k_mesh": [5, 5, 4], "energy_eV": -240576.2193543649, "stress_GPa": [[-0.6745, 0.0047, 0.0051], [0.0047, -0.6799, 0.0029], [0.0051, 0.0029, -1.0357]], "total_site_moment_bohr_magnetons": 0.0, "start_made_by": "relaxation in the learned potential PET-MAD", "start_angstrom": {"symbols": ["Ti", "Ti", "Ti", "Ti", "Ti", "Ti", "Ti", "Ti", "Ti", "Ti", "Ti", "Ti", "Ti", "Ti", "Ti", "Ti", "Ti", "Ti", "Ti", "Ti", "Ti", "Ti", "Ti", "Ti", "Ti", "Ti", "Ti", "Ti", "Ti", "Ti", "Ti", "Ti", "Ti", "Ti", "Ti", "Ti", "Ti", "Ti", "Ti", "Ti", "Ti", "Ti", "Ti", "Ti", "Ti", "Ti", "Ti", "Ti", "Ti", "Ti", "Ti", "Ti", "Ti", "Ti", "Ti", "Ti", "Ti", "Ti", "Ti", "Ti", "Ti", "Ti", "Ti", "Ti", "Ti", "Ti", "Ti", "Ti", "Ti", "Ti", "Ti", "Ti", "Ti", "Ti", "Ti", "Ti", "Ti", "Ti", "Ti", "Ti", "Ti", "Ti", "Ti", "Ti", "Ti", "Ti", "Ti", "Ti", "Ti", "Ti", "Ti", "Ti", "Ti", "Ti", "Ti", "Ti", "B"], "cell": [[11.7404, 0.0, 0.0], [-5.8702, 10.167485, 0.0], [0.0, 0.0, 13.9107]], "positions": [[0.100516, 0.153498, -0.270585], [-0.049525, 1.507637, 2.217972], [0.020468, -0.021583, 4.693128], [-0.011775, 1.699006, 6.942875], [0.015451, 0.020709, 9.262492], [0.009783, 1.803233, 11.499651], [-1.437049, 2.593037, -0.005038], [-1.442051, 4.198935, 2.325704], [-1.449358, 2.500184, 4.610392], [-1.466895, 4.240209, 6.948963], [-1.477004, 2.580033, 9.264134], [-1.480444, 4.274925, 11.587841], [-2.930214, 5.105137, 0.017555], [-2.920779, 6.768984, 2.336903], [-2.93008, 5.075558, 4.636162], [-2.912193, 6.783723, 6.962383], [-2.938444, 5.115022, 9.274895], [-2.911131, 6.792326, 11.605024], [-4.444239, 7.671511, -0.003042], [-4.323183, 9.292368, 2.411232], [-4.394779, 7.602805, 4.675426], [-4.393724, 9.327899, 6.97999], [-4.390415, 7.63773, 9.267464], [-4.318654, 9.320577, 11.542612], [2.976229, 0.049797, 0.000315], [2.920827, 1.710665, 2.317161], [2.952069, 0.02405, 4.670559], [2.918617, 1.721905, 6.949089], [2.962489, 0.043625, 9.277514], [2.899198, 1.722283, 11.603974], [1.461366, 2.60766, -0.008666], [1.41029, 4.214287, 2.316918], [1.409367, 2.524863, 4.597771], [1.453373, 4.237854, 6.944498], [1.482416, 2.577846, 9.247812], [1.468706, 4.284422, 11.577127], [-0.012333, 5.15259, -0.003452], [-0.008927, 6.781758, 2.333641], [-0.0115, 5.121339, 4.646877], [-0.001219, 6.798945, 6.970465], [-0.001593, 5.115627, 9.280262], [0.00568, 6.838659, 11.603075], [-1.464896, 7.686792, 0.0158], [-1.450094, 9.354931, 2.328134], [-1.478745, 7.666778, 4.642453], [-1.467965, 9.340239, 6.982344], [-1.474611, 7.661197, 9.288453], [-1.425257, 9.365739, 11.613776], [5.937235, 0.049596, 0.022994], [5.835953, 1.750776, 2.343364], [5.847288, 0.034075, 4.673485], [5.862594, 1.722993, 6.97035], [5.895284, 0.02407, 9.306114], [5.8626, 1.734429, 11.603735], [4.423349, 2.562411, 0.006271], [4.367551, 4.275833, 2.324112], [4.366767, 2.578211, 4.647537], [4.394574, 4.271449, 6.962159], [4.40461, 2.564328, 9.280147], [4.391808, 4.27782, 11.608159], [2.915499, 5.097084, 0.011778], [2.89062, 6.778694, 2.339597], [2.893721, 5.080979, 4.636836], [2.902835, 6.787508, 6.973098], [2.937158, 5.105215, 9.268268], [2.924998, 6.786744, 11.580053], [1.479967, 7.657107, 0.022751], [1.432877, 9.369535, 2.348578], [1.48072, 7.681647, 4.646638], [1.448172, 9.336398, 7.0028], [1.471338, 7.664641, 9.301523], [1.530581, 9.373169, 11.652841], [9.01117, -0.039492, 0.12194], [8.764949, 1.704839, 2.34495], [8.725523, 0.056944, 4.750961], [8.796188, 1.732939, 6.986478], [8.826565, 0.023501, 9.307737], [8.851516, 1.669073, 11.64022], [7.376701, 2.512121, 0.014208], [7.335989, 4.254009, 2.322357], [7.330088, 2.583365, 4.662771], [7.331543, 4.266078, 6.975717], [7.353379, 2.554273, 9.301649], [7.361538, 4.239103, 11.61445], [5.890337, 5.077761, 0.003009], [5.870456, 6.84838, 2.342954], [5.865298, 5.081077, 4.645588], [5.872799, 6.784877, 6.983148], [5.87328, 5.077695, 9.288229], [5.905227, 6.771193, 11.575186], [4.406225, 7.553971, -0.07132], [4.238668, 9.320984, 2.610497], [4.37953, 7.564153, 4.708], [4.3962, 9.328259, 6.98812], [4.410725, 7.632826, 9.270622], [4.430317, 9.302768, 11.557484], [-0.176913, -1.365978, 1.169956]]}, "relaxed_by_dft_angstrom": {"symbols": ["Ti", "Ti", "Ti", "Ti", "Ti", "Ti", "Ti", "Ti", "Ti", "Ti", "Ti", "Ti", "Ti", "Ti", "Ti", "Ti", "Ti", "Ti", "Ti", "Ti", "Ti", "Ti", "Ti", "Ti", "Ti", "Ti", "Ti", "Ti", "Ti", "Ti", "Ti", "Ti", "Ti", "Ti", "Ti", "Ti", "Ti", "Ti", "Ti", "Ti", "Ti", "Ti", "Ti", "Ti", "Ti", "Ti", "Ti", "Ti", "Ti", "Ti", "Ti", "Ti", "Ti", "Ti", "Ti", "Ti", "Ti", "Ti", "Ti", "Ti", "Ti", "Ti", "Ti", "Ti", "Ti", "Ti", "Ti", "Ti", "Ti", "Ti", "Ti", "Ti", "Ti", "Ti", "Ti", "Ti", "Ti", "Ti", "Ti", "Ti", "Ti", "Ti", "Ti", "Ti", "Ti", "Ti", "Ti", "Ti", "Ti", "Ti", "Ti", "Ti", "Ti", "Ti", "Ti", "Ti", "B"], "cell": [[11.7404, 0.0, 0.0], [-5.8702, 10.167485, 0.0], [0.0, 0.0, 13.9107]], "positions": [[0.003128, 0.072154, -0.110584], [0.000177, 1.721543, 2.347196], [0.002825, 0.036848, 4.671344], [-0.000627, 1.71893, 6.973626], [0.001678, 0.023206, 9.266444], [0.000186, 1.755274, 11.569178], [-1.464363, 2.576317, 0.003571], [-1.466729, 4.256116, 2.330456], [-1.470807, 2.556614, 4.648557], [-1.463627, 4.258474, 6.962646], [-1.471425, 2.567549, 9.274185], [-1.471986, 4.256547, 11.588734], [-2.924971, 5.101619, 0.004062], [-2.92263, 6.793734, 2.350751], [-2.938131, 5.101245, 4.649374], [-2.926864, 6.795901, 6.974795], [-2.935553, 5.100204, 9.275271], [-2.904063, 6.783103, 11.574416], [-4.371571, 7.626417, -0.090118], [-4.358923, 9.359263, 2.44426], [-4.386354, 7.634192, 4.67402], [-4.397879, 9.342313, 6.984128], [-4.398263, 7.644271, 9.266138], [-4.38531, 9.346337, 11.579857], [2.944052, 0.025962, -0.008355], [2.945558, 1.721025, 2.335687], [2.969448, 0.039844, 4.679353], [2.935409, 1.720961, 6.976141], [2.940064, 0.023896, 9.277367], [2.927217, 1.717593, 11.602525], [1.464883, 2.575739, 0.004214], [1.464152, 4.255584, 2.330697], [1.470864, 2.558759, 4.648855], [1.463869, 4.258537, 6.962058], [1.471549, 2.567098, 9.273175], [1.470496, 4.255716, 11.587277], [-0.001048, 5.10641, -0.004405], [0.001314, 6.797523, 2.331148], [-0.000461, 5.105707, 4.636208], [0.002154, 6.796895, 6.961332], [-0.000362, 5.107382, 9.279828], [-0.000227, 6.805451, 11.589619], [-1.459313, 7.641238, 0.00463], [-1.455336, 9.349887, 2.335799], [-1.467195, 7.654293, 4.649582], [-1.462073, 9.33997, 6.977707], [-1.461609, 7.649564, 9.275499], [-1.465635, 9.338064, 11.601621], [5.87454, 0.023599, 0.009215], [5.870303, 1.717913, 2.344317], [5.871254, 0.018171, 4.663335], [5.869119, 1.717805, 6.970784], [5.872124, 0.025321, 9.288554], [5.870618, 1.717053, 11.614404], [4.404576, 2.561424, 0.008764], [4.40421, 4.248221, 2.335282], [4.39848, 2.566723, 4.660993], [4.398147, 4.254373, 6.975113], [4.404699, 2.560383, 9.28928], [4.396845, 4.261575, 11.60103], [2.922488, 5.099101, 0.004113], [2.92735, 6.794642, 2.348267], [2.937877, 5.10211, 4.648991], [2.931133, 6.797063, 6.973245], [2.934446, 5.099977, 9.272905], [2.90263, 6.77959, 11.571259], [1.458629, 7.640869, 0.004225], [1.458763, 9.350528, 2.335698], [1.470772, 7.655037, 4.648087], [1.462913, 9.340436, 6.977437], [1.463759, 7.649627, 9.274471], [1.470478, 9.336859, 11.601757], [8.801071, 0.024419, -0.007284], [8.793085, 1.720134, 2.336341], [8.771855, 0.041276, 4.681434], [8.80421, 1.721867, 6.976427], [8.803736, 0.023809, 9.276986], [8.81337, 1.715864, 11.602055], [7.33952, 2.562083, 0.009456], [7.336414, 4.24771, 2.33585], [7.341775, 2.566851, 4.661878], [7.34293, 4.256166, 6.975341], [7.335927, 2.560576, 9.287966], [7.343318, 4.258919, 11.601238], [5.869829, 5.091739, -0.010839], [5.873175, 6.7629, 2.43003], [5.869752, 5.070344, 4.676196], [5.871058, 6.794943, 6.984474], [5.870069, 5.09649, 9.275817], [5.873832, 6.77959, 11.576592], [4.366162, 7.61837, -0.104348], [4.357809, 9.364653, 2.450496], [4.39055, 7.634759, 4.670755], [4.400924, 9.341435, 6.984168], [4.40032, 7.643632, 9.266484], [4.388536, 9.347263, 11.579268], [-0.007899, -1.658718, 1.169956]]}}, {"cell": "clean Σ13(31-40) tilt boundary", "k_mesh": [4, 3, 2], "energy_eV": -280478.9120762817, "stress_GPa": [[-3.136, -0.0759, -0.1435], [-0.0759, -0.3206, -0.0244], [-0.1435, -0.0244, -0.8672]], "total_site_moment_bohr_magnetons": 0.0, "start_made_by": "relaxation in the learned potential PET-MAD", "start_angstrom": {"symbols": ["Ti", "Ti", "Ti", "Ti", "Ti", "Ti", "Ti", "Ti", "Ti", "Ti", "Ti", "Ti", "Ti", "Ti", "Ti", "Ti", "Ti", "Ti", "Ti", "Ti", "Ti", "Ti", "Ti", "Ti", "Ti", "Ti", "Ti", "Ti", "Ti", "Ti", "Ti", "Ti", "Ti", "Ti", "Ti", "Ti", "Ti", "Ti", "Ti", "Ti", "Ti", "Ti", "Ti", "Ti", "Ti", "Ti", "Ti", "Ti", "Ti", "Ti", "Ti", "Ti", "Ti", "Ti", "Ti", "Ti", "Ti", "Ti", "Ti", "Ti", "Ti", "Ti", "Ti", "Ti", "Ti", "Ti", "Ti", "Ti", "Ti", "Ti", "Ti", "Ti", "Ti", "Ti", "Ti", "Ti", "Ti", "Ti", "Ti", "Ti", "Ti", "Ti", "Ti", "Ti", "Ti", "Ti", "Ti", "Ti", "Ti", "Ti", "Ti", "Ti", "Ti", "Ti", "Ti", "Ti", "Ti", "Ti", "Ti", "Ti", "Ti", "Ti", "Ti", "Ti", "Ti", "Ti", "Ti", "Ti", "Ti", "Ti", "Ti", "Ti"], "cell": [[9.2738, 0.0, 0.0], [0.0, 10.582654, 0.0], [2.086605, -4.938572, 19.524311]], "positions": [[8.28454, 0.054344, 15.128377], [10.50137, 6.194177, 14.885966], [7.538523, 2.852863, 15.818952], [10.363365, -1.494287, 15.483573], [8.005874, 5.680644, 16.382661], [10.213457, 1.228113, 16.4364], [7.984972, -2.030272, 17.153544], [10.044853, 4.093215, 16.814181], [7.900077, 0.761094, 18.014877], [10.309619, -3.689929, 17.655989], [7.80404, 3.67524, 18.53224], [10.24223, -0.876169, 18.376243], [7.956606, -4.107916, 19.294708], [10.191912, 2.090138, 19.084585], [1.199149, 3.616692, 0.462917], [3.434455, 9.814746, 0.252795], [1.148831, 6.582999, 1.17126], [3.587021, 2.03159, 1.015263], [1.081442, 9.396759, 1.891513], [3.490984, 4.945736, 1.532626], [1.346208, 1.613615, 2.733321], [3.40609, 7.737102, 2.393959], [1.177604, 4.478717, 3.111103], [3.385187, 0.026186, 3.164842], [1.027696, 7.201117, 4.06393], [3.852539, 2.853967, 3.72855], [0.889691, -0.487348, 4.661536], [3.106521, 5.652486, 4.419126], [9.22433, 2.667513, 14.161333], [3.19349, -2.632634, 14.402546], [8.777668, 5.357126, 13.477312], [1.925109, 0.89383, 13.749151], [9.54044, -2.452385, 12.815077], [2.073404, 3.833525, 13.125368], [9.078475, 0.382243, 12.218897], [2.203842, 6.518549, 12.106542], [9.113709, 3.333952, 11.418415], [2.378839, -1.214925, 11.834881], [9.151986, 6.068601, 10.530876], [2.144233, 1.670867, 11.042547], [9.231581, -1.655996, 10.125378], [2.240914, 4.457767, 10.149531], [9.150147, 1.249063, 9.397972], [2.15948, 7.362826, 9.422124], [9.246828, 4.035963, 8.504955], [2.239075, -0.361771, 9.016626], [9.012222, 6.921755, 7.712621], [2.277352, 2.372878, 8.129088], [9.187219, -0.811719, 7.44096], [2.312587, 5.324586, 7.328606], [9.317657, 1.873305, 6.422135], [1.850622, 8.159215, 6.732426], [9.465952, 4.813, 5.798351], [2.613393, 0.349703, 6.07019], [8.197571, 8.339464, 5.144956], [2.166732, 3.039317, 5.38617], [3.64764, 0.054344, 15.128377], [5.86447, 6.194177, 14.885966], [2.901623, 2.852863, 15.818952], [5.726465, -1.494287, 15.483573], [3.368974, 5.680644, 16.382661], [5.576557, 1.228113, 16.4364], [3.348072, -2.030272, 17.153544], [5.407953, 4.093215, 16.814181], [3.263177, 0.761094, 18.014877], [5.672719, -3.689929, 17.655989], [3.16714, 3.67524, 18.53224], [5.60533, -0.876169, 18.376243], [3.319706, -4.107916, 19.294708], [5.555012, 2.090138, 19.084585], [5.836049, 3.616692, 0.462917], [8.071355, 9.814746, 0.252795], [5.785731, 6.582999, 1.17126], [8.223921, 2.03159, 1.015263], [5.718342, 9.396759, 1.891513], [8.127884, 4.945736, 1.532626], [5.983108, 1.613615, 2.733321], [8.04299, 7.737102, 2.393959], [5.814504, 4.478717, 3.111103], [8.022087, 0.026186, 3.164842], [5.664596, 7.201117, 4.06393], [8.489439, 2.853967, 3.72855], [5.526591, -0.487348, 4.661536], [7.743421, 5.652486, 4.419126], [4.58743, 2.667513, 14.161333], [7.83039, -2.632634, 14.402546], [4.140768, 5.357126, 13.477312], [6.562009, 0.89383, 13.749151], [4.90354, -2.452385, 12.815077], [6.710304, 3.833525, 13.125368], [4.441575, 0.382243, 12.218897], [6.840742, 6.518549, 12.106542], [4.476809, 3.333952, 11.418415], [7.015739, -1.214925, 11.834881], [4.515086, 6.068601, 10.530876], [6.781133, 1.670867, 11.042547], [4.594681, -1.655996, 10.125378], [6.877814, 4.457767, 10.149531], [4.513247, 1.249063, 9.397972], [6.79638, 7.362826, 9.422124], [4.609928, 4.035963, 8.504955], [6.875975, -0.361771, 9.016626], [4.375322, 6.921755, 7.712621], [6.914252, 2.372878, 8.129088], [4.550319, -0.811719, 7.44096], [6.949487, 5.324586, 7.328606], [4.680757, 1.873305, 6.422135], [6.487522, 8.159215, 6.732426], [4.829052, 4.813, 5.798351], [7.250293, 0.349703, 6.07019], [3.560671, 8.339464, 5.144956], [6.803632, 3.039317, 5.38617]]}, "relaxed_by_dft_angstrom": {"symbols": ["Ti", "Ti", "Ti", "Ti", "Ti", "Ti", "Ti", "Ti", "Ti", "Ti", "Ti", "Ti", "Ti", "Ti", "Ti", "Ti", "Ti", "Ti", "Ti", "Ti", "Ti", "Ti", "Ti", "Ti", "Ti", "Ti", "Ti", "Ti", "Ti", "Ti", "Ti", "Ti", "Ti", "Ti", "Ti", "Ti", "Ti", "Ti", "Ti", "Ti", "Ti", "Ti", "Ti", "Ti", "Ti", "Ti", "Ti", "Ti", "Ti", "Ti", "Ti", "Ti", "Ti", "Ti", "Ti", "Ti", "Ti", "Ti", "Ti", "Ti", "Ti", "Ti", "Ti", "Ti", "Ti", "Ti", "Ti", "Ti", "Ti", "Ti", "Ti", "Ti", "Ti", "Ti", "Ti", "Ti", "Ti", "Ti", "Ti", "Ti", "Ti", "Ti", "Ti", "Ti", "Ti", "Ti", "Ti", "Ti", "Ti", "Ti", "Ti", "Ti", "Ti", "Ti", "Ti", "Ti", "Ti", "Ti", "Ti", "Ti", "Ti", "Ti", "Ti", "Ti", "Ti", "Ti", "Ti", "Ti", "Ti", "Ti", "Ti", "Ti"], "cell": [[9.2738, 0.0, 0.0], [0.0, 10.582654, 0.0], [2.086605, -4.938572, 19.524311]], "positions": [[8.266245, -0.003844, 15.125327], [10.488684, 6.119645, 14.911225], [7.601742, 2.863128, 15.837667], [10.343627, -1.551484, 15.533203], [7.991599, 5.681297, 16.443662], [10.244124, 1.194685, 16.413109], [7.950306, -2.040427, 17.19225], [10.093816, 4.073308, 16.882448], [7.910004, 0.767075, 17.980974], [10.285554, -3.683872, 17.661337], [7.833141, 3.657098, 18.557568], [10.222191, -0.878294, 18.394464], [7.947344, -4.088056, 19.29952], [10.214422, 2.043683, 19.083473], [1.176639, 3.663147, 0.464029], [3.443718, 9.794886, 0.247982], [1.16887, 6.585124, 1.153038], [3.55792, 2.049732, 0.989935], [1.105507, 9.390702, 1.886165], [3.481057, 4.939755, 1.566528], [1.297245, 1.633522, 2.665054], [3.440755, 7.747257, 2.355253], [1.146937, 4.512145, 3.134393], [3.399462, 0.025533, 3.103841], [1.047434, 7.258314, 4.0143], [3.789319, 2.843702, 3.709835], [0.902377, -0.412815, 4.636277], [3.124816, 5.710673, 4.422176], [9.23041, 2.62554, 14.116963], [3.206888, -2.692462, 14.452464], [8.82481, 5.311663, 13.444288], [1.936064, 0.812288, 13.72427], [9.512648, -2.419723, 12.813399], [2.11737, 3.764682, 13.100728], [9.10428, 0.410212, 12.159538], [2.169004, 6.491472, 12.125931], [9.143169, 3.333716, 11.389454], [2.366476, -1.235673, 11.780823], [9.128286, 6.096689, 10.534258], [2.159727, 1.670412, 11.020416], [9.245279, -1.649528, 10.119512], [2.241889, 4.450624, 10.15898], [9.149172, 1.256206, 9.388523], [2.145783, 7.356358, 9.427991], [9.231334, 4.036418, 8.527087], [2.262776, -0.389859, 9.013244], [9.024585, 6.942502, 7.76668], [2.247892, 2.373114, 8.158049], [9.222057, -0.784643, 7.421572], [2.286781, 5.296618, 7.387965], [9.273691, 1.942148, 6.446775], [1.878413, 8.126553, 6.734103], [9.454997, 4.894541, 5.823233], [2.566251, 0.395167, 6.103214], [8.184173, 8.399292, 5.095038], [2.160651, 3.08129, 5.43054], [3.629345, -0.003844, 15.125327], [5.851784, 6.119645, 14.911225], [2.964842, 2.863128, 15.837667], [5.706727, -1.551484, 15.533203], [3.354699, 5.681297, 16.443662], [5.607224, 1.194685, 16.413109], [3.313406, -2.040427, 17.19225], [5.456916, 4.073308, 16.882448], [3.273104, 0.767075, 17.980974], [5.648654, -3.683872, 17.661337], [3.196241, 3.657098, 18.557568], [5.585291, -0.878294, 18.394464], [3.310444, -4.088056, 19.29952], [5.577522, 2.043683, 19.083473], [5.813539, 3.663147, 0.464029], [8.080618, 9.794886, 0.247982], [5.80577, 6.585124, 1.153038], [8.19482, 2.049732, 0.989935], [5.742407, 9.390702, 1.886165], [8.117957, 4.939755, 1.566528], [5.934145, 1.633522, 2.665054], [8.077655, 7.747257, 2.355253], [5.783837, 4.512145, 3.134393], [8.036362, 0.025533, 3.103841], [5.684334, 7.258314, 4.0143], [8.426219, 2.843702, 3.709835], [5.539277, -0.412815, 4.636277], [7.761716, 5.710673, 4.422176], [4.59351, 2.62554, 14.116963], [7.843788, -2.692462, 14.452464], [4.18791, 5.311663, 13.444288], [6.572964, 0.812288, 13.72427], [4.875748, -2.419723, 12.813399], [6.75427, 3.764682, 13.100728], [4.46738, 0.410212, 12.159538], [6.805904, 6.491472, 12.125931], [4.506269, 3.333716, 11.389454], [7.003376, -1.235673, 11.780823], [4.491386, 6.096689, 10.534258], [6.796627, 1.670412, 11.020416], [4.608379, -1.649528, 10.119512], [6.878789, 4.450624, 10.15898], [4.512272, 1.256206, 9.388523], [6.782683, 7.356358, 9.427991], [4.594434, 4.036418, 8.527087], [6.899676, -0.389859, 9.013244], [4.387685, 6.942502, 7.76668], [6.884792, 2.373114, 8.158049], [4.585157, -0.784643, 7.421572], [6.923681, 5.296618, 7.387965], [4.636791, 1.942148, 6.446775], [6.515313, 8.126553, 6.734103], [4.818097, 4.894541, 5.823233], [7.203151, 0.395167, 6.103214], [3.547273, 8.399292, 5.095038], [6.797551, 3.08129, 5.43054]]}}, {"cell": "Σ13(31-40) tilt boundary with one B", "site": "interstitial, 9 neighbours at 2.24–2.72 Å and the next at 3.77", "energy_from_the_grain_eV": -0.754, "k_mesh": [4, 3, 2], "energy_eV": -280636.63514741085, "stress_GPa": [[-3.2764, -0.2549, -0.3669], [-0.2549, -0.5666, -0.2361], [-0.3669, -0.2361, -1.2113]], "total_site_moment_bohr_magnetons": 0.0, "start_made_by": "relaxation in the learned potential PET-MAD", "start_angstrom": {"symbols": ["Ti", "Ti", "Ti", "Ti", "Ti", "Ti", "Ti", "Ti", "Ti", "Ti", "Ti", "Ti", "Ti", "Ti", "Ti", "Ti", "Ti", "Ti", "Ti", "Ti", "Ti", "Ti", "Ti", "Ti", "Ti", "Ti", "Ti", "Ti", "Ti", "Ti", "Ti", "Ti", "Ti", "Ti", "Ti", "Ti", "Ti", "Ti", "Ti", "Ti", "Ti", "Ti", "Ti", "Ti", "Ti", "Ti", "Ti", "Ti", "Ti", "Ti", "Ti", "Ti", "Ti", "Ti", "Ti", "Ti", "Ti", "Ti", "Ti", "Ti", "Ti", "Ti", "Ti", "Ti", "Ti", "Ti", "Ti", "Ti", "Ti", "Ti", "Ti", "Ti", "Ti", "Ti", "Ti", "Ti", "Ti", "Ti", "Ti", "Ti", "Ti", "Ti", "Ti", "Ti", "Ti", "Ti", "Ti", "Ti", "Ti", "Ti", "Ti", "Ti", "Ti", "Ti", "Ti", "Ti", "Ti", "Ti", "Ti", "Ti", "Ti", "Ti", "Ti", "Ti", "Ti", "Ti", "Ti", "Ti", "Ti", "Ti", "Ti", "Ti", "B"], "cell": [[9.2738, 0.0, 0.0], [0.0, 10.582654, 0.0], [2.086605, -4.938572, 19.524311]], "positions": [[8.262963, -0.002197, 15.130018], [10.477422, 6.100373, 14.893353], [7.58537, 2.848166, 15.828611], [10.339008, -1.540111, 15.542128], [7.976169, 5.6483, 16.407714], [10.211447, 1.208838, 16.439136], [7.921866, -2.05512, 17.171234], [10.085453, 4.073539, 16.913097], [7.892808, 0.7331, 17.993691], [10.265567, -3.679693, 17.611819], [7.806439, 3.571564, 18.54978], [10.190578, -0.888787, 18.406323], [7.91463, -4.108487, 19.153601], [10.184993, 1.999115, 19.136639], [1.139802, 3.682003, 0.469813], [3.42648, 9.776004, 0.234158], [1.152005, 6.51489, 1.185864], [3.436572, 2.003697, 0.900985], [1.051912, 9.388967, 1.856527], [3.488062, 4.83334, 1.659776], [1.227615, 1.625017, 2.693912], [3.39518, 7.718931, 2.353722], [1.1152, 4.482272, 3.172214], [3.299442, -0.065446, 3.070315], [1.066862, 7.297142, 4.028629], [3.843972, 2.675137, 3.680694], [0.846751, -0.38592, 4.632324], [3.161, 5.702896, 4.399986], [9.225847, 2.636305, 14.117465], [3.204279, -2.70435, 14.475194], [8.821949, 5.311333, 13.423204], [1.92453, 0.813155, 13.74919], [9.507579, -2.413697, 12.812541], [2.118471, 3.759111, 13.089817], [9.105676, 0.424891, 12.188719], [2.175607, 6.496608, 12.125476], [9.156403, 3.358987, 11.368298], [2.364081, -1.217246, 11.797666], [9.140458, 6.12175, 10.521338], [2.175778, 1.678012, 11.039641], [9.261745, -1.605947, 10.144019], [2.265475, 4.462508, 10.145671], [9.191542, 1.281997, 9.41442], [2.15587, 7.386915, 9.445823], [9.246306, 4.070585, 8.485078], [2.269058, -0.362953, 8.991181], [9.058001, 7.026628, 7.787644], [2.302686, 2.411158, 8.156466], [9.203802, -0.751837, 7.437415], [2.332407, 5.343818, 7.403238], [9.369313, 1.929001, 6.51373], [1.889962, 8.175838, 6.730212], [9.547827, 4.991514, 5.842937], [2.600703, 0.422268, 6.082978], [8.180743, 8.428192, 5.103662], [2.206556, 3.094326, 5.442521], [3.626715, -0.00341, 15.130701], [5.834908, 6.103035, 14.898834], [2.939472, 2.855826, 15.830554], [5.692845, -1.543789, 15.528489], [3.335375, 5.652095, 16.427881], [5.598001, 1.193721, 16.442514], [3.293784, -2.04607, 17.213435], [5.444506, 4.058251, 16.902632], [3.244422, 0.764691, 17.968793], [5.604281, -3.694773, 17.609259], [3.169177, 3.610513, 18.584937], [5.556578, -0.873733, 18.409356], [3.25414, -4.136019, 19.263867], [5.568578, 1.979218, 19.134653], [5.770363, 3.598977, 0.461031], [8.013787, 9.798156, 0.256974], [5.787753, 6.442955, 1.243069], [8.172508, 2.042597, 0.970292], [5.688428, 9.20638, 1.865766], [8.080724, 4.878862, 1.624546], [5.779922, 1.399712, 2.223255], [8.074849, 7.739392, 2.356194], [5.910367, 4.183027, 3.280093], [7.92435, -0.005953, 3.072826], [5.702721, 7.205102, 4.000301], [8.293978, 2.722603, 3.829337], [5.51215, -0.375367, 4.558258], [7.807039, 5.723584, 4.421647], [4.585319, 2.633236, 14.120052], [7.84718, -2.699945, 14.465894], [4.182, 5.31503, 13.429186], [6.556766, 0.808734, 13.75305], [4.85924, -2.41191, 12.811704], [6.750271, 3.761362, 13.108856], [4.465887, 0.429163, 12.178335], [6.808452, 6.498806, 12.142944], [4.525522, 3.359056, 11.3659], [7.004196, -1.227881, 11.812926], [4.506398, 6.128104, 10.525058], [6.805449, 1.668987, 11.067259], [4.600563, -1.604359, 10.13059], [6.903072, 4.490052, 10.189407], [4.518874, 1.294816, 9.397156], [6.802398, 7.435551, 9.469865], [4.664449, 4.088398, 8.487383], [6.903847, -0.363945, 9.05771], [4.408704, 7.030529, 7.805705], [6.913456, 2.322721, 8.307838], [4.595531, -0.697228, 7.407298], [6.94702, 5.529675, 7.430361], [4.734827, 2.013442, 6.412603], [6.496092, 8.224429, 6.726116], [4.828183, 4.99049, 5.858971], [7.189061, 0.554814, 6.097319], [3.588605, 8.382725, 5.109268], [7.036052, 3.425437, 5.914401], [6.229475, 1.835356, 4.409366]]}, "relaxed_by_dft_angstrom": {"symbols": ["Ti", "Ti", "Ti", "Ti", "Ti", "Ti", "Ti", "Ti", "Ti", "Ti", "Ti", "Ti", "Ti", "Ti", "Ti", "Ti", "Ti", "Ti", "Ti", "Ti", "Ti", "Ti", "Ti", "Ti", "Ti", "Ti", "Ti", "Ti", "Ti", "Ti", "Ti", "Ti", "Ti", "Ti", "Ti", "Ti", "Ti", "Ti", "Ti", "Ti", "Ti", "Ti", "Ti", "Ti", "Ti", "Ti", "Ti", "Ti", "Ti", "Ti", "Ti", "Ti", "Ti", "Ti", "Ti", "Ti", "Ti", "Ti", "Ti", "Ti", "Ti", "Ti", "Ti", "Ti", "Ti", "Ti", "Ti", "Ti", "Ti", "Ti", "Ti", "Ti", "Ti", "Ti", "Ti", "Ti", "Ti", "Ti", "Ti", "Ti", "Ti", "Ti", "Ti", "Ti", "Ti", "Ti", "Ti", "Ti", "Ti", "Ti", "Ti", "Ti", "Ti", "Ti", "Ti", "Ti", "Ti", "Ti", "Ti", "Ti", "Ti", "Ti", "Ti", "Ti", "Ti", "Ti", "Ti", "Ti", "Ti", "Ti", "Ti", "Ti", "B"], "cell": [[9.2738, 0.0, 0.0], [0.0, 10.582654, 0.0], [2.086605, -4.938572, 19.524311]], "positions": [[8.26874, -0.004328, 15.1164], [10.478198, 6.089677, 14.898788], [7.584538, 2.837611, 15.84396], [10.335071, -1.540553, 15.536245], [7.976012, 5.630042, 16.391541], [10.20258, 1.198346, 16.437026], [7.906363, -2.07034, 17.145188], [10.082864, 4.06442, 16.932729], [7.884947, 0.717262, 18.003891], [10.267636, -3.683501, 17.606534], [7.792058, 3.567929, 18.54876], [10.180177, -0.910407, 18.38534], [7.914104, -4.117772, 19.144416], [10.172162, 2.007658, 19.137688], [1.132049, 3.683947, 0.454831], [3.419756, 9.765107, 0.257882], [1.144789, 6.521594, 1.201767], [3.42705, 1.995899, 0.886917], [1.037226, 9.394347, 1.88471], [3.502656, 4.80968, 1.6391], [1.240041, 1.630831, 2.677795], [3.385275, 7.702227, 2.363897], [1.142964, 4.496956, 3.134769], [3.27045, -0.048593, 3.104468], [1.061393, 7.333317, 4.064748], [3.875786, 2.684381, 3.724673], [0.797393, -0.347674, 4.68372], [3.167608, 5.666681, 4.366644], [9.230872, 2.642783, 14.123505], [3.197415, -2.703338, 14.473348], [8.83239, 5.315975, 13.419955], [1.926314, 0.815546, 13.752437], [9.507436, -2.410132, 12.803119], [2.12644, 3.768622, 13.097947], [9.113612, 0.435828, 12.187051], [2.179449, 6.496475, 12.138225], [9.160095, 3.373035, 11.378347], [2.363271, -1.202274, 11.781682], [9.152558, 6.133504, 10.525506], [2.172607, 1.692096, 11.049806], [9.258453, -1.593767, 10.128818], [2.290177, 4.471752, 10.138049], [9.201023, 1.287886, 9.413748], [2.163639, 7.391354, 9.461613], [9.251142, 4.080219, 8.501669], [2.273402, -0.354276, 8.979378], [9.064468, 7.05226, 7.788064], [2.316139, 2.448756, 8.144149], [9.209733, -0.721377, 7.430974], [2.328796, 5.359443, 7.395345], [9.382572, 1.967982, 6.521998], [1.91862, 8.182301, 6.760333], [9.548313, 4.963541, 5.839281], [2.625921, 0.408206, 6.082091], [8.117338, 8.447627, 5.084795], [2.167785, 3.030936, 5.366502], [3.626159, -0.00865, 15.126039], [5.83161, 6.096822, 14.902414], [2.932498, 2.842762, 15.844722], [5.688817, -1.557629, 15.50071], [3.330576, 5.63321, 16.410729], [5.588911, 1.175, 16.444369], [3.294097, -2.053966, 17.197905], [5.434507, 4.039681, 16.90578], [3.228143, 0.759104, 17.977003], [5.598426, -3.7263, 17.603741], [3.16413, 3.616214, 18.603008], [5.545859, -0.892463, 18.386169], [3.25174, -4.147969, 19.253354], [5.551797, 1.968369, 19.126874], [5.76262, 3.571156, 0.422812], [8.003803, 9.794713, 0.271532], [5.772026, 6.46906, 1.229852], [8.172564, 2.042002, 0.982474], [5.687743, 9.207506, 1.899916], [8.062952, 4.874645, 1.59545], [5.764804, 1.405263, 2.263736], [8.069833, 7.733967, 2.381729], [5.930201, 4.12777, 3.297913], [7.889459, 0.066703, 3.158741], [5.69429, 7.113408, 4.011375], [8.367195, 2.789875, 3.826791], [5.469511, -0.388092, 4.54484], [7.850105, 5.684081, 4.378021], [4.582149, 2.63506, 14.125694], [7.850877, -2.69743, 14.453825], [4.195567, 5.318682, 13.422218], [6.547357, 0.812565, 13.762272], [4.846014, -2.410209, 12.795422], [6.75541, 3.75954, 13.122097], [4.472838, 0.432615, 12.17367], [6.817272, 6.50199, 12.147384], [4.52817, 3.353848, 11.373376], [7.00703, -1.221072, 11.823068], [4.515617, 6.137039, 10.538795], [6.813586, 1.67932, 11.06524], [4.604972, -1.606385, 10.120781], [6.911047, 4.504099, 10.203418], [4.505506, 1.286109, 9.414078], [6.815977, 7.428233, 9.485921], [4.710228, 4.123332, 8.461915], [6.901208, -0.341521, 9.063158], [4.413039, 7.034716, 7.834805], [6.898912, 2.309911, 8.304819], [4.610377, -0.685473, 7.38047], [6.961594, 5.55753, 7.401565], [4.769747, 1.987191, 6.379524], [6.524617, 8.252634, 6.763458], [4.808355, 5.006033, 5.871964], [7.20655, 0.568093, 6.091054], [3.594707, 8.328053, 5.098883], [6.993977, 3.421695, 5.883841], [6.249891, 1.853484, 4.400746]]}}, {"cell": "Σ13(31-40) tilt boundary with one B", "site": "interstitial, 9 neighbours at 2.30–2.86 Å and the next at 3.61", "energy_from_the_grain_eV": -0.526, "k_mesh": [4, 3, 2], "energy_eV": -280636.4099031253, "stress_GPa": [[-3.343, -0.1588, -0.2218], [-0.1588, -0.6745, 0.0389], [-0.2218, 0.0389, -1.0979]], "total_site_moment_bohr_magnetons": 0.0, "start_made_by": "relaxation in the learned potential PET-MAD", "start_angstrom": {"symbols": ["Ti", "Ti", "Ti", "Ti", "Ti", "Ti", "Ti", "Ti", "Ti", "Ti", "Ti", "Ti", "Ti", "Ti", "Ti", "Ti", "Ti", "Ti", "Ti", "Ti", "Ti", "Ti", "Ti", "Ti", "Ti", "Ti", "Ti", "Ti", "Ti", "Ti", "Ti", "Ti", "Ti", "Ti", "Ti", "Ti", "Ti", "Ti", "Ti", "Ti", "Ti", "Ti", "Ti", "Ti", "Ti", "Ti", "Ti", "Ti", "Ti", "Ti", "Ti", "Ti", "Ti", "Ti", "Ti", "Ti", "Ti", "Ti", "Ti", "Ti", "Ti", "Ti", "Ti", "Ti", "Ti", "Ti", "Ti", "Ti", "Ti", "Ti", "Ti", "Ti", "Ti", "Ti", "Ti", "Ti", "Ti", "Ti", "Ti", "Ti", "Ti", "Ti", "Ti", "Ti", "Ti", "Ti", "Ti", "Ti", "Ti", "Ti", "Ti", "Ti", "Ti", "Ti", "Ti", "Ti", "Ti", "Ti", "Ti", "Ti", "Ti", "Ti", "Ti", "Ti", "Ti", "Ti", "Ti", "Ti", "Ti", "Ti", "Ti", "Ti", "B"], "cell": [[9.2738, 0.0, 0.0], [0.0, 10.582654, 0.0], [2.086605, -4.938572, 19.524311]], "positions": [[8.26976, 0.022986, 15.116035], [10.486806, 6.148071, 14.909048], [7.602515, 2.890946, 15.839567], [10.341967, -1.516851, 15.551628], [7.988942, 5.715106, 16.435171], [10.243435, 1.214373, 16.419019], [7.95306, -1.996662, 17.215297], [10.094414, 4.1013, 16.875331], [7.909901, 0.80229, 17.970154], [10.28624, -3.643559, 17.645691], [7.841694, 3.699279, 18.542427], [10.218399, -0.82644, 18.436486], [7.957119, -4.032554, 19.287743], [10.223207, 2.056405, 19.066836], [1.18287, 3.713332, 0.495754], [3.45083, 9.83062, 0.206328], [1.181362, 6.580523, 1.139958], [3.570355, 2.070084, 0.988028], [1.15973, 9.407558, 1.88989], [3.509391, 4.974965, 1.631442], [1.286579, 1.664364, 2.608308], [3.480474, 7.716715, 2.348424], [1.215827, 4.557142, 3.183679], [3.411387, 0.068414, 3.104483], [1.160113, 7.247786, 4.008567], [3.78466, 2.797692, 3.737516], [0.927369, -0.375992, 4.608834], [3.347248, 5.792688, 4.69608], [9.222353, 2.652953, 14.135479], [3.210262, -2.666389, 14.473672], [8.831844, 5.339338, 13.417986], [1.933717, 0.837958, 13.725472], [9.516774, -2.386931, 12.826664], [2.103537, 3.777756, 13.132968], [9.106925, 0.422531, 12.152836], [2.166949, 6.534682, 12.140341], [9.106664, 3.318507, 11.425038], [2.36697, -1.211031, 11.782141], [9.133299, 6.123064, 10.502505], [2.162421, 1.699286, 11.017744], [9.240657, -1.65848, 10.122541], [2.192057, 4.434283, 10.258715], [9.150046, 1.242221, 9.375587], [2.195564, 7.410205, 9.397087], [9.173944, 4.001663, 8.581652], [2.270427, -0.373866, 9.042427], [9.051528, 6.935667, 7.74817], [2.247906, 2.438656, 8.116705], [9.295413, -0.823861, 7.420955], [2.196644, 5.255361, 7.610088], [9.231368, 1.949035, 6.494212], [1.982126, 8.054863, 6.714375], [9.505839, 4.888405, 5.857142], [2.518126, 0.357739, 6.182638], [8.302185, 8.459929, 5.058665], [1.993791, 2.927368, 5.327351], [3.630103, 0.023244, 15.131832], [5.842996, 6.154837, 14.907794], [2.965023, 2.888116, 15.851037], [5.712749, -1.508173, 15.548455], [3.349763, 5.70841, 16.461807], [5.615608, 1.220325, 16.420772], [3.311389, -2.003083, 17.215949], [5.456525, 4.100807, 16.884103], [3.283971, 0.797484, 17.966098], [5.654381, -3.640049, 17.647967], [3.201364, 3.668157, 18.567426], [5.590984, -0.838613, 18.433608], [3.323713, -4.045083, 19.289509], [5.592427, 2.065239, 19.097691], [5.81794, 3.725854, 0.532711], [8.109426, 9.837551, 0.217772], [5.84064, 6.622741, 1.139232], [8.193096, 2.089285, 0.962258], [5.753197, 9.466062, 1.808839], [8.110478, 4.963491, 1.652564], [5.960986, 1.746255, 2.680033], [8.167042, 7.834195, 2.301901], [5.677028, 4.679343, 3.325822], [8.047748, 0.06689, 3.058655], [5.821472, 7.49071, 3.82992], [8.444745, 2.904385, 3.731805], [5.612792, -0.360586, 4.567213], [7.822749, 5.825057, 4.421091], [4.592711, 2.656559, 14.149753], [7.840176, -2.670523, 14.456301], [4.175223, 5.335673, 13.457045], [6.585956, 0.860069, 13.705344], [4.877045, -2.40053, 12.832009], [6.741673, 3.803667, 13.126962], [4.460038, 0.417364, 12.192666], [6.80989, 6.542048, 12.088849], [4.50191, 3.32435, 11.457291], [7.002798, -1.210535, 11.782467], [4.477026, 6.092984, 10.535326], [6.7839, 1.656302, 10.9789], [4.646706, -1.645465, 10.157989], [6.87259, 4.474416, 10.195478], [4.504781, 1.159753, 9.391731], [6.757799, 7.3175, 9.322753], [4.577573, 3.994084, 8.776203], [6.906905, -0.414855, 8.945093], [4.463453, 6.691346, 7.5434], [6.835424, 2.357584, 8.14448], [4.571224, -1.002491, 7.482293], [6.886857, 5.220052, 7.359798], [4.714687, 1.597991, 6.442744], [6.568056, 8.032261, 6.603883], [4.362038, 4.166021, 6.24852], [7.256709, 0.382599, 6.084114], [3.565094, 8.560049, 4.987959], [6.72912, 3.103548, 5.443668], [5.632018, 5.791887, 5.451723]]}, "relaxed_by_dft_angstrom": {"symbols": ["Ti", "Ti", "Ti", "Ti", "Ti", "Ti", "Ti", "Ti", "Ti", "Ti", "Ti", "Ti", "Ti", "Ti", "Ti", "Ti", "Ti", "Ti", "Ti", "Ti", "Ti", "Ti", "Ti", "Ti", "Ti", "Ti", "Ti", "Ti", "Ti", "Ti", "Ti", "Ti", "Ti", "Ti", "Ti", "Ti", "Ti", "Ti", "Ti", "Ti", "Ti", "Ti", "Ti", "Ti", "Ti", "Ti", "Ti", "Ti", "Ti", "Ti", "Ti", "Ti", "Ti", "Ti", "Ti", "Ti", "Ti", "Ti", "Ti", "Ti", "Ti", "Ti", "Ti", "Ti", "Ti", "Ti", "Ti", "Ti", "Ti", "Ti", "Ti", "Ti", "Ti", "Ti", "Ti", "Ti", "Ti", "Ti", "Ti", "Ti", "Ti", "Ti", "Ti", "Ti", "Ti", "Ti", "Ti", "Ti", "Ti", "Ti", "Ti", "Ti", "Ti", "Ti", "Ti", "Ti", "Ti", "Ti", "Ti", "Ti", "Ti", "Ti", "Ti", "Ti", "Ti", "Ti", "Ti", "Ti", "Ti", "Ti", "Ti", "Ti", "B"], "cell": [[9.2738, 0.0, 0.0], [0.0, 10.582654, 0.0], [2.086605, -4.938572, 19.524311]], "positions": [[8.264307, 0.037907, 15.123471], [10.482906, 6.166776, 14.913553], [7.604657, 2.903112, 15.849249], [10.348035, -1.489887, 15.547259], [7.993105, 5.718967, 16.42648], [10.235143, 1.245425, 16.424852], [7.955853, -1.987418, 17.210046], [10.104577, 4.124688, 16.892839], [7.90478, 0.805976, 17.990209], [10.286501, -3.635515, 17.64166], [7.841374, 3.699835, 18.550073], [10.216708, -0.812618, 18.41934], [7.952407, -4.047816, 19.286179], [10.21504, 2.077682, 19.084121], [1.171395, 3.715166, 0.464273], [3.43911, 9.841224, 0.229762], [1.151395, 6.594185, 1.137898], [3.556276, 2.076551, 0.986201], [1.147749, 9.4015, 1.891425], [3.491331, 4.982202, 1.648675], [1.286073, 1.662625, 2.576954], [3.440741, 7.722146, 2.374528], [1.178394, 4.529969, 3.132213], [3.415308, 0.090574, 3.140483], [1.107168, 7.209347, 3.988666], [3.824331, 2.811109, 3.761672], [0.92812, -0.382592, 4.598199], [3.350977, 5.741407, 4.694087], [9.231923, 2.687163, 14.166185], [3.209329, -2.653368, 14.466954], [8.844272, 5.361812, 13.389091], [1.9405, 0.872375, 13.713552], [9.523856, -2.363828, 12.847735], [2.108865, 3.79154, 13.143996], [9.104004, 0.448878, 12.148668], [2.170729, 6.568754, 12.125789], [9.115584, 3.311118, 11.445402], [2.36712, -1.191399, 11.795132], [9.126074, 6.163491, 10.516768], [2.159382, 1.716706, 10.987648], [9.264565, -1.636541, 10.146664], [2.182632, 4.476341, 10.285029], [9.145131, 1.26572, 9.363088], [2.189101, 7.405236, 9.357979], [9.198454, 4.030081, 8.636974], [2.261885, -0.369242, 9.032286], [9.04053, 6.930101, 7.742783], [2.240449, 2.495516, 8.11554], [9.271111, -0.826215, 7.442296], [2.223108, 5.250475, 7.537538], [9.276951, 1.984014, 6.518316], [1.924573, 8.085149, 6.680644], [9.506684, 4.857396, 5.881521], [2.520766, 0.344656, 6.230995], [8.330676, 8.42191, 5.098641], [1.982432, 2.922095, 5.245011], [3.629767, 0.038702, 15.128759], [5.850158, 6.167392, 14.909461], [2.968023, 2.898743, 15.854534], [5.717415, -1.488504, 15.547301], [3.3609, 5.713334, 16.434182], [5.613114, 1.244645, 16.429703], [3.316556, -1.993071, 17.199293], [5.465789, 4.113699, 16.89357], [3.2762, 0.805314, 17.962403], [5.654137, -3.631172, 17.651579], [3.2014, 3.684543, 18.554997], [5.59362, -0.824797, 18.421833], [3.309107, -4.046081, 19.271545], [5.582555, 2.078585, 19.110813], [5.804913, 3.708669, 0.513324], [8.101565, 9.837731, 0.243707], [5.814994, 6.618446, 1.156858], [8.191615, 2.106156, 0.961158], [5.72351, 9.447263, 1.83221], [8.095721, 4.987007, 1.640449], [5.947469, 1.692129, 2.658479], [8.111981, 7.832393, 2.336367], [5.718788, 4.601441, 3.305689], [8.070049, 0.078453, 3.031657], [5.73572, 7.376862, 3.908159], [8.441903, 2.89497, 3.727058], [5.697646, -0.464476, 4.544283], [7.818538, 5.75764, 4.455862], [4.61301, 2.694826, 14.178533], [7.84471, -2.659564, 14.464221], [4.195247, 5.357754, 13.426605], [6.597878, 0.89252, 13.701964], [4.879514, -2.369782, 12.854718], [6.748973, 3.8226, 13.123593], [4.453527, 0.46211, 12.188641], [6.80778, 6.5894, 12.083719], [4.499554, 3.330104, 11.465086], [7.013709, -1.194289, 11.817775], [4.478125, 6.143733, 10.553126], [6.771513, 1.681426, 10.968247], [4.668422, -1.596853, 10.219557], [6.885694, 4.507677, 10.232254], [4.491188, 1.196448, 9.360847], [6.706225, 7.34812, 9.272629], [4.601965, 4.082494, 8.825362], [6.884677, -0.38248, 8.970158], [4.470924, 6.618001, 7.385169], [6.846947, 2.409884, 8.133034], [4.581381, -1.142707, 7.534492], [6.908664, 5.178757, 7.319862], [4.813565, 1.400271, 6.394896], [6.596245, 8.008478, 6.536953], [4.35976, 3.961036, 6.346259], [7.336185, 0.350241, 6.090888], [3.545327, 8.55903, 4.991906], [6.70025, 3.004181, 5.36975], [5.636148, 5.656153, 5.455421]]}}, {"cell": "Σ13(31-40) tilt boundary with one B", "site": "interstitial, 9 neighbours at 2.30–2.80 Å and the next at 3.67", "energy_from_the_grain_eV": -0.514, "k_mesh": [4, 3, 2], "energy_eV": -280636.3982638684, "stress_GPa": [[-3.3303, 0.0448, -0.1659], [0.0448, -0.6848, -0.1867], [-0.1659, -0.1867, -1.0721]], "total_site_moment_bohr_magnetons": 0.0, "start_made_by": "relaxation in the learned potential PET-MAD", "start_angstrom": {"symbols": ["Ti", "Ti", "Ti", "Ti", "Ti", "Ti", "Ti", "Ti", "Ti", "Ti", "Ti", "Ti", "Ti", "Ti", "Ti", "Ti", "Ti", "Ti", "Ti", "Ti", "Ti", "Ti", "Ti", "Ti", "Ti", "Ti", "Ti", "Ti", "Ti", "Ti", "Ti", "Ti", "Ti", "Ti", "Ti", "Ti", "Ti", "Ti", "Ti", "Ti", "Ti", "Ti", "Ti", "Ti", "Ti", "Ti", "Ti", "Ti", "Ti", "Ti", "Ti", "Ti", "Ti", "Ti", "Ti", "Ti", "Ti", "Ti", "Ti", "Ti", "Ti", "Ti", "Ti", "Ti", "Ti", "Ti", "Ti", "Ti", "Ti", "Ti", "Ti", "Ti", "Ti", "Ti", "Ti", "Ti", "Ti", "Ti", "Ti", "Ti", "Ti", "Ti", "Ti", "Ti", "Ti", "Ti", "Ti", "Ti", "Ti", "Ti", "Ti", "Ti", "Ti", "Ti", "Ti", "Ti", "Ti", "Ti", "Ti", "Ti", "Ti", "Ti", "Ti", "Ti", "Ti", "Ti", "Ti", "Ti", "Ti", "Ti", "Ti", "Ti", "B"], "cell": [[9.2738, 0.0, 0.0], [0.0, 10.582654, 0.0], [2.086605, -4.938572, 19.524311]], "positions": [[8.272596, 0.033545, 15.134408], [10.476959, 6.172668, 14.91609], [7.60261, 2.888494, 15.823337], [10.345051, -1.506379, 15.546412], [7.985852, 5.703261, 16.482593], [10.242159, 1.229053, 16.456488], [7.959768, -2.006157, 17.190567], [10.101011, 4.096998, 16.859225], [7.911939, 0.776845, 17.999905], [10.278243, -3.642673, 17.677764], [7.870739, 3.627615, 18.534703], [10.223236, -0.873748, 18.442731], [7.954242, -4.041932, 19.340879], [10.252213, 2.022235, 19.15049], [1.168918, 3.679024, 0.46594], [3.502421, 9.807013, 0.125822], [1.197362, 6.516097, 1.226956], [3.491396, 2.090507, 1.036751], [1.129034, 9.409531, 1.572535], [3.478931, 4.963397, 1.553418], [1.225032, 1.369425, 2.926314], [3.467253, 7.808106, 2.380307], [1.187731, 4.261691, 3.122842], [3.514375, -0.0002, 2.916768], [0.927298, 6.833814, 4.080285], [3.700697, 2.776677, 3.755527], [1.326103, -1.207377, 4.062969], [3.180094, 5.715202, 4.364433], [9.231411, 2.652351, 14.123809], [3.199535, -2.642262, 14.435161], [8.820913, 5.351137, 13.460259], [1.932335, 0.840883, 13.730636], [9.509123, -2.377947, 12.803514], [2.11278, 3.800622, 13.104558], [9.098189, 0.444688, 12.182686], [2.162531, 6.536336, 12.132862], [9.132074, 3.381467, 11.410443], [2.352579, -1.184534, 11.743391], [9.120101, 6.152393, 10.542193], [2.149351, 1.695584, 11.016324], [9.242446, -1.590571, 10.076858], [2.235827, 4.485589, 10.190374], [9.131811, 1.289275, 9.410855], [2.136596, 7.401867, 9.428096], [9.220745, 4.08915, 8.611383], [2.249897, -0.356341, 8.939082], [9.010944, 7.030946, 7.767032], [2.220863, 2.335505, 8.161808], [9.286473, -0.660073, 7.286796], [2.272571, 5.378232, 7.401284], [9.163347, 2.121031, 6.613663], [1.860416, 8.106171, 6.674331], [9.370452, 4.882456, 5.914622], [2.313435, 0.44096, 5.798817], [8.252055, 8.437312, 5.090944], [2.20992, 3.268623, 5.593762], [3.638244, 0.031804, 15.123475], [5.863554, 6.155237, 14.902236], [2.963642, 2.883629, 15.809876], [5.704408, -1.515902, 15.539849], [3.356866, 5.714448, 16.421944], [5.607382, 1.226922, 16.429904], [3.308795, -2.015896, 17.179898], [5.462663, 4.095172, 16.849434], [3.282472, 0.765141, 17.985721], [5.661579, -3.623736, 17.640101], [3.196174, 3.651343, 18.485092], [5.585232, -0.872493, 18.409582], [3.322501, -4.083566, 19.222283], [5.574959, 2.071993, 19.107493], [5.821958, 3.659675, 0.479556], [8.079803, 9.811696, 0.203228], [5.827565, 6.565251, 1.175675], [8.243851, 2.021706, 1.109349], [5.798077, 9.364997, 1.834354], [8.139112, 4.919811, 1.676741], [5.918201, 1.643839, 2.679964], [8.126332, 7.744335, 2.392055], [5.72297, 4.491077, 3.155173], [8.085788, -0.066745, 3.124028], [5.714353, 7.298085, 3.983877], [8.369399, 2.723696, 3.856983], [5.526165, -0.409581, 4.597619], [7.67804, 5.697412, 4.481118], [4.590933, 2.654313, 14.110902], [7.841922, -2.649585, 14.451543], [4.193872, 5.349307, 13.428002], [6.572827, 0.832717, 13.732561], [4.876986, -2.378968, 12.802046], [6.750893, 3.79239, 13.109809], [4.455603, 0.440699, 12.184617], [6.804767, 6.529777, 12.141712], [4.499636, 3.354381, 11.385424], [6.997487, -1.186714, 11.747295], [4.478355, 6.139466, 10.542036], [6.794681, 1.688615, 11.042488], [4.605469, -1.600121, 10.100114], [6.84764, 4.495857, 10.190999], [4.50345, 1.258678, 9.424251], [6.783663, 7.41397, 9.452387], [4.536834, 4.048049, 8.514844], [6.911505, -0.350737, 8.945812], [4.396069, 6.99416, 7.820944], [6.808302, 2.444775, 8.219188], [4.535933, -0.732903, 7.401189], [6.904765, 5.339018, 7.454057], [4.532557, 1.895103, 6.468366], [6.500479, 8.192147, 6.720115], [4.804896, 4.942605, 5.859477], [7.155634, 0.494281, 6.100475], [3.680085, 8.334961, 5.179791], [6.686414, 3.152417, 5.502305], [9.349439, 0.35304, 5.063204]]}, "relaxed_by_dft_angstrom": {"symbols": ["Ti", "Ti", "Ti", "Ti", "Ti", "Ti", "Ti", "Ti", "Ti", "Ti", "Ti", "Ti", "Ti", "Ti", "Ti", "Ti", "Ti", "Ti", "Ti", "Ti", "Ti", "Ti", "Ti", "Ti", "Ti", "Ti", "Ti", "Ti", "Ti", "Ti", "Ti", "Ti", "Ti", "Ti", "Ti", "Ti", "Ti", "Ti", "Ti", "Ti", "Ti", "Ti", "Ti", "Ti", "Ti", "Ti", "Ti", "Ti", "Ti", "Ti", "Ti", "Ti", "Ti", "Ti", "Ti", "Ti", "Ti", "Ti", "Ti", "Ti", "Ti", "Ti", "Ti", "Ti", "Ti", "Ti", "Ti", "Ti", "Ti", "Ti", "Ti", "Ti", "Ti", "Ti", "Ti", "Ti", "Ti", "Ti", "Ti", "Ti", "Ti", "Ti", "Ti", "Ti", "Ti", "Ti", "Ti", "Ti", "Ti", "Ti", "Ti", "Ti", "Ti", "Ti", "Ti", "Ti", "Ti", "Ti", "Ti", "Ti", "Ti", "Ti", "Ti", "Ti", "Ti", "Ti", "Ti", "Ti", "Ti", "Ti", "Ti", "Ti", "B"], "cell": [[9.2738, 0.0, 0.0], [0.0, 10.582654, 0.0], [2.086605, -4.938572, 19.524311]], "positions": [[8.275064, 0.029359, 15.13832], [10.479262, 6.172894, 14.915092], [7.600132, 2.885347, 15.811762], [10.344997, -1.518305, 15.537333], [7.986038, 5.70311, 16.481028], [10.246538, 1.222361, 16.455263], [7.955361, -2.007393, 17.172036], [10.093432, 4.086755, 16.833651], [7.925628, 0.771542, 18.017562], [10.279423, -3.633689, 17.66839], [7.84973, 3.627029, 18.50284], [10.228699, -0.882464, 18.420857], [7.950548, -4.021557, 19.324223], [10.256868, 2.037275, 19.143606], [1.177275, 3.695622, 0.43284], [3.495868, 9.807199, 0.12139], [1.202547, 6.545411, 1.231155], [3.473306, 2.060635, 1.046499], [1.080346, 9.450171, 1.589632], [3.489623, 4.94884, 1.569306], [1.226748, 1.368875, 3.079044], [3.458144, 7.843016, 2.390591], [1.160117, 4.223856, 3.102528], [3.469959, -0.0052, 2.954874], [0.875616, 6.76974, 4.13307], [3.772192, 2.838727, 3.763329], [1.327455, -1.290182, 4.068122], [3.172856, 5.707379, 4.33962], [9.229614, 2.637933, 14.114508], [3.200411, -2.643235, 14.43206], [8.828013, 5.345284, 13.470307], [1.932356, 0.836158, 13.732372], [9.497376, -2.375971, 12.786054], [2.110474, 3.80699, 13.107653], [9.108301, 0.443117, 12.161113], [2.173705, 6.535262, 12.132071], [9.141016, 3.387118, 11.40988], [2.344368, -1.182686, 11.732428], [9.131838, 6.14921, 10.545996], [2.164307, 1.703118, 11.018998], [9.238906, -1.59764, 10.054685], [2.254588, 4.493176, 10.183364], [9.146678, 1.306535, 9.3984], [2.155866, 7.395247, 9.437879], [9.251421, 4.107458, 8.596027], [2.246022, -0.341152, 8.920885], [9.021864, 7.017938, 7.773029], [2.250351, 2.352442, 8.152487], [9.267294, -0.668185, 7.256515], [2.276993, 5.389883, 7.384614], [9.217479, 2.090489, 6.556556], [1.861597, 8.122929, 6.679155], [9.303137, 4.850343, 5.924013], [2.318122, 0.468752, 5.770936], [8.273124, 8.398844, 5.137246], [2.198266, 3.274579, 5.571739], [3.629096, 0.029398, 15.142067], [5.85681, 6.168168, 14.918654], [2.954168, 2.88486, 15.804741], [5.704883, -1.518531, 15.519769], [3.353469, 5.710257, 16.431587], [5.623725, 1.218027, 16.435459], [3.319693, -2.024988, 17.17064], [5.45373, 4.078503, 16.829173], [3.288827, 0.774531, 17.992224], [5.656138, -3.628928, 17.667694], [3.187202, 3.647472, 18.481462], [5.592815, -0.866648, 18.397313], [3.306012, -4.09697, 19.232175], [5.57641, 2.066999, 19.113572], [5.810977, 3.639646, 0.47224], [8.054386, 9.822366, 0.161664], [5.822678, 6.59555, 1.172991], [8.27443, 2.040758, 1.123571], [5.763688, 9.385308, 1.791708], [8.13892, 4.930431, 1.625676], [5.925804, 1.649525, 2.661836], [8.107469, 7.764355, 2.389801], [5.755487, 4.525367, 3.138302], [8.058355, -0.082367, 3.134822], [5.68327, 7.346859, 3.965815], [8.332733, 2.720734, 3.892738], [5.504607, -0.418988, 4.562499], [7.631381, 5.696755, 4.475235], [4.589387, 2.64128, 14.115432], [7.84567, -2.648294, 14.447831], [4.192797, 5.340099, 13.449006], [6.584896, 0.832007, 13.728269], [4.865395, -2.386149, 12.795715], [6.747042, 3.806083, 13.117583], [4.458032, 0.430465, 12.203534], [6.82288, 6.533764, 12.152], [4.503635, 3.356296, 11.407218], [6.995079, -1.183131, 11.731754], [4.502076, 6.131163, 10.56297], [6.806076, 1.70256, 11.047986], [4.600506, -1.598551, 10.10818], [6.8626, 4.486734, 10.192316], [4.529727, 1.258767, 9.43444], [6.792064, 7.418424, 9.46299], [4.558088, 4.047384, 8.531667], [6.920466, -0.333837, 8.93861], [4.410063, 6.990988, 7.854565], [6.848259, 2.451475, 8.201066], [4.558362, -0.744418, 7.444694], [6.897795, 5.353532, 7.48128], [4.567658, 1.886478, 6.504509], [6.516431, 8.195075, 6.735167], [4.796428, 4.942194, 5.868293], [7.143309, 0.471587, 6.061008], [3.707154, 8.32583, 5.268235], [6.657232, 3.143493, 5.473413], [9.309628, 0.354596, 5.034472]]}}, {"cell": "Σ13(31-40) tilt boundary with one B", "site": "in place of one Ti, 1.3 Å from site 7, 10 neighbours at 2.35–3.03 Å and the next at 3.72", "energy_from_the_grain_eV": -0.3, "k_mesh": [4, 3, 2], "energy_eV": -278131.79022705526, "stress_GPa": [[-2.2293, -0.1391, -0.7679], [-0.1391, 0.1171, -0.3572], [-0.7679, -0.3572, -0.0522]], "total_site_moment_bohr_magnetons": 0.0, "start_made_by": "relaxation in the learned potential PET-MAD", "start_angstrom": {"symbols": ["Ti", "Ti", "Ti", "Ti", "Ti", "Ti", "Ti", "Ti", "Ti", "Ti", "Ti", "Ti", "Ti", "Ti", "Ti", "Ti", "Ti", "Ti", "Ti", "Ti", "Ti", "Ti", "Ti", "Ti", "Ti", "Ti", "Ti", "Ti", "B", "Ti", "Ti", "Ti", "Ti", "Ti", "Ti", "Ti", "Ti", "Ti", "Ti", "Ti", "Ti", "Ti", "Ti", "Ti", "Ti", "Ti", "Ti", "Ti", "Ti", "Ti", "Ti", "Ti", "Ti", "Ti", "Ti", "Ti", "Ti", "Ti", "Ti", "Ti", "Ti", "Ti", "Ti", "Ti", "Ti", "Ti", "Ti", "Ti", "Ti", "Ti", "Ti", "Ti", "Ti", "Ti", "Ti", "Ti", "Ti", "Ti", "Ti", "Ti", "Ti", "Ti", "Ti", "Ti", "Ti", "Ti", "Ti", "Ti", "Ti", "Ti", "Ti", "Ti", "Ti", "Ti", "Ti", "Ti", "Ti", "Ti", "Ti", "Ti", "Ti", "Ti", "Ti", "Ti", "Ti", "Ti", "Ti", "Ti", "Ti", "Ti", "Ti", "Ti"], "cell": [[9.2738, 0.0, 0.0], [0.0, 10.582654, 0.0], [2.086605, -4.938572, 19.524311]], "positions": [[8.200223, 0.076493, 15.091241], [10.374143, 6.239283, 15.028412], [8.283682, 2.937124, 15.608209], [10.236745, -1.476407, 15.526088], [8.08378, 5.787723, 16.576253], [10.570534, 1.363452, 16.248534], [7.964582, -1.976809, 17.188517], [10.456211, 4.177446, 17.026117], [8.10363, 0.954988, 17.809031], [10.353836, -3.532005, 17.755053], [8.07146, 3.719942, 18.582141], [10.309097, -0.700591, 18.338444], [8.039043, -4.000992, 19.35193], [10.382343, 2.115142, 19.074128], [1.261522, 3.782777, 0.409562], [3.598352, 9.873739, 0.269036], [1.288957, 6.644784, 1.127357], [3.639352, 2.168573, 1.004755], [1.216593, 9.438321, 1.919496], [3.567052, 5.019202, 1.583663], [1.351997, 1.702781, 2.674839], [3.535124, 7.80255, 2.351479], [1.21571, 4.566971, 3.121724], [3.467258, 0.103644, 3.113831], [1.097396, 7.309311, 4.014429], [3.843245, 2.912926, 3.72681], [0.939064, -0.357162, 4.659085], [3.153749, 5.767921, 4.458364], [8.282746, 1.967834, 13.383957], [3.067679, -2.712198, 14.434485], [8.602615, 5.218315, 13.545076], [1.329288, 0.753988, 13.619535], [9.370926, -2.539422, 12.819019], [1.475138, 3.594714, 13.941828], [8.897057, 0.24732, 12.005859], [1.970949, 6.180048, 12.282862], [9.132457, 3.16319, 11.610456], [2.184904, -1.450408, 11.775083], [9.040652, 6.028912, 10.616956], [2.099605, 1.504415, 11.035802], [9.151129, -1.745121, 10.056615], [2.216941, 4.284108, 10.297692], [9.103105, 1.309675, 9.414088], [2.074572, 7.201548, 9.492613], [9.262242, 4.019384, 8.55963], [2.21425, -0.451214, 9.041022], [9.008741, 6.940155, 7.795372], [2.25572, 2.328644, 8.194465], [9.204299, -0.74395, 7.411628], [2.30483, 5.275573, 7.43378], [9.289866, 1.994522, 6.482567], [1.899986, 8.135424, 6.792796], [9.51071, 4.947217, 5.828035], [2.58906, 0.432924, 6.118898], [8.209913, 8.449724, 5.09535], [2.192112, 3.123715, 5.450708], [3.544769, 0.001038, 15.007367], [5.796709, 6.104821, 14.984774], [3.640997, 3.140982, 15.734882], [5.592565, -1.55622, 15.51812], [3.435667, 5.818344, 16.590219], [5.823484, 1.315345, 16.254452], [3.320388, -1.943932, 17.177944], [5.863981, 4.174627, 16.99015], [3.454915, 0.902873, 17.882969], [5.723014, -3.556519, 17.721679], [3.44696, 3.723895, 18.573563], [5.69303, -0.719336, 18.334476], [3.406733, -3.992638, 19.357681], [5.741627, 2.099842, 19.061126], [5.901008, 3.800734, 0.41186], [8.238154, 9.87639, 0.278144], [5.925661, 6.632514, 1.107815], [8.266588, 2.172675, 1.016818], [5.852665, 9.445615, 1.915268], [8.210974, 5.019912, 1.588901], [5.990909, 1.707573, 2.684168], [8.162203, 7.803965, 2.358952], [5.855167, 4.571882, 3.113954], [8.105948, 0.100447, 3.115546], [5.73406, 7.305086, 4.019867], [8.492474, 2.906266, 3.747327], [5.582424, -0.357743, 4.651932], [7.79723, 5.758461, 4.455961], [3.741487, 2.217707, 13.237396], [7.711424, -2.70687, 14.444841], [3.987872, 5.071875, 13.534218], [6.223729, 0.652523, 13.691063], [4.747941, -2.610393, 12.807721], [6.341704, 3.488602, 13.583869], [4.349698, 0.061822, 12.034627], [6.62184, 6.165229, 12.231423], [4.666091, 3.465072, 11.209392], [6.838804, -1.458402, 11.736276], [4.367787, 6.069848, 10.523609], [6.762534, 1.611856, 11.189346], [4.499037, -1.746024, 10.037758], [6.946524, 4.361376, 10.172417], [4.480432, 1.259157, 9.40225], [6.731702, 7.249258, 9.475349], [4.598111, 4.103358, 8.511887], [6.862059, -0.421083, 9.1079], [4.363964, 6.990394, 7.749548], [6.84183, 2.339026, 8.215198], [4.615352, -0.704094, 7.406031], [6.953593, 5.26758, 7.406323], [4.656319, 1.999631, 6.436951], [6.559774, 8.151349, 6.788406], [4.865305, 4.953717, 5.812436], [7.22717, 0.429121, 6.127082], [3.566531, 8.465181, 5.083488], [6.834248, 3.120592, 5.449908]]}, "relaxed_by_dft_angstrom": {"symbols": ["Ti", "Ti", "Ti", "Ti", "Ti", "Ti", "Ti", "Ti", "Ti", "Ti", "Ti", "Ti", "Ti", "Ti", "Ti", "Ti", "Ti", "Ti", "Ti", "Ti", "Ti", "Ti", "Ti", "Ti", "Ti", "Ti", "Ti", "Ti", "B", "Ti", "Ti", "Ti", "Ti", "Ti", "Ti", "Ti", "Ti", "Ti", "Ti", "Ti", "Ti", "Ti", "Ti", "Ti", "Ti", "Ti", "Ti", "Ti", "Ti", "Ti", "Ti", "Ti", "Ti", "Ti", "Ti", "Ti", "Ti", "Ti", "Ti", "Ti", "Ti", "Ti", "Ti", "Ti", "Ti", "Ti", "Ti", "Ti", "Ti", "Ti", "Ti", "Ti", "Ti", "Ti", "Ti", "Ti", "Ti", "Ti", "Ti", "Ti", "Ti", "Ti", "Ti", "Ti", "Ti", "Ti", "Ti", "Ti", "Ti", "Ti", "Ti", "Ti", "Ti", "Ti", "Ti", "Ti", "Ti", "Ti", "Ti", "Ti", "Ti", "Ti", "Ti", "Ti", "Ti", "Ti", "Ti", "Ti", "Ti", "Ti", "Ti", "Ti"], "cell": [[9.2738, 0.0, 0.0], [0.0, 10.582654, 0.0], [2.086605, -4.938572, 19.524311]], "positions": [[8.211706, 0.139292, 15.043146], [10.421399, 6.229643, 14.97743], [8.178388, 2.898913, 15.632339], [10.272287, -1.461422, 15.563215], [8.102677, 5.765935, 16.496423], [10.526835, 1.349159, 16.249157], [8.007913, -1.958291, 17.173121], [10.379806, 4.174135, 16.934474], [8.108376, 0.906226, 17.834562], [10.379438, -3.559011, 17.718078], [8.04183, 3.735923, 18.554821], [10.348027, -0.748516, 18.365567], [8.063865, -4.010494, 19.340583], [10.375622, 2.131935, 19.058923], [1.302753, 3.762955, 0.43924], [3.593956, 9.880796, 0.270733], [1.308183, 6.652368, 1.124288], [3.668994, 2.157735, 1.015252], [1.234294, 9.4402, 1.912179], [3.603889, 5.027212, 1.591201], [1.376648, 1.699207, 2.683858], [3.572795, 7.802974, 2.344594], [1.249526, 4.57007, 3.121234], [3.485865, 0.090972, 3.124063], [1.121646, 7.299328, 3.988681], [3.863325, 2.910756, 3.733197], [0.944392, -0.36055, 4.670121], [3.128398, 5.755556, 4.505743], [8.274813, 2.122851, 13.391332], [3.102246, -2.690749, 14.451688], [8.524483, 5.1383, 13.565501], [1.321735, 0.777248, 13.650282], [9.354681, -2.536595, 12.842837], [1.401025, 3.601607, 13.818164], [8.930211, 0.333677, 12.007053], [2.020708, 6.239317, 12.234209], [9.102876, 3.179868, 11.463371], [2.206308, -1.432316, 11.83999], [9.060462, 6.015298, 10.620255], [2.074854, 1.482439, 11.021302], [9.154252, -1.736595, 10.092873], [2.201253, 4.336233, 10.256394], [9.065561, 1.264033, 9.360148], [2.096579, 7.244768, 9.488767], [9.230211, 4.005234, 8.555036], [2.1879, -0.456864, 9.05636], [9.010689, 6.91627, 7.799001], [2.2408, 2.304661, 8.207639], [9.182588, -0.78424, 7.434436], [2.278644, 5.256699, 7.451876], [9.291906, 1.974017, 6.485962], [1.894413, 8.115983, 6.781716], [9.524044, 4.935044, 5.815153], [2.590578, 0.419603, 6.118428], [8.224179, 8.447022, 5.087517], [2.205264, 3.115483, 5.470312], [3.543887, 0.028521, 15.021567], [5.785708, 6.1888, 14.971478], [3.51493, 3.106258, 15.695115], [5.648824, -1.517924, 15.52642], [3.457515, 5.783865, 16.56905], [5.77682, 1.308844, 16.304122], [3.381354, -1.958213, 17.175412], [5.802028, 4.17608, 16.917364], [3.4371, 0.892013, 17.890751], [5.76149, -3.580415, 17.719481], [3.416943, 3.730601, 18.536657], [5.711688, -0.741507, 18.356714], [3.422783, -3.988774, 19.354993], [5.741853, 2.111229, 19.056182], [5.93416, 3.772639, 0.425357], [8.245272, 9.881066, 0.266957], [5.948175, 6.634836, 1.109368], [8.293901, 2.161466, 1.024277], [5.875548, 9.450059, 1.897904], [8.247627, 5.022925, 1.578186], [6.014193, 1.702447, 2.685753], [8.195039, 7.798693, 2.351419], [5.894399, 4.573606, 3.107003], [8.124974, 0.091252, 3.118382], [5.754928, 7.293086, 4.000753], [8.511705, 2.900095, 3.750363], [5.596736, -0.373356, 4.661313], [7.785565, 5.756227, 4.485118], [3.711148, 2.191975, 13.268725], [7.758734, -2.669135, 14.442988], [3.901509, 5.078625, 13.571403], [6.185221, 0.719388, 13.750936], [4.746769, -2.623283, 12.795581], [6.237345, 3.564184, 13.64663], [4.389496, 0.016562, 12.089524], [6.650804, 6.232607, 12.215069], [4.614833, 3.456481, 11.235534], [6.886299, -1.40959, 11.783549], [4.409978, 6.029772, 10.51731], [6.715902, 1.616845, 11.256792], [4.490717, -1.758702, 10.061253], [6.893199, 4.42402, 10.161085], [4.477659, 1.226755, 9.412991], [6.752707, 7.292277, 9.484832], [4.562908, 4.068524, 8.512078], [6.825767, -0.432428, 9.105796], [4.36551, 6.960532, 7.733118], [6.83043, 2.363477, 8.226536], [4.57243, -0.741912, 7.431247], [6.932599, 5.264605, 7.41842], [4.656779, 1.978467, 6.450892], [6.54446, 8.134687, 6.778071], [4.898633, 4.946133, 5.786678], [7.221518, 0.416385, 6.157266], [3.578812, 8.453145, 5.084796], [6.845926, 3.108354, 5.466952]]}}, {"cell": "clean (10-11) twin boundary", "k_mesh": [4, 6, 1], "energy_eV": -210366.14538684112, "stress_GPa": [[1.9174, 0.0083, -0.1148], [0.0083, -0.379, 0.297], [-0.1148, 0.297, -0.4918]], "total_site_moment_bohr_magnetons": 0.0, "start_made_by": "relaxation in the learned potential PET-MAD", "start_angstrom": {"symbols": ["Ti", "Ti", "Ti", "Ti", "Ti", "Ti", "Ti", "Ti", "Ti", "Ti", "Ti", "Ti", "Ti", "Ti", "Ti", "Ti", "Ti", "Ti", "Ti", "Ti", "Ti", "Ti", "Ti", "Ti", "Ti", "Ti", "Ti", "Ti", "Ti", "Ti", "Ti", "Ti", "Ti", "Ti", "Ti", "Ti", "Ti", "Ti", "Ti", "Ti", "Ti", "Ti", "Ti", "Ti", "Ti", "Ti", "Ti", "Ti", "Ti", "Ti", "Ti", "Ti", "Ti", "Ti", "Ti", "Ti", "Ti", "Ti", "Ti", "Ti", "Ti", "Ti", "Ti", "Ti", "Ti", "Ti", "Ti", "Ti", "Ti", "Ti", "Ti", "Ti", "Ti", "Ti", "Ti", "Ti", "Ti", "Ti", "Ti", "Ti", "Ti", "Ti", "Ti", "Ti"], "cell": [[8.8053, -0.0, 0.0], [-1.46755, 5.287906, 0.0], [-0.073378, 0.969449, 31.313173]], "positions": [[3.486124, 5.436102, 23.640529], [3.490704, 1.723911, 25.576501], [2.013436, 4.234139, 25.853377], [0.542851, 2.951038, 27.968863], [3.483304, 5.728514, 27.950425], [2.016021, 4.259084, 30.094539], [0.551189, 1.717879, 30.318815], [3.560421, 4.540173, 1.024664], [2.095589, 1.998968, 1.24894], [0.628306, 0.529538, 3.393053], [3.568759, 3.307015, 3.374616], [2.098174, 2.023913, 5.490102], [3.556006, 4.534141, 5.766978], [0.625486, 0.82195, 7.702949], [2.029194, 2.969499, 23.308551], [0.556047, 1.35005, 21.420337], [3.504996, 4.187497, 21.060325], [2.030999, 2.549173, 19.199311], [2.048123, 5.394744, 18.825165], [3.50841, 3.748591, 16.974285], [2.059592, 1.309107, 16.595718], [2.052018, 4.948945, 14.74776], [0.6032, 2.509461, 14.369194], [2.063487, 0.863308, 12.518314], [2.080611, 3.708879, 12.144168], [0.606614, 2.070555, 10.283154], [3.555563, 4.908002, 9.923141], [2.082416, 3.288553, 8.034928], [6.421224, 5.436102, 23.640529], [6.425804, 1.723911, 25.576501], [4.948536, 4.234139, 25.853377], [3.477951, 2.951038, 27.968863], [6.418404, 5.728514, 27.950425], [4.951121, 4.259084, 30.094539], [3.486289, 1.717879, 30.318815], [6.495521, 4.540173, 1.024664], [5.030689, 1.998968, 1.24894], [3.563406, 0.529538, 3.393053], [6.503859, 3.307015, 3.374616], [5.033274, 2.023913, 5.490102], [6.491106, 4.534141, 5.766978], [3.560586, 0.82195, 7.702949], [4.964294, 2.969499, 23.308551], [3.491147, 1.35005, 21.420337], [6.440096, 4.187497, 21.060325], [4.966099, 2.549173, 19.199311], [4.983223, 5.394744, 18.825165], [6.44351, 3.748591, 16.974285], [4.994692, 1.309107, 16.595718], [4.987118, 4.948945, 14.74776], [3.5383, 2.509461, 14.369194], [4.998587, 0.863308, 12.518314], [5.015711, 3.708879, 12.144168], [3.541714, 2.070555, 10.283154], [6.490663, 4.908002, 9.923141], [5.017516, 3.288553, 8.034928], [0.551024, 5.436102, 23.640529], [0.555604, 1.723911, 25.576501], [-0.921664, 4.234139, 25.853377], [6.413051, 2.951038, 27.968863], [0.548204, 5.728514, 27.950425], [-0.919079, 4.259084, 30.094539], [6.421389, 1.717879, 30.318815], [0.625321, 4.540173, 1.024664], [7.965789, 1.998968, 1.24894], [6.498506, 0.529538, 3.393053], [0.633659, 3.307015, 3.374616], [7.968374, 2.023913, 5.490102], [0.620906, 4.534141, 5.766978], [6.495686, 0.82195, 7.702949], [7.899394, 2.969499, 23.308551], [6.426247, 1.35005, 21.420337], [0.569896, 4.187497, 21.060325], [7.901199, 2.549173, 19.199311], [-0.886977, 5.394744, 18.825165], [0.57331, 3.748591, 16.974285], [7.929792, 1.309107, 16.595718], [-0.883082, 4.948945, 14.74776], [6.4734, 2.509461, 14.369194], [7.933687, 0.863308, 12.518314], [-0.854489, 3.708879, 12.144168], [6.476814, 2.070555, 10.283154], [0.620463, 4.908002, 9.923141], [-0.852684, 3.288553, 8.034928]]}, "relaxed_by_dft_angstrom": {"symbols": ["Ti", "Ti", "Ti", "Ti", "Ti", "Ti", "Ti", "Ti", "Ti", "Ti", "Ti", "Ti", "Ti", "Ti", "Ti", "Ti", "Ti", "Ti", "Ti", "Ti", "Ti", "Ti", "Ti", "Ti", "Ti", "Ti", "Ti", "Ti", "Ti", "Ti", "Ti", "Ti", "Ti", "Ti", "Ti", "Ti", "Ti", "Ti", "Ti", "Ti", "Ti", "Ti", "Ti", "Ti", "Ti", "Ti", "Ti", "Ti", "Ti", "Ti", "Ti", "Ti", "Ti", "Ti", "Ti", "Ti", "Ti", "Ti", "Ti", "Ti", "Ti", "Ti", "Ti", "Ti", "Ti", "Ti", "Ti", "Ti", "Ti", "Ti", "Ti", "Ti", "Ti", "Ti", "Ti", "Ti", "Ti", "Ti", "Ti", "Ti", "Ti", "Ti", "Ti", "Ti"], "cell": [[8.8053, 0.0, 0.0], [-1.46755, 5.287906, 0.0], [-0.073378, 0.969449, 31.313173]], "positions": [[3.495286, 5.414456, 23.63594], [3.494652, 1.707471, 25.536297], [2.023453, 4.215751, 25.852533], [0.554068, 2.956346, 27.962268], [3.489871, 5.748814, 27.931642], [2.02027, 4.261156, 30.074581], [0.552258, 1.728696, 30.354635], [3.559352, 4.529356, 0.988843], [2.09134, 1.996896, 1.268897], [0.621739, 0.509238, 3.411836], [3.557542, 3.301706, 3.381211], [2.088157, 2.042301, 5.490946], [3.552058, 4.550581, 5.807181], [0.616324, 0.843596, 7.707539], [2.031868, 2.946477, 23.2965], [0.565775, 1.336462, 21.414758], [3.506016, 4.17412, 21.056302], [2.039961, 2.541914, 19.194436], [2.046486, 5.387071, 18.822816], [3.515363, 3.746804, 16.9704], [2.055124, 1.305577, 16.597514], [2.056486, 4.952475, 14.745965], [0.596247, 2.511248, 14.373079], [2.065124, 0.870981, 12.520663], [2.071649, 3.716138, 12.149042], [0.605594, 2.083932, 10.287177], [3.545835, 4.92159, 9.92872], [2.079742, 3.311575, 8.046978], [6.430386, 5.414456, 23.63594], [6.429752, 1.707471, 25.536297], [4.958553, 4.215751, 25.852533], [3.489168, 2.956346, 27.962268], [6.424971, 5.748814, 27.931642], [4.95537, 4.261156, 30.074581], [3.487358, 1.728696, 30.354635], [6.494452, 4.529356, 0.988843], [5.02644, 1.996896, 1.268897], [3.556839, 0.509238, 3.411836], [6.492642, 3.301706, 3.381211], [5.023257, 2.042301, 5.490946], [6.487158, 4.550581, 5.807181], [3.551424, 0.843596, 7.707539], [4.966968, 2.946477, 23.2965], [3.500875, 1.336462, 21.414758], [6.441116, 4.17412, 21.056302], [4.975061, 2.541914, 19.194436], [4.981586, 5.387071, 18.822816], [6.450463, 3.746804, 16.9704], [4.990224, 1.305577, 16.597514], [4.991586, 4.952475, 14.745965], [3.531347, 2.511248, 14.373079], [5.000224, 0.870981, 12.520663], [5.006749, 3.716138, 12.149042], [3.540694, 2.083932, 10.287177], [6.480935, 4.92159, 9.92872], [5.014842, 3.311575, 8.046978], [0.560186, 5.414456, 23.63594], [0.559552, 1.707471, 25.536297], [-0.911647, 4.215751, 25.852533], [6.424268, 2.956346, 27.962268], [0.554771, 5.748814, 27.931642], [-0.91483, 4.261156, 30.074581], [6.422458, 1.728696, 30.354635], [0.624252, 4.529356, 0.988843], [7.96154, 1.996896, 1.268897], [6.491939, 0.509238, 3.411836], [0.622442, 3.301706, 3.381211], [7.958357, 2.042301, 5.490946], [0.616958, 4.550581, 5.807181], [6.486524, 0.843596, 7.707539], [7.902068, 2.946477, 23.2965], [6.435975, 1.336462, 21.414758], [0.570916, 4.17412, 21.056302], [7.910161, 2.541914, 19.194436], [-0.888614, 5.387071, 18.822816], [0.580263, 3.746804, 16.9704], [7.925324, 1.305577, 16.597514], [-0.878614, 4.952475, 14.745965], [6.466447, 2.511248, 14.373079], [7.935324, 0.870981, 12.520663], [-0.863451, 3.716138, 12.149042], [6.475794, 2.083932, 10.287177], [0.610735, 4.92159, 9.92872], [-0.855358, 3.311575, 8.046978]]}}, {"cell": "(10-11) twin boundary with one B", "site": "interstitial, with like sites only 2.94 Å apart, 6 neighbours at 2.14–2.30 Å and the next at 2.97", "energy_from_the_grain_eV": -0.069, "k_mesh": [4, 6, 1], "energy_eV": -210523.1771164652, "stress_GPa": [[0.8514, 0.0025, -0.1453], [0.0025, -0.9272, 0.5543], [-0.1453, 0.5543, -1.0863]], "total_site_moment_bohr_magnetons": 0.0, "start_made_by": "relaxation in the learned potential PET-MAD", "start_angstrom": {"symbols": ["Ti", "Ti", "Ti", "Ti", "Ti", "Ti", "Ti", "Ti", "Ti", "Ti", "Ti", "Ti", "Ti", "Ti", "Ti", "Ti", "Ti", "Ti", "Ti", "Ti", "Ti", "Ti", "Ti", "Ti", "Ti", "Ti", "Ti", "Ti", "Ti", "Ti", "Ti", "Ti", "Ti", "Ti", "Ti", "Ti", "Ti", "Ti", "Ti", "Ti", "Ti", "Ti", "Ti", "Ti", "Ti", "Ti", "Ti", "Ti", "Ti", "Ti", "Ti", "Ti", "Ti", "Ti", "Ti", "Ti", "Ti", "Ti", "Ti", "Ti", "Ti", "Ti", "Ti", "Ti", "Ti", "Ti", "Ti", "Ti", "Ti", "Ti", "Ti", "Ti", "Ti", "Ti", "Ti", "Ti", "Ti", "Ti", "Ti", "Ti", "Ti", "Ti", "Ti", "Ti", "B"], "cell": [[8.8053, 0.0, 0.0], [-1.46755, 5.287906, 0.0], [-0.073378, 0.969449, 31.313173]], "positions": [[3.521574, 5.468686, 23.600339], [3.522171, 1.801836, 25.443658], [2.064857, 4.332834, 25.865797], [0.619522, 3.027263, 27.903057], [3.63414, 5.718229, 27.98757], [2.00924, 4.193777, 30.008584], [0.562294, 1.690531, 30.372955], [3.551393, 4.473135, 1.085142], [2.086643, 1.953659, 1.25997], [0.642471, 0.441577, 3.464356], [3.515268, 3.238432, 3.444527], [2.075599, 1.993311, 5.544887], [3.533815, 4.506767, 5.863415], [0.600653, 0.818166, 7.730597], [2.054406, 3.006307, 23.272054], [0.587477, 1.371303, 21.420827], [3.521055, 4.22493, 21.026804], [2.058586, 2.569044, 19.191036], [2.06168, 5.42133, 18.811064], [3.529066, 3.76626, 16.975806], [2.061914, 1.327982, 16.593912], [2.064319, 4.96102, 14.757412], [0.598035, 2.52352, 14.378576], [2.066383, 0.86905, 12.53966], [2.068217, 3.717701, 12.15831], [0.598744, 2.06931, 10.313145], [3.542237, 4.910445, 9.945095], [2.071112, 3.281748, 8.093437], [6.447666, 5.485405, 23.667551], [6.351169, 1.821227, 25.553125], [4.971439, 4.311897, 25.845071], [3.515494, 2.889302, 27.924762], [6.435157, 6.078709, 27.660076], [4.726245, 4.110473, 30.190049], [3.436515, 1.618533, 30.410427], [6.468178, 4.387804, 0.811521], [4.9849, 1.919036, 1.381215], [3.52305, 0.446552, 3.46629], [6.480553, 3.275021, 3.377421], [5.011362, 2.004937, 5.505816], [6.47657, 4.506143, 5.831564], [3.543094, 0.819552, 7.737496], [5.008347, 3.018027, 23.266068], [3.523152, 1.384386, 21.408617], [6.45965, 4.223484, 21.053246], [4.996307, 2.573487, 19.193371], [4.998977, 5.422542, 18.810648], [6.4655, 3.766138, 16.974732], [4.997844, 1.328626, 16.595253], [4.99969, 4.961315, 14.758151], [3.533851, 2.522647, 14.376996], [5.003907, 0.868433, 12.538832], [5.005127, 3.715908, 12.161976], [3.539873, 2.069557, 10.316534], [6.472671, 4.909694, 9.94549], [5.009656, 3.28507, 8.074299], [0.592422, 5.453229, 23.610955], [0.685485, 1.75485, 25.462567], [-0.880078, 4.201826, 25.853788], [6.360306, 3.303171, 28.030861], [0.519323, 5.745853, 27.903687], [-0.785982, 4.16918, 30.143796], [6.370856, 1.76597, 30.412422], [0.576796, 4.46769, 1.066766], [7.962356, 1.886876, 1.36006], [6.463761, 0.441585, 3.46807], [0.619605, 3.233183, 3.427625], [7.941068, 2.005454, 5.502526], [0.609907, 4.498027, 5.857224], [6.478852, 0.819698, 7.72429], [7.911983, 3.014148, 23.246948], [6.461158, 1.377536, 21.405477], [0.598374, 4.217863, 21.030864], [7.927939, 2.574753, 19.198863], [-0.877906, 5.421364, 18.818691], [0.592441, 3.767118, 16.977204], [7.935353, 1.328573, 16.598862], [-0.871803, 4.962477, 14.756786], [6.469597, 2.522162, 14.379175], [7.935925, 0.869041, 12.537442], [-0.867024, 3.716652, 12.160704], [6.47178, 2.070308, 10.307344], [0.600725, 4.911729, 9.946022], [-0.866238, 3.282352, 8.073083], [6.318348, 5.449455, 29.746452]]}, "relaxed_by_dft_angstrom": {"symbols": ["Ti", "Ti", "Ti", "Ti", "Ti", "Ti", "Ti", "Ti", "Ti", "Ti", "Ti", "Ti", "Ti", "Ti", "Ti", "Ti", "Ti", "Ti", "Ti", "Ti", "Ti", "Ti", "Ti", "Ti", "Ti", "Ti", "Ti", "Ti", "Ti", "Ti", "Ti", "Ti", "Ti", "Ti", "Ti", "Ti", "Ti", "Ti", "Ti", "Ti", "Ti", "Ti", "Ti", "Ti", "Ti", "Ti", "Ti", "Ti", "Ti", "Ti", "Ti", "Ti", "Ti", "Ti", "Ti", "Ti", "Ti", "Ti", "Ti", "Ti", "Ti", "Ti", "Ti", "Ti", "Ti", "Ti", "Ti", "Ti", "Ti", "Ti", "Ti", "Ti", "Ti", "Ti", "Ti", "Ti", "Ti", "Ti", "Ti", "Ti", "Ti", "Ti", "Ti", "Ti", "B"], "cell": [[8.8053, 0.0, 0.0], [-1.46755, 5.287906, 0.0], [-0.073378, 0.969449, 31.313173]], "positions": [[3.501642, 5.45793, 23.621257], [3.506801, 1.757123, 25.514195], [2.03196, 4.26047, 25.810796], [0.580382, 3.016225, 27.920424], [3.499059, 5.786213, 27.846233], [2.012835, 4.251003, 30.039806], [0.657858, 1.674783, 30.314309], [3.565911, 4.474567, 1.077573], [2.076949, 1.962983, 1.252467], [0.642178, 0.444647, 3.491258], [3.521363, 3.267996, 3.439793], [2.083435, 1.999591, 5.55133], [3.527617, 4.523501, 5.857163], [0.602694, 0.824882, 7.729692], [2.058358, 2.979408, 23.265482], [0.576602, 1.361649, 21.413126], [3.521049, 4.207881, 21.038953], [2.054562, 2.560784, 19.191015], [2.059545, 5.408966, 18.81054], [3.526424, 3.761696, 16.970619], [2.061877, 1.323508, 16.593872], [2.062986, 4.96004, 14.756027], [0.597689, 2.52278, 14.378167], [2.06405, 0.872797, 12.538264], [2.067326, 3.720937, 12.158554], [0.600074, 2.075027, 10.311805], [3.54205, 4.915402, 9.947875], [2.071772, 3.291855, 8.092603], [6.431828, 5.456476, 23.61486], [6.418167, 1.786987, 25.511599], [4.970525, 4.292431, 25.831326], [3.471444, 2.970557, 27.975459], [6.406743, 5.978977, 27.793222], [4.756133, 4.154983, 30.163752], [3.463541, 1.671395, 30.415229], [6.496325, 4.429163, 0.885148], [5.024117, 1.950073, 1.349004], [3.532636, 0.482037, 3.454164], [6.482672, 3.273195, 3.385569], [5.011813, 2.022404, 5.509857], [6.477459, 4.518477, 5.833378], [3.542658, 0.828484, 7.744962], [4.974917, 2.991005, 23.274667], [3.516793, 1.364782, 21.396556], [6.45263, 4.203968, 21.036833], [4.987228, 2.563798, 19.188017], [4.992193, 5.411402, 18.810973], [6.462479, 3.7615, 16.974676], [4.997047, 1.323205, 16.593472], [4.997922, 4.960993, 14.757066], [3.533844, 2.521229, 14.375289], [5.004053, 0.871937, 12.538145], [5.005174, 3.719239, 12.162858], [3.539016, 2.07503, 10.320345], [6.472224, 4.917455, 9.945392], [5.007981, 3.294679, 8.073007], [0.586781, 5.440734, 23.61659], [0.593857, 1.75395, 25.457403], [-0.92396, 4.247878, 25.832162], [6.381115, 3.194417, 27.998255], [0.563548, 5.767828, 27.822046], [-0.763181, 4.111909, 30.172912], [6.366534, 1.742909, 30.316716], [0.61062, 4.476672, 1.08712], [7.975975, 1.928344, 1.384496], [6.476826, 0.452963, 3.488832], [0.645197, 3.237999, 3.437674], [7.945695, 2.019339, 5.505519], [0.621974, 4.508505, 5.859895], [6.478433, 0.827987, 7.723774], [7.908802, 2.99423, 23.266603], [6.45118, 1.364864, 21.403134], [0.586233, 4.205126, 21.034483], [7.92392, 2.56405, 19.190729], [-0.878275, 5.413015, 18.817], [0.589052, 3.762548, 16.974684], [7.933543, 1.322863, 16.596422], [-0.872886, 4.961837, 14.755115], [6.469201, 2.522464, 14.379048], [7.935493, 0.872155, 12.537009], [-0.867148, 3.719032, 12.160155], [6.469459, 2.076854, 10.307105], [0.599899, 4.916376, 9.947199], [-0.865964, 3.289785, 8.074596], [6.417609, 5.477043, 29.902445]]}}, {"cell": "(10-11) twin boundary with one B", "site": "interstitial, with like sites only 2.94 Å apart, 6 neighbours at 2.15–2.32 Å and the next at 2.87", "energy_from_the_grain_eV": -0.048, "k_mesh": [4, 6, 1], "energy_eV": -210523.1555779088, "stress_GPa": [[1.1765, -0.1016, -0.1325], [-0.1016, -0.8286, 0.1327], [-0.1325, 0.1327, -1.0894]], "total_site_moment_bohr_magnetons": 0.0, "start_made_by": "relaxation in the learned potential PET-MAD", "start_angstrom": {"symbols": ["Ti", "Ti", "Ti", "Ti", "Ti", "Ti", "Ti", "Ti", "Ti", "Ti", "Ti", "Ti", "Ti", "Ti", "Ti", "Ti", "Ti", "Ti", "Ti", "Ti", "Ti", "Ti", "Ti", "Ti", "Ti", "Ti", "Ti", "Ti", "Ti", "Ti", "Ti", "Ti", "Ti", "Ti", "Ti", "Ti", "Ti", "Ti", "Ti", "Ti", "Ti", "Ti", "Ti", "Ti", "Ti", "Ti", "Ti", "Ti", "Ti", "Ti", "Ti", "Ti", "Ti", "Ti", "Ti", "Ti", "Ti", "Ti", "Ti", "Ti", "Ti", "Ti", "Ti", "Ti", "Ti", "Ti", "Ti", "Ti", "Ti", "Ti", "Ti", "Ti", "Ti", "Ti", "Ti", "Ti", "Ti", "Ti", "Ti", "Ti", "Ti", "Ti", "Ti", "Ti", "B"], "cell": [[8.8053, 0.0, 0.0], [-1.46755, 5.287906, 0.0], [-0.073378, 0.969449, 31.313173]], "positions": [[3.467773, 5.434413, 23.641375], [3.465079, 1.716469, 25.541287], [1.990452, 4.228455, 25.857723], [0.508445, 2.951972, 27.940025], [3.461001, 5.749768, 27.93869], [1.977033, 4.251294, 30.024391], [0.503108, 1.715215, 30.342843], [3.526575, 4.464667, 0.925612], [2.017863, 1.996613, 1.248348], [0.585693, 0.417445, 3.328993], [3.433428, 3.308905, 3.437508], [2.093943, 1.976708, 5.451532], [3.90536, 4.132165, 5.972548], [0.789593, 0.866105, 7.723257], [2.011854, 2.966952, 23.303034], [0.543816, 1.363432, 21.426831], [3.493844, 4.202327, 21.067533], [2.027835, 2.575559, 19.214701], [2.045974, 5.422794, 18.838048], [3.512074, 3.78823, 16.988075], [2.067893, 1.34922, 16.624945], [2.056074, 5.000243, 14.775572], [0.628349, 2.55663, 14.407087], [2.077574, 0.919239, 12.540188], [2.113493, 3.777894, 12.179826], [0.630781, 2.139043, 10.323559], [3.578518, 5.02324, 9.975155], [2.146839, 3.36127, 8.070541], [6.400644, 5.434507, 23.638852], [6.401913, 1.715439, 25.540348], [4.923651, 4.225973, 25.850397], [3.4545, 2.952052, 27.957899], [6.385467, 5.745108, 27.935296], [4.921982, 4.235821, 30.076117], [3.445737, 1.736179, 30.379713], [6.460704, 4.453677, 0.979911], [4.983577, 1.977209, 1.348065], [3.416918, 0.415726, 3.226854], [6.374699, 3.161027, 3.52062], [4.908459, 1.538916, 5.216972], [6.736445, 4.646351, 5.795226], [3.740199, 0.952557, 7.648996], [4.944897, 2.965719, 23.302867], [3.480397, 1.363381, 21.425065], [6.426713, 4.203113, 21.063991], [4.95982, 2.576016, 19.206426], [4.9776, 5.423399, 18.835975], [6.444222, 3.786045, 16.992013], [5.00105, 1.349572, 16.608975], [4.997107, 4.996294, 14.765788], [3.549668, 2.565013, 14.389644], [5.016965, 0.924809, 12.566822], [5.042156, 3.781637, 12.131455], [3.520841, 2.135813, 10.329464], [6.605849, 4.976786, 9.995128], [5.08416, 3.366653, 8.326727], [0.534117, 5.432978, 23.640885], [0.528965, 1.718556, 25.528229], [-0.946445, 4.230106, 25.85165], [6.379232, 2.948688, 27.956032], [0.516856, 5.753748, 27.935692], [-0.958836, 4.23114, 30.044288], [6.377443, 1.715251, 30.366684], [0.563194, 4.488275, 0.920541], [7.9036, 1.95705, 1.27385], [6.576618, 0.355906, 3.338395], [0.514769, 3.248982, 3.356637], [8.026805, 2.020292, 5.500445], [0.897173, 4.545916, 5.800604], [6.665696, 0.8167, 7.701742], [7.877798, 2.967135, 23.301283], [6.413345, 1.364076, 21.423143], [0.556988, 4.203458, 21.065386], [7.896202, 2.574724, 19.210477], [-0.891725, 5.423595, 18.836745], [0.577945, 3.785614, 16.998563], [7.931748, 1.349246, 16.613264], [-0.862262, 4.995966, 14.788134], [6.48899, 2.564406, 14.390863], [7.961858, 0.912481, 12.579387], [-0.81352, 3.76482, 12.201205], [6.549197, 2.116788, 10.364083], [0.677969, 4.973435, 9.924993], [-0.841971, 3.319979, 8.03252], [6.159442, 2.67862, 6.543195]]}, "relaxed_by_dft_angstrom": {"symbols": ["Ti", "Ti", "Ti", "Ti", "Ti", "Ti", "Ti", "Ti", "Ti", "Ti", "Ti", "Ti", "Ti", "Ti", "Ti", "Ti", "Ti", "Ti", "Ti", "Ti", "Ti", "Ti", "Ti", "Ti", "Ti", "Ti", "Ti", "Ti", "Ti", "Ti", "Ti", "Ti", "Ti", "Ti", "Ti", "Ti", "Ti", "Ti", "Ti", "Ti", "Ti", "Ti", "Ti", "Ti", "Ti", "Ti", "Ti", "Ti", "Ti", "Ti", "Ti", "Ti", "Ti", "Ti", "Ti", "Ti", "Ti", "Ti", "Ti", "Ti", "Ti", "Ti", "Ti", "Ti", "Ti", "Ti", "Ti", "Ti", "Ti", "Ti", "Ti", "Ti", "Ti", "Ti", "Ti", "Ti", "Ti", "Ti", "Ti", "Ti", "Ti", "Ti", "Ti", "Ti", "B"], "cell": [[8.8053, 0.0, 0.0], [-1.46755, 5.287906, 0.0], [-0.073378, 0.969449, 31.313173]], "positions": [[3.4718, 5.422011, 23.644797], [3.471382, 1.710561, 25.535334], [1.995326, 4.216118, 25.857918], [0.525289, 2.938204, 27.942664], [3.46735, 5.732408, 27.934836], [1.985812, 4.243308, 30.03824], [0.521568, 1.703234, 30.3337], [3.539867, 4.473836, 0.947737], [2.048896, 1.991464, 1.235788], [0.600025, 0.459079, 3.297419], [3.489053, 3.315638, 3.394094], [2.067948, 2.011449, 5.434672], [3.850047, 4.217153, 5.928451], [0.757873, 0.862701, 7.724698], [2.018458, 2.955987, 23.303549], [0.549193, 1.352958, 21.431299], [3.502265, 4.192229, 21.072373], [2.035504, 2.56828, 19.223452], [2.05036, 5.414467, 18.843995], [3.522082, 3.781903, 16.996351], [2.065136, 1.344766, 16.640725], [2.049154, 5.001453, 14.787783], [0.618445, 2.551092, 14.412237], [2.069004, 0.922595, 12.53712], [2.094865, 3.778353, 12.197361], [0.608974, 2.156154, 10.333123], [3.532876, 5.010108, 10.012142], [2.116003, 3.341337, 8.09941], [6.405193, 5.422027, 23.642089], [6.406624, 1.711287, 25.535917], [4.930266, 4.216766, 25.850624], [3.465206, 2.937141, 27.953303], [6.389158, 5.736985, 27.935155], [4.934071, 4.227498, 30.074607], [3.460347, 1.72309, 30.355299], [6.478406, 4.481268, 0.973782], [4.996775, 1.954914, 1.309853], [3.462694, 0.441922, 3.263307], [6.436105, 3.206483, 3.399535], [4.968589, 1.635526, 5.250826], [6.671722, 4.651321, 5.739255], [3.719809, 0.875777, 7.664013], [4.950933, 2.956054, 23.303425], [3.487877, 1.351847, 21.428786], [6.434964, 4.192596, 21.067627], [4.967255, 2.567111, 19.211834], [4.982598, 5.415619, 18.846561], [6.450092, 3.781052, 17.001852], [5.00335, 1.341934, 16.616301], [5.003565, 4.989983, 14.766682], [3.532792, 2.562019, 14.403561], [5.014035, 0.926993, 12.589236], [5.02707, 3.763696, 12.142666], [3.492995, 2.13975, 10.339855], [6.583159, 4.945718, 10.0073], [5.007629, 3.369836, 8.342422], [0.538493, 5.420358, 23.644782], [0.535266, 1.712291, 25.527274], [-0.941272, 4.218623, 25.857265], [6.38697, 2.941233, 27.95133], [0.524066, 5.737933, 27.935936], [-0.942959, 4.225633, 30.035948], [6.390683, 1.700378, 30.348527], [0.598944, 4.498313, 0.941164], [7.921805, 1.977467, 1.225933], [6.570958, 0.428759, 3.277714], [0.555551, 3.265427, 3.347888], [7.977991, 2.041131, 5.467], [0.817846, 4.563885, 5.780668], [6.641109, 0.784255, 7.699392], [7.884592, 2.957392, 23.304688], [6.420562, 1.353223, 21.429415], [0.563707, 4.193692, 21.071102], [7.907033, 2.566488, 19.215693], [-0.884263, 5.414794, 18.844577], [0.58381, 3.779468, 17.00142], [7.92859, 1.342884, 16.623353], [-0.857995, 4.994493, 14.796987], [6.484821, 2.5582, 14.410249], [7.947536, 0.917539, 12.577992], [-0.84095, 3.762213, 12.219248], [6.532329, 2.12088, 10.362242], [0.655962, 4.978187, 9.929511], [-0.853482, 3.35041, 8.019264], [6.192255, 2.718381, 6.650243]]}}, {"cell": "(10-11) twin boundary with one B", "site": "interstitial, with like sites only 2.94 Å apart, 6 neighbours at 2.13–2.26 Å and the next at 3.02", "energy_from_the_grain_eV": 0.048, "k_mesh": [4, 6, 1], "energy_eV": -210523.05175947447, "stress_GPa": [[1.4355, -0.1047, -0.0953], [-0.1047, -1.0616, 0.0613], [-0.0953, 0.0613, -1.2597]], "total_site_moment_bohr_magnetons": 0.0, "start_made_by": "relaxation in the learned potential PET-MAD", "start_angstrom": {"symbols": ["Ti", "Ti", "Ti", "Ti", "Ti", "Ti", "Ti", "Ti", "Ti", "Ti", "Ti", "Ti", "Ti", "Ti", "Ti", "Ti", "Ti", "Ti", "Ti", "Ti", "Ti", "Ti", "Ti", "Ti", "Ti", "Ti", "Ti", "Ti", "Ti", "Ti", "Ti", "Ti", "Ti", "Ti", "Ti", "Ti", "Ti", "Ti", "Ti", "Ti", "Ti", "Ti", "Ti", "Ti", "Ti", "Ti", "Ti", "Ti", "Ti", "Ti", "Ti", "Ti", "Ti", "Ti", "Ti", "Ti", "Ti", "Ti", "Ti", "Ti", "Ti", "Ti", "Ti", "Ti", "Ti", "Ti", "Ti", "Ti", "Ti", "Ti", "Ti", "Ti", "Ti", "Ti", "Ti", "Ti", "Ti", "Ti", "Ti", "Ti", "Ti", "Ti", "Ti", "Ti", "B"], "cell": [[8.8053, 0.0, 0.0], [-1.46755, 5.287906, 0.0], [-0.073378, 0.969449, 31.313173]], "positions": [[3.480486, 5.441803, 23.65703], [3.47629, 1.723401, 25.541918], [2.00507, 4.231898, 25.861955], [0.53169, 2.956719, 27.958272], [3.477624, 5.751911, 27.933589], [2.004889, 4.251991, 30.056888], [0.533632, 1.721509, 30.350237], [3.536918, 4.512957, 0.967023], [2.080299, 1.974625, 1.242178], [0.628092, 0.482262, 3.370415], [3.526684, 3.265197, 3.350272], [2.065283, 2.019588, 5.494322], [3.564103, 4.517909, 5.739738], [0.588749, 0.771194, 7.704602], [2.015004, 2.975307, 23.312636], [0.546412, 1.373234, 21.440827], [3.492899, 4.214256, 21.090417], [2.032965, 2.584908, 19.24122], [2.044825, 5.430956, 18.865764], [3.491143, 3.797119, 16.993971], [2.066857, 1.356612, 16.65691], [2.043695, 5.01747, 14.783873], [0.693149, 2.572896, 14.456025], [2.060564, 0.903427, 12.525138], [2.23235, 3.745468, 12.156951], [0.778613, 2.168366, 10.256837], [3.577853, 4.890762, 9.916265], [2.116217, 3.241972, 8.043821], [6.411196, 5.441922, 23.649032], [6.414383, 1.721988, 25.54923], [4.942619, 4.230958, 25.859482], [3.470806, 2.95867, 27.956741], [6.409716, 5.750719, 27.935664], [4.940556, 4.253819, 30.067544], [3.472639, 1.721408, 30.342643], [6.479664, 4.51177, 0.984392], [5.007061, 1.98384, 1.266107], [3.531294, 0.475402, 3.394416], [6.47703, 3.289457, 3.393576], [4.996705, 1.985422, 5.442524], [6.472249, 4.457124, 5.871735], [3.505773, 0.763393, 7.671841], [4.952833, 2.975257, 23.312736], [3.483939, 1.371448, 21.447508], [6.427814, 4.216547, 21.072314], [4.94778, 2.590268, 19.234271], [4.963304, 5.442221, 18.848841], [6.429378, 3.80589, 17.034676], [4.989982, 1.368895, 16.647946], [4.923472, 5.017267, 14.796441], [3.572031, 2.572008, 14.374031], [5.049856, 0.941685, 12.540354], [5.210337, 3.835023, 12.099282], [3.77156, 2.11039, 10.273882], [6.451086, 4.538963, 9.687446], [4.930355, 3.209351, 7.918834], [0.541845, 5.440217, 23.651542], [0.542637, 1.722532, 25.542739], [-0.929292, 4.231313, 25.859599], [6.403893, 2.958569, 27.964595], [0.539059, 5.751252, 27.935622], [-0.93327, 4.252747, 30.066406], [6.408025, 1.721779, 30.354931], [0.613989, 4.50711, 0.966831], [7.943748, 1.985011, 1.264025], [6.46786, 0.481374, 3.366591], [0.605187, 3.263596, 3.357882], [7.94867, 1.949556, 5.453962], [0.570625, 4.524053, 5.737882], [6.450863, 0.822692, 7.712743], [7.883585, 2.975243, 23.312497], [6.419002, 1.375378, 21.436909], [0.552365, 4.214449, 21.076232], [7.891107, 2.586115, 19.222813], [-0.898942, 5.44142, 18.84894], [0.572044, 3.793064, 17.037487], [7.924068, 1.37629, 16.591456], [-0.851277, 4.995625, 14.839858], [6.458288, 2.623127, 14.456692], [7.929376, 0.963071, 12.823852], [-0.693117, 3.65892, 12.182846], [6.768787, 1.77228, 10.375251], [0.637674, 4.928547, 9.956375], [-0.722216, 3.235156, 7.949488], [-1.200912, 5.536977, 11.161787]]}, "relaxed_by_dft_angstrom": {"symbols": ["Ti", "Ti", "Ti", "Ti", "Ti", "Ti", "Ti", "Ti", "Ti", "Ti", "Ti", "Ti", "Ti", "Ti", "Ti", "Ti", "Ti", "Ti", "Ti", "Ti", "Ti", "Ti", "Ti", "Ti", "Ti", "Ti", "Ti", "Ti", "Ti", "Ti", "Ti", "Ti", "Ti", "Ti", "Ti", "Ti", "Ti", "Ti", "Ti", "Ti", "Ti", "Ti", "Ti", "Ti", "Ti", "Ti", "Ti", "Ti", "Ti", "Ti", "Ti", "Ti", "Ti", "Ti", "Ti", "Ti", "Ti", "Ti", "Ti", "Ti", "Ti", "Ti", "Ti", "Ti", "Ti", "Ti", "Ti", "Ti", "Ti", "Ti", "Ti", "Ti", "Ti", "Ti", "Ti", "Ti", "Ti", "Ti", "Ti", "Ti", "Ti", "Ti", "Ti", "Ti", "B"], "cell": [[8.8053, 0.0, 0.0], [-1.46755, 5.287906, 0.0], [-0.073378, 0.969449, 31.313173]], "positions": [[3.486412, 5.427621, 23.664503], [3.482988, 1.714481, 25.548084], [2.010908, 4.219841, 25.866112], [0.541907, 2.949026, 27.961846], [3.478971, 5.742579, 27.935146], [2.008371, 4.248588, 30.063866], [0.534568, 1.71438, 30.345525], [3.539101, 4.514886, 0.97221], [2.075723, 1.978087, 1.244676], [0.61584, 0.48476, 3.38141], [3.531294, 3.279559, 3.354812], [2.062885, 2.031089, 5.473752], [3.566284, 4.520161, 5.770339], [0.60075, 0.790907, 7.672382], [2.025184, 2.960831, 23.316816], [0.553289, 1.358817, 21.447623], [3.499994, 4.199244, 21.100179], [2.041253, 2.574716, 19.245372], [2.048899, 5.418258, 18.864407], [3.498283, 3.790945, 16.993219], [2.053885, 1.34681, 16.666759], [2.037607, 5.030615, 14.790315], [0.667732, 2.541803, 14.458577], [2.053537, 0.946806, 12.524597], [2.207585, 3.753662, 12.153497], [0.748049, 2.208593, 10.243228], [3.556207, 4.906476, 9.879656], [2.111419, 3.277358, 8.01958], [6.417908, 5.425191, 23.653363], [6.422222, 1.713655, 25.54993], [4.949883, 4.219209, 25.864947], [3.478227, 2.950594, 27.963114], [6.412122, 5.742595, 27.938288], [4.942343, 4.250139, 30.069391], [3.473272, 1.716299, 30.343526], [6.483127, 4.509777, 0.978337], [5.004492, 1.983208, 1.257689], [3.532328, 0.489567, 3.392167], [6.472873, 3.28275, 3.370457], [4.998461, 1.997642, 5.442778], [6.47608, 4.494919, 5.817571], [3.518416, 0.788534, 7.663731], [4.958375, 2.960461, 23.316933], [3.491891, 1.354807, 21.446581], [6.438258, 4.19894, 21.076794], [4.952733, 2.58117, 19.238499], [4.962769, 5.427742, 18.85868], [6.439316, 3.801227, 17.041258], [4.98956, 1.359187, 16.654509], [4.923899, 5.015741, 14.799694], [3.560897, 2.575242, 14.380544], [5.021315, 0.923517, 12.566907], [5.176584, 3.752748, 12.110504], [3.719049, 2.125101, 10.272042], [6.467411, 4.602938, 9.730515], [4.968801, 3.240568, 7.952422], [0.551984, 5.425077, 23.656348], [0.548998, 1.713632, 25.54409], [-0.922884, 4.220388, 25.867026], [6.411972, 2.95041, 27.96622], [0.542517, 5.742042, 27.938919], [-0.928175, 4.247177, 30.068058], [6.406993, 1.71668, 30.352243], [0.612564, 4.513032, 0.967209], [7.946089, 1.978408, 1.255848], [6.474917, 0.484959, 3.365136], [0.604474, 3.269602, 3.346556], [7.941321, 1.986636, 5.441519], [0.60294, 4.532519, 5.737862], [6.467093, 0.820328, 7.69258], [7.891881, 2.961286, 23.320771], [6.429466, 1.35873, 21.443509], [0.557661, 4.199176, 21.082607], [7.903212, 2.570821, 19.220696], [-0.890484, 5.424045, 18.862602], [0.572902, 3.790626, 17.03065], [7.919683, 1.354548, 16.603554], [-0.85841, 4.997546, 14.826843], [6.433347, 2.596742, 14.467819], [7.89252, 0.958241, 12.799982], [-0.715114, 3.638156, 12.165208], [6.710517, 1.853608, 10.364853], [0.634942, 4.958717, 9.91754], [-0.745856, 3.275772, 7.945177], [-1.117164, 5.571009, 11.189335]]}}, {"cell": "(10-11) twin boundary with one B", "site": "in place of one Ti, 0.2 Å from site 2, with like sites only 2.94 Å apart, 3 neighbours at 2.34–2.37 Å and the next at 2.59", "energy_from_the_grain_eV": 0.301, "k_mesh": [4, 6, 1], "energy_eV": -208018.3746838845, "stress_GPa": [[2.4517, 0.0487, -0.1275], [0.0487, 0.7695, 0.3384], [-0.1275, 0.3384, 1.0162]], "total_site_moment_bohr_magnetons": 0.0, "start_made_by": "relaxation in the learned potential PET-MAD", "start_angstrom": {"symbols": ["Ti", "Ti", "Ti", "Ti", "Ti", "Ti", "Ti", "Ti", "Ti", "Ti", "Ti", "Ti", "Ti", "Ti", "Ti", "Ti", "Ti", "Ti", "Ti", "Ti", "Ti", "Ti", "Ti", "Ti", "Ti", "Ti", "Ti", "Ti", "Ti", "Ti", "Ti", "Ti", "Ti", "Ti", "Ti", "Ti", "Ti", "Ti", "Ti", "Ti", "Ti", "Ti", "Ti", "Ti", "Ti", "Ti", "Ti", "Ti", "Ti", "Ti", "Ti", "Ti", "Ti", "Ti", "Ti", "Ti", "Ti", "Ti", "Ti", "Ti", "Ti", "Ti", "Ti", "Ti", "Ti", "Ti", "B", "Ti", "Ti", "Ti", "Ti", "Ti", "Ti", "Ti", "Ti", "Ti", "Ti", "Ti", "Ti", "Ti", "Ti", "Ti", "Ti", "Ti"], "cell": [[8.8053, 0.0, 0.0], [-1.46755, 5.287906, 0.0], [-0.073378, 0.969449, 31.313173]], "positions": [[3.497244, 5.42901, 23.671904], [3.513198, 1.716297, 25.613623], [2.040275, 4.223805, 25.914462], [0.55448, 2.958986, 28.057058], [3.495402, 5.760572, 28.081305], [1.985533, 4.237421, 30.19142], [0.589121, 1.730501, 30.473903], [3.53392, 4.609266, 0.979083], [2.123041, 1.950337, 1.386007], [0.580094, 0.677399, 3.391714], [3.208788, 3.333584, 3.385125], [2.09692, 2.015412, 5.383588], [3.526367, 4.600748, 5.82175], [0.659558, 0.822053, 7.623958], [2.035791, 2.954291, 23.34855], [0.572291, 1.35053, 21.435259], [3.509894, 4.182076, 21.084114], [2.044221, 2.556013, 19.193949], [2.047882, 5.393855, 18.832605], [3.519411, 3.759331, 16.950396], [2.056977, 1.310272, 16.584333], [2.063503, 4.962717, 14.7055], [0.59432, 2.515329, 14.342968], [2.068746, 0.878869, 12.47671], [2.075736, 3.713933, 12.099938], [0.606412, 2.080515, 10.20705], [3.541225, 4.930355, 9.815682], [2.033388, 3.300307, 7.939426], [6.437383, 5.428334, 23.674477], [6.429791, 1.717759, 25.594562], [4.958463, 4.237221, 25.914213], [3.487752, 2.969634, 28.050027], [6.425841, 5.755549, 28.049858], [4.954956, 4.225331, 30.182808], [3.421542, 1.72512, 30.459753], [6.518025, 4.519806, 0.999999], [5.035801, 2.136747, 1.55617], [3.582546, 0.481736, 3.422085], [6.900725, 3.324627, 3.39981], [5.033948, 2.160348, 5.249046], [6.523064, 4.526676, 5.824791], [3.488921, 0.844629, 7.59907], [4.968931, 2.955905, 23.34959], [3.504979, 1.351332, 21.435252], [6.443159, 4.183413, 21.0841], [4.980425, 2.555689, 19.193637], [4.984417, 5.393928, 18.832485], [6.452898, 3.758344, 16.94616], [4.991838, 1.310279, 16.587118], [4.992767, 4.962325, 14.699382], [3.535868, 2.514436, 14.342668], [4.993995, 0.878795, 12.445538], [5.000244, 3.723257, 12.085918], [3.539347, 2.090165, 10.195265], [6.476397, 4.920837, 9.834073], [5.004884, 3.297779, 7.955654], [0.565626, 5.428936, 23.689453], [0.554717, 1.717643, 25.608895], [-0.916849, 4.228502, 25.910335], [6.427043, 2.971516, 28.019821], [0.566476, 5.752067, 28.00504], [-0.86498, 4.266573, 30.162781], [6.457286, 1.753249, 30.413838], [0.603619, 4.374816, 1.400726], [7.925453, 1.989213, 1.363868], [6.495874, 0.252217, 3.429464], [0.642313, 3.045343, 3.406891], [7.951488, 2.020825, 5.405796], [0.578889, 4.429525, 5.391708], [6.501168, 0.878797, 7.636708], [7.908611, 2.955476, 23.345481], [6.440214, 1.353191, 21.435153], [0.57497, 4.182433, 21.090131], [7.914786, 2.55575, 19.195051], [-0.886363, 5.394239, 18.830899], [0.585151, 3.758335, 16.951544], [7.924796, 1.310876, 16.584986], [-0.878601, 4.960415, 14.708075], [6.4639, 2.513546, 14.332117], [7.943092, 0.875072, 12.458155], [-0.863102, 3.713592, 12.099231], [6.47916, 2.086552, 10.224801], [0.61597, 4.920886, 9.887062], [-0.798886, 3.310481, 7.965063]]}, "relaxed_by_dft_angstrom": {"symbols": ["Ti", "Ti", "Ti", "Ti", "Ti", "Ti", "Ti", "Ti", "Ti", "Ti", "Ti", "Ti", "Ti", "Ti", "Ti", "Ti", "Ti", "Ti", "Ti", "Ti", "Ti", "Ti", "Ti", "Ti", "Ti", "Ti", "Ti", "Ti", "Ti", "Ti", "Ti", "Ti", "Ti", "Ti", "Ti", "Ti", "Ti", "Ti", "Ti", "Ti", "Ti", "Ti", "Ti", "Ti", "Ti", "Ti", "Ti", "Ti", "Ti", "Ti", "Ti", "Ti", "Ti", "Ti", "Ti", "Ti", "Ti", "Ti", "Ti", "Ti", "Ti", "Ti", "Ti", "Ti", "Ti", "Ti", "B", "Ti", "Ti", "Ti", "Ti", "Ti", "Ti", "Ti", "Ti", "Ti", "Ti", "Ti", "Ti", "Ti", "Ti", "Ti", "Ti", "Ti"], "cell": [[8.8053, 0.0, 0.0], [-1.46755, 5.287906, 0.0], [-0.073378, 0.969449, 31.313173]], "positions": [[3.497811, 5.418815, 23.667543], [3.511669, 1.716137, 25.601272], [2.043412, 4.221576, 25.909885], [0.564632, 2.934708, 28.042691], [3.495781, 5.751522, 28.090452], [1.985191, 4.230865, 30.169335], [0.603464, 1.703257, 30.460552], [3.536086, 4.604057, 0.992834], [2.127072, 1.933223, 1.332376], [0.592862, 0.767988, 3.384763], [3.236596, 3.354114, 3.377791], [2.109081, 2.019271, 5.422334], [3.546468, 4.629437, 5.81043], [0.667601, 0.833855, 7.620927], [2.039564, 2.943536, 23.340294], [0.57321, 1.340198, 21.431356], [3.514081, 4.1728, 21.080238], [2.045043, 2.547453, 19.195075], [2.050471, 5.387892, 18.833314], [3.517414, 3.752702, 16.955897], [2.058336, 1.304913, 16.582801], [2.064987, 4.961297, 14.707131], [0.592151, 2.514981, 14.351031], [2.070567, 0.882281, 12.492164], [2.068193, 3.708157, 12.099294], [0.59657, 2.078425, 10.214664], [3.552883, 4.939793, 9.81705], [2.03774, 3.309095, 7.973702], [6.442861, 5.41983, 23.67011], [6.434404, 1.713433, 25.586932], [4.963268, 4.225443, 25.915647], [3.486291, 2.957698, 28.037446], [6.415878, 5.746399, 28.068153], [4.942188, 4.210449, 30.177909], [3.417458, 1.696996, 30.449267], [6.515256, 4.507515, 0.993109], [5.031497, 2.117862, 1.48993], [3.559324, 0.529693, 3.416702], [6.865787, 3.358645, 3.388661], [5.030352, 2.167396, 5.289817], [6.508285, 4.536092, 5.819008], [3.474456, 0.82601, 7.604927], [4.972555, 2.950915, 23.345827], [3.509691, 1.340972, 21.434792], [6.446285, 4.174424, 21.082036], [4.984053, 2.546794, 19.195064], [4.988008, 5.386065, 18.83147], [6.453858, 3.752496, 16.945411], [4.991387, 1.306426, 16.59069], [4.995288, 4.960671, 14.711313], [3.539161, 2.515018, 14.348467], [4.982669, 0.876375, 12.448888], [5.000658, 3.724563, 12.103595], [3.544597, 2.106604, 10.200015], [6.463131, 4.915366, 9.836852], [4.992085, 3.287963, 7.947436], [0.567396, 5.417321, 23.685885], [0.558516, 1.721851, 25.599109], [-0.918494, 4.229385, 25.913387], [6.429879, 2.95799, 28.010376], [0.567853, 5.735414, 28.007348], [-0.860206, 4.240031, 30.139784], [6.443277, 1.73763, 30.407394], [0.596952, 4.398193, 1.441747], [7.912928, 1.97852, 1.331834], [6.486418, 0.312234, 3.406326], [0.655952, 3.107872, 3.433037], [7.923126, 2.028814, 5.428445], [0.571841, 4.464034, 5.379688], [6.509705, 0.884839, 7.665351], [7.911479, 2.948737, 23.342096], [6.44177, 1.342581, 21.436127], [0.578329, 4.173364, 21.087046], [7.915869, 2.546461, 19.197491], [-0.884085, 5.385848, 18.829242], [0.588812, 3.753257, 16.95541], [7.928175, 1.308483, 16.588577], [-0.884662, 4.956706, 14.712364], [6.46293, 2.507877, 14.329313], [7.947181, 0.879113, 12.456184], [-0.856724, 3.720181, 12.101537], [6.479886, 2.093727, 10.242735], [0.621049, 4.930131, 9.911941], [-0.790354, 3.322795, 7.98152]]}}, {"cell": "clean Σ7(0001) twist boundary", "k_mesh": [5, 5, 1], "energy_eV": -210364.32520815844, "stress_GPa": [[0.4088, 0.0046, 0.0438], [0.0046, 0.4026, -0.0083], [0.0438, -0.0083, -0.0734]], "total_site_moment_bohr_magnetons": 0.0, "start_made_by": "relaxation in the learned potential PET-MAD", "start_angstrom": {"symbols": ["Ti", "Ti", "Ti", "Ti", "Ti", "Ti", "Ti", "Ti", "Ti", "Ti", "Ti", "Ti", "Ti", "Ti", "Ti", "Ti", "Ti", "Ti", "Ti", "Ti", "Ti", "Ti", "Ti", "Ti", "Ti", "Ti", "Ti", "Ti", "Ti", "Ti", "Ti", "Ti", "Ti", "Ti", "Ti", "Ti", "Ti", "Ti", "Ti", "Ti", "Ti", "Ti", "Ti", "Ti", "Ti", "Ti", "Ti", "Ti", "Ti", "Ti", "Ti", "Ti", "Ti", "Ti", "Ti", "Ti", "Ti", "Ti", "Ti", "Ti", "Ti", "Ti", "Ti", "Ti", "Ti", "Ti", "Ti", "Ti", "Ti", "Ti", "Ti", "Ti", "Ti", "Ti", "Ti", "Ti", "Ti", "Ti", "Ti", "Ti", "Ti", "Ti", "Ti", "Ti"], "cell": [[7.33775, 2.541871, 0.0], [1.46755, 7.625613, 0.0], [-0.807153, 4.109358, 27.962689]], "positions": [[0.026623, 4.550749, 22.176398], [5.825414, 6.242931, 24.492771], [1.443164, 7.153359, 22.154396], [-0.039264, 6.23098, 24.472934], [2.839313, 9.519885, 22.172895], [1.373653, 8.772107, 24.494245], [2.772875, 4.527202, 22.146873], [2.87773, 11.276286, 24.491378], [4.385766, 6.988224, 22.151148], [2.867953, 6.221687, 24.470263], [5.801226, 9.612466, 22.259482], [4.328165, 8.735731, 24.47146], [7.204472, 12.22364, 22.175711], [5.783534, 11.327519, 24.471704], [-0.05712, 4.52746, 26.816563], [8.087363, 9.731562, 1.180415], [1.414667, 7.071048, 26.822029], [0.752149, 2.10999, 1.174958], [2.874695, 9.606024, 26.821847], [2.220345, 4.650887, 1.187647], [4.339095, 12.153985, 26.8162], [3.68633, 7.198532, 1.180938], [4.343913, 7.060491, 26.81604], [3.691148, 2.105037, 1.180778], [5.809898, 9.608135, 26.809331], [5.155548, 4.652999, 1.175131], [7.278094, 12.149033, 26.82202], [6.615577, 7.187975, 1.174949], [2.20483, 8.016091, 3.504207], [8.003621, 9.708273, 5.82058], [2.246709, 2.931503, 3.525274], [0.825771, 2.035382, 5.821267], [3.702078, 5.523291, 3.525518], [2.229017, 4.646557, 5.737496], [5.16229, 8.037336, 3.526715], [3.644477, 7.270799, 5.84583], [5.152513, 2.982736, 3.5056], [5.257368, 9.73182, 5.850105], [6.65659, 5.486916, 3.502733], [5.19093, 4.739137, 5.824083], [8.069507, 8.028043, 3.524044], [6.587079, 7.105664, 5.842582], [1.187914, 5.883676, 19.805427], [6.852117, 8.249996, 17.506863], [4.00826, 4.930708, 19.802612], [2.271343, 4.645324, 17.484077], [0.864103, 8.848567, 19.831449], [6.462654, 11.196822, 17.506618], [3.422934, 7.851151, 19.801925], [1.804136, 7.528878, 17.486944], [6.150036, 6.64869, 19.827175], [4.536603, 6.490963, 17.485551], [3.073543, 10.793614, 19.823926], [-0.062819, 2.831692, 17.508059], [5.809677, 9.610839, 19.71884], [4.107738, 9.386911, 17.505388], [1.18703, 5.976793, 15.156475], [6.843214, 8.282229, 12.840503], [3.912207, 4.888755, 15.156302], [2.230226, 4.648986, 12.827987], [8.110665, 11.428146, 15.162122], [6.428339, 11.178031, 12.840684], [3.492051, 7.798444, 15.161759], [1.814521, 7.558761, 12.834696], [6.215722, 6.700261, 15.162282], [4.538192, 6.460579, 12.835219], [1.601905, 3.080992, 15.156294], [-0.080422, 2.830876, 12.834856], [5.800017, 9.610037, 15.168991], [4.118037, 9.370268, 12.840676], [1.178126, 6.009026, 10.490115], [6.842329, 8.375347, 8.191551], [3.922505, 4.872112, 10.49159], [2.220566, 4.648183, 8.278138], [8.093062, 11.42733, 10.488919], [4.9567, 3.465408, 8.173052], [3.493641, 7.768059, 10.511427], [1.880207, 7.610332, 8.169803], [6.226108, 6.730145, 10.510034], [4.607309, 6.407872, 8.195053], [1.567589, 3.0622, 10.49036], [7.16614, 5.410455, 8.165529], [5.7589, 9.613698, 10.512901], [4.021983, 9.328314, 8.194366]]}, "relaxed_by_dft_angstrom": {"symbols": ["Ti", "Ti", "Ti", "Ti", "Ti", "Ti", "Ti", "Ti", "Ti", "Ti", "Ti", "Ti", "Ti", "Ti", "Ti", "Ti", "Ti", "Ti", "Ti", "Ti", "Ti", "Ti", "Ti", "Ti", "Ti", "Ti", "Ti", "Ti", "Ti", "Ti", "Ti", "Ti", "Ti", "Ti", "Ti", "Ti", "Ti", "Ti", "Ti", "Ti", "Ti", "Ti", "Ti", "Ti", "Ti", "Ti", "Ti", "Ti", "Ti", "Ti", "Ti", "Ti", "Ti", "Ti", "Ti", "Ti", "Ti", "Ti", "Ti", "Ti", "Ti", "Ti", "Ti", "Ti", "Ti", "Ti", "Ti", "Ti", "Ti", "Ti", "Ti", "Ti", "Ti", "Ti", "Ti", "Ti", "Ti", "Ti", "Ti", "Ti", "Ti", "Ti", "Ti", "Ti"], "cell": [[7.33775, 2.541871, 0.0], [1.46755, 7.625613, 0.0], [-0.807153, 4.109358, 27.962689]], "positions": [[0.007538, 4.531087, 22.194856], [5.830472, 6.239214, 24.503041], [1.451933, 7.139139, 22.212168], [-0.025719, 6.205534, 24.46635], [2.840224, 9.545436, 22.193443], [1.378052, 8.770845, 24.504069], [2.784829, 4.533236, 22.210653], [2.882158, 11.272352, 24.502992], [4.376082, 6.989799, 22.211891], [2.869798, 6.218972, 24.490351], [5.806058, 9.609981, 22.290383], [4.308313, 8.737464, 24.465899], [7.233891, 12.211301, 22.194242], [5.804477, 11.345759, 24.466899], [-0.050602, 4.526741, 26.825124], [8.080845, 9.732282, 1.171854], [1.408092, 7.073894, 26.839852], [0.749481, 2.105907, 1.159146], [2.868053, 9.599207, 26.83786], [2.221505, 4.652288, 1.194995], [4.342495, 12.149384, 26.834923], [3.684075, 7.195319, 1.170644], [4.346168, 7.063703, 26.826334], [3.687748, 2.109639, 1.162055], [5.808738, 9.606734, 26.801983], [5.16219, 4.659815, 1.159118], [7.280762, 12.153115, 26.837832], [6.622151, 7.185128, 1.157126], [2.199771, 8.019809, 3.493937], [8.022705, 9.727936, 5.802122], [2.225766, 2.913264, 3.530079], [0.796352, 2.047722, 5.802736], [3.72193, 5.521559, 3.531079], [2.224185, 4.649041, 5.706595], [5.160445, 8.040051, 3.506627], [3.654161, 7.269223, 5.785087], [5.148085, 2.986671, 3.493986], [5.245414, 9.725786, 5.786325], [6.652191, 5.488178, 3.492909], [5.190019, 4.713587, 5.803535], [8.055962, 8.053489, 3.530628], [6.578311, 7.119883, 5.78481], [1.196551, 5.907739, 19.784879], [6.871194, 8.244237, 17.512423], [3.976363, 4.930169, 19.78408], [2.26679, 4.645786, 17.474254], [0.855242, 8.858607, 19.767669], [6.449977, 11.221532, 17.511423], [3.433357, 7.825809, 19.783466], [1.798564, 7.526868, 17.47533], [6.159613, 6.646559, 19.766432], [4.530526, 6.489388, 17.475281], [3.060123, 10.783664, 19.766154], [-0.06554, 2.829856, 17.487971], [5.804268, 9.610326, 19.68794], [4.085717, 9.368309, 17.511972], [1.190667, 5.967999, 15.140462], [6.839576, 8.291023, 12.856516], [3.911244, 4.893536, 15.140491], [2.229669, 4.650717, 12.820639], [8.1058, 11.425136, 15.143399], [6.421177, 11.177827, 12.858508], [3.485732, 7.800195, 15.153199], [1.815423, 7.554941, 12.844989], [6.21482, 6.704081, 15.151989], [4.544511, 6.458828, 12.843779], [1.609066, 3.081195, 15.13847], [-0.075557, 2.833887, 12.853579], [5.800575, 9.608305, 15.176339], [4.118999, 9.365486, 12.856487], [1.159049, 6.014785, 10.484555], [6.833692, 8.351283, 8.212099], [3.944527, 4.890713, 10.485006], [2.225975, 4.648697, 8.309038], [8.095783, 11.429166, 10.509007], [4.970121, 3.475358, 8.230824], [3.499718, 7.769634, 10.521697], [1.87063, 7.612464, 8.230546], [6.23168, 6.732154, 10.521648], [4.596886, 6.433213, 8.213512], [1.580266, 3.03749, 10.485555], [7.175001, 5.400415, 8.229309], [5.763454, 9.613237, 10.522724], [4.05388, 9.328853, 8.212898]]}}, {"cell": "Σ7(0001) twist boundary with one B", "site": "interstitial, 6 neighbours at 2.18–2.20 Å and the next at 3.48", "energy_from_the_grain_eV": -0.242, "k_mesh": [5, 5, 1], "energy_eV": -210521.52722521772, "stress_GPa": [[-0.25, 0.0253, 0.0409], [0.0253, -0.2657, -0.0075], [0.0409, -0.0075, -0.8242]], "total_site_moment_bohr_magnetons": 0.0, "start_made_by": "relaxation in the learned potential PET-MAD", "start_angstrom": {"symbols": ["Ti", "Ti", "Ti", "Ti", "Ti", "Ti", "Ti", "Ti", "Ti", "Ti", "Ti", "Ti", "Ti", "Ti", "Ti", "Ti", "Ti", "Ti", "Ti", "Ti", "Ti", "Ti", "Ti", "Ti", "Ti", "Ti", "Ti", "Ti", "Ti", "Ti", "Ti", "Ti", "Ti", "Ti", "Ti", "Ti", "Ti", "Ti", "Ti", "Ti", "Ti", "Ti", "Ti", "Ti", "Ti", "Ti", "Ti", "Ti", "Ti", "Ti", "Ti", "Ti", "Ti", "Ti", "Ti", "Ti", "Ti", "Ti", "Ti", "Ti", "Ti", "Ti", "Ti", "Ti", "Ti", "Ti", "Ti", "Ti", "Ti", "Ti", "Ti", "Ti", "Ti", "Ti", "Ti", "Ti", "Ti", "Ti", "Ti", "Ti", "Ti", "Ti", "Ti", "Ti", "B"], "cell": [[7.33775, 2.541871, 0.0], [1.46755, 7.625613, 0.0], [-0.807153, 4.109358, 27.962689]], "positions": [[0.17677, 4.597549, 22.182423], [5.852285, 6.249245, 24.524309], [1.250343, 7.285512, 22.318192], [-0.036621, 6.159742, 24.531636], [2.837667, 9.51937, 22.219056], [1.415023, 8.786148, 24.576646], [2.9098, 4.230631, 22.328467], [2.889877, 11.255434, 24.5599], [4.512411, 7.066553, 22.238454], [2.870711, 6.186925, 24.34659], [5.857073, 9.5264, 22.315613], [4.299569, 8.77375, 24.490497], [7.294808, 12.285696, 22.216537], [5.90291, 11.309229, 24.503113], [-0.049032, 4.508886, 26.863882], [8.085813, 9.727798, 1.186167], [1.442201, 7.047462, 26.842572], [0.768786, 2.110591, 1.181544], [2.895265, 9.603253, 26.892393], [2.233465, 4.643615, 1.218114], [4.369761, 12.166655, 26.834114], [3.6999, 7.198247, 1.191969], [4.336674, 7.053202, 26.811501], [3.701881, 2.108176, 1.159523], [5.820634, 9.598357, 26.83327], [5.183329, 4.641877, 1.179911], [7.305379, 12.143166, 26.876125], [6.621817, 7.179284, 1.174304], [2.204988, 8.013072, 3.504384], [8.029598, 9.718787, 5.803364], [2.238422, 2.905935, 3.540447], [0.801776, 2.044009, 5.810134], [3.735339, 5.518118, 3.544598], [2.233586, 4.641756, 5.712005], [5.168009, 8.03851, 3.516009], [3.659995, 7.263938, 5.787476], [5.155875, 2.978298, 3.505046], [5.25306, 9.718716, 5.797575], [6.661948, 5.482992, 3.50487], [5.199831, 4.706498, 5.811506], [8.06621, 8.044555, 3.540004], [6.585515, 7.116428, 5.787388], [1.150606, 5.952076, 19.70583], [6.825374, 8.267823, 17.468745], [3.961028, 4.960335, 19.747937], [2.247962, 4.654326, 17.4475], [0.815022, 8.89389, 19.739914], [6.432043, 11.221181, 17.488311], [3.409225, 7.781743, 19.773608], [1.785354, 7.551532, 17.439918], [6.179343, 6.691032, 19.772272], [4.519141, 6.503226, 17.448846], [3.049588, 10.782706, 19.776811], [-0.085286, 2.855885, 17.483035], [5.76724, 9.621492, 19.678122], [4.05987, 9.386715, 17.493302], [1.174545, 5.983179, 15.118244], [6.826964, 8.303119, 12.839347], [3.893721, 4.908566, 15.121585], [2.215957, 4.66068, 12.807416], [8.088476, 11.444415, 15.124885], [6.409419, 11.19041, 12.844516], [3.475823, 7.81456, 15.135324], [1.802715, 7.565582, 12.831942], [6.203219, 6.716588, 15.130006], [4.53128, 6.469439, 12.829697], [1.590232, 3.090833, 15.124701], [-0.087392, 2.843763, 12.840108], [5.780818, 9.626507, 15.153041], [4.105246, 9.377064, 12.841519], [1.150547, 6.025307, 10.475882], [6.827738, 8.355506, 8.207058], [3.935824, 4.900774, 10.476473], [2.220631, 4.657444, 8.304449], [8.088613, 11.437058, 10.500862], [4.965929, 3.478703, 8.233482], [3.491161, 7.778969, 10.512725], [1.868871, 7.620062, 8.226057], [6.223657, 6.741075, 10.512862], [4.594916, 6.438721, 8.210064], [1.572166, 3.049304, 10.478219], [7.172685, 5.40533, 8.226463], [5.754601, 9.62201, 10.514665], [4.049301, 9.337637, 8.212667], [2.738964, 6.12286, 21.269272]]}, "relaxed_by_dft_angstrom": {"symbols": ["Ti", "Ti", "Ti", "Ti", "Ti", "Ti", "Ti", "Ti", "Ti", "Ti", "Ti", "Ti", "Ti", "Ti", "Ti", "Ti", "Ti", "Ti", "Ti", "Ti", "Ti", "Ti", "Ti", "Ti", "Ti", "Ti", "Ti", "Ti", "Ti", "Ti", "Ti", "Ti", "Ti", "Ti", "Ti", "Ti", "Ti", "Ti", "Ti", "Ti", "Ti", "Ti", "Ti", "Ti", "Ti", "Ti", "Ti", "Ti", "Ti", "Ti", "Ti", "Ti", "Ti", "Ti", "Ti", "Ti", "Ti", "Ti", "Ti", "Ti", "Ti", "Ti", "Ti", "Ti", "Ti", "Ti", "Ti", "Ti", "Ti", "Ti", "Ti", "Ti", "Ti", "Ti", "Ti", "Ti", "Ti", "Ti", "Ti", "Ti", "Ti", "Ti", "Ti", "Ti", "B"], "cell": [[7.33775, 2.541871, 0.0], [1.46755, 7.625613, 0.0], [-0.807153, 4.109358, 27.962689]], "positions": [[0.00964, 4.520266, 22.217886], [5.851599, 6.221393, 24.554657], [1.360792, 7.20947, 22.299531], [-0.056889, 6.183386, 24.507523], [2.84621, 9.563218, 22.215447], [1.401591, 8.792642, 24.55844], [2.792993, 4.412103, 22.29019], [2.872005, 11.271057, 24.554198], [4.490353, 7.038487, 22.287614], [2.881345, 6.215174, 24.543453], [5.818106, 9.60425, 22.290385], [4.317789, 8.780593, 24.502568], [7.264095, 12.206105, 22.222102], [5.855013, 11.31958, 24.503826], [-0.038527, 4.525286, 26.865577], [8.087416, 9.735863, 1.195466], [1.41521, 7.065383, 26.861227], [0.763673, 2.107755, 1.190091], [2.878761, 9.598653, 26.879506], [2.228792, 4.647129, 1.219852], [4.361961, 12.150193, 26.856342], [3.697327, 7.195204, 1.195445], [4.350804, 7.071483, 26.846219], [3.697315, 2.109938, 1.187123], [5.818379, 9.605684, 26.848591], [5.172111, 4.65392, 1.190236], [7.289215, 12.153242, 26.878247], [6.626928, 7.185709, 1.187169], [2.207367, 8.018158, 3.511101], [8.030308, 9.724653, 5.811803], [2.237118, 2.914049, 3.545777], [0.804675, 2.048416, 5.814941], [3.730818, 5.521405, 3.547095], [2.232502, 4.648708, 5.718176], [5.166946, 8.04248, 3.526537], [3.66167, 7.272161, 5.794123], [5.155424, 2.983758, 3.512596], [5.254567, 9.723368, 5.798704], [6.661153, 5.486988, 3.510368], [5.197276, 4.71306, 5.817086], [8.065868, 8.051837, 3.545024], [6.584674, 7.120076, 5.79196], [1.146162, 5.913482, 19.724965], [6.836151, 8.246001, 17.463384], [3.985934, 4.892143, 19.721228], [2.248773, 4.641824, 17.439188], [0.822104, 8.87348, 19.76711], [6.453652, 11.202678, 17.462157], [3.447405, 7.861234, 19.718497], [1.784853, 7.539897, 17.441358], [6.174386, 6.66603, 19.771765], [4.53328, 6.488411, 17.439836], [3.053512, 10.758126, 19.766616], [-0.074649, 2.833312, 17.492633], [5.794748, 9.611052, 19.661457], [4.089307, 9.395574, 17.460665], [1.18103, 5.978484, 15.112422], [6.832524, 8.293391, 12.83653], [3.897331, 4.893783, 15.111957], [2.221043, 4.655583, 12.804175], [8.102879, 11.434371, 15.12003], [6.414981, 11.183675, 12.839546], [3.48146, 7.80151, 15.125531], [1.808895, 7.560027, 12.828581], [6.206978, 6.701116, 15.12931], [4.537198, 6.464311, 12.827637], [1.592638, 3.088605, 15.115535], [-0.084212, 2.839444, 12.834253], [5.792263, 9.612499, 15.137944], [4.108216, 9.37052, 12.837687], [1.152693, 6.020905, 10.475913], [6.829422, 8.355277, 8.20611], [3.93851, 4.895089, 10.477235], [2.22089, 4.654088, 8.306632], [8.090752, 11.433791, 10.496762], [4.967738, 3.479073, 8.231694], [3.493447, 7.773746, 10.51036], [1.867497, 7.621412, 8.226991], [6.226431, 6.737694, 10.510574], [4.592859, 6.435334, 8.21113], [1.57457, 3.043107, 10.478901], [7.16958, 5.404012, 8.225201], [5.756507, 9.617776, 10.513254], [4.049177, 9.335668, 8.209876], [2.862503, 6.223976, 21.062474]]}}, {"cell": "Σ7(0001) twist boundary with one B", "site": "interstitial, 6 neighbours at 2.15–2.22 Å and the next at 3.21", "energy_from_the_grain_eV": -0.051, "k_mesh": [5, 5, 1], "energy_eV": -210521.32613577755, "stress_GPa": [[-0.1724, -0.0454, -0.0946], [-0.0454, -0.1709, -0.1356], [-0.0946, -0.1356, -1.0374]], "total_site_moment_bohr_magnetons": 0.0, "start_made_by": "relaxation in the learned potential PET-MAD", "start_angstrom": {"symbols": ["Ti", "Ti", "Ti", "Ti", "Ti", "Ti", "Ti", "Ti", "Ti", "Ti", "Ti", "Ti", "Ti", "Ti", "Ti", "Ti", "Ti", "Ti", "Ti", "Ti", "Ti", "Ti", "Ti", "Ti", "Ti", "Ti", "Ti", "Ti", "Ti", "Ti", "Ti", "Ti", "Ti", "Ti", "Ti", "Ti", "Ti", "Ti", "Ti", "Ti", "Ti", "Ti", "Ti", "Ti", "Ti", "Ti", "Ti", "Ti", "Ti", "Ti", "Ti", "Ti", "Ti", "Ti", "Ti", "Ti", "Ti", "Ti", "Ti", "Ti", "Ti", "Ti", "Ti", "Ti", "Ti", "Ti", "Ti", "Ti", "Ti", "Ti", "Ti", "Ti", "Ti", "Ti", "Ti", "Ti", "Ti", "Ti", "Ti", "Ti", "Ti", "Ti", "Ti", "Ti", "B"], "cell": [[7.33775, 2.541871, 0.0], [1.46755, 7.625613, 0.0], [-0.807153, 4.109358, 27.962689]], "positions": [[-0.030772, 4.519812, 22.191392], [5.77244, 6.220336, 24.47798], [1.403049, 7.121066, 22.225772], [-0.084849, 6.183519, 24.449858], [2.790465, 9.536456, 22.165895], [1.316361, 8.751775, 24.487062], [2.753439, 4.514594, 22.192565], [2.823937, 11.250088, 24.47809], [4.335474, 6.954448, 22.177659], [2.815708, 6.192254, 24.469978], [5.753398, 9.586102, 22.277123], [4.242192, 8.704578, 24.436711], [7.188928, 12.184029, 22.192748], [5.738637, 11.315866, 24.452047], [-0.119449, 4.479079, 26.801896], [8.008467, 9.72115, 1.161114], [1.349212, 7.050162, 26.81049], [0.680351, 2.052215, 1.091877], [2.791108, 9.577996, 26.795061], [2.119137, 4.614523, 1.149968], [4.247977, 12.114317, 26.813549], [3.617872, 7.140502, 1.180804], [4.27495, 7.012083, 26.791552], [3.599521, 2.050197, 1.144864], [5.73541, 9.571075, 26.757281], [5.017664, 4.583202, 1.064434], [7.197865, 12.122403, 26.80327], [6.534818, 7.182342, 1.109378], [2.110239, 8.006954, 3.492175], [7.999849, 9.714189, 5.847493], [2.099798, 2.880959, 3.498404], [0.801745, 1.907545, 5.969286], [3.613175, 5.435236, 3.496445], [2.18114, 4.575062, 5.747455], [5.095581, 7.98233, 3.538226], [3.5833, 7.160946, 5.734722], [5.056504, 2.93152, 3.476458], [5.2119, 9.765969, 5.767912], [6.473012, 5.416311, 3.242467], [5.284925, 4.773112, 5.67724], [8.009262, 8.010706, 3.50055], [6.435747, 7.252911, 6.029846], [1.240429, 5.917566, 19.794903], [6.922881, 8.261545, 17.529653], [3.99903, 4.941041, 19.792984], [2.312777, 4.669917, 17.484369], [0.892652, 8.87383, 19.792351], [6.497019, 11.245647, 17.524901], [3.470908, 7.852876, 19.7673], [1.841294, 7.551554, 17.495135], [6.19097, 6.650751, 19.760512], [4.575742, 6.511315, 17.48679], [3.106076, 10.778527, 19.747691], [-0.02059, 2.847495, 17.500609], [5.852361, 9.623009, 19.691863], [4.142188, 9.390636, 17.516604], [1.259225, 6.002099, 15.16671], [6.925921, 8.339538, 12.897041], [3.979409, 4.924953, 15.165357], [2.32099, 4.686866, 12.860766], [8.170087, 11.458781, 15.16865], [6.504891, 11.226768, 12.882051], [3.548869, 7.833972, 15.175317], [1.90208, 7.605314, 12.881165], [6.279595, 6.74144, 15.177238], [4.615864, 6.502436, 12.876547], [1.673292, 3.114419, 15.159034], [0.002349, 2.877079, 12.894923], [5.869989, 9.644021, 15.198305], [4.206533, 9.399074, 12.892312], [1.286145, 6.046645, 10.559067], [6.977002, 8.426993, 8.365571], [4.07149, 4.945034, 10.505071], [2.353846, 4.685481, 8.376087], [8.179473, 11.459718, 10.542347], [5.115264, 3.544131, 8.166539], [3.604832, 7.826636, 10.549232], [1.964346, 7.644063, 8.265387], [6.305146, 6.789726, 10.59503], [4.672358, 6.504446, 8.219724], [1.677886, 3.088846, 10.546471], [7.305588, 5.499227, 8.36124], [5.859962, 9.704749, 10.554078], [4.176033, 9.378016, 8.257451], [0.415244, 3.623997, 4.783002]]}, "relaxed_by_dft_angstrom": {"symbols": ["Ti", "Ti", "Ti", "Ti", "Ti", "Ti", "Ti", "Ti", "Ti", "Ti", "Ti", "Ti", "Ti", "Ti", "Ti", "Ti", "Ti", "Ti", "Ti", "Ti", "Ti", "Ti", "Ti", "Ti", "Ti", "Ti", "Ti", "Ti", "Ti", "Ti", "Ti", "Ti", "Ti", "Ti", "Ti", "Ti", "Ti", "Ti", "Ti", "Ti", "Ti", "Ti", "Ti", "Ti", "Ti", "Ti", "Ti", "Ti", "Ti", "Ti", "Ti", "Ti", "Ti", "Ti", "Ti", "Ti", "Ti", "Ti", "Ti", "Ti", "Ti", "Ti", "Ti", "Ti", "Ti", "Ti", "Ti", "Ti", "Ti", "Ti", "Ti", "Ti", "Ti", "Ti", "Ti", "Ti", "Ti", "Ti", "Ti", "Ti", "Ti", "Ti", "Ti", "Ti", "B"], "cell": [[7.33775, 2.541871, 0.0], [1.46755, 7.625613, 0.0], [-0.807153, 4.109358, 27.962689]], "positions": [[-0.038494, 4.514591, 22.186435], [5.77648, 6.208251, 24.47676], [1.400501, 7.112421, 22.223432], [-0.090388, 6.18131, 24.451629], [2.790965, 9.53132, 22.165059], [1.322988, 8.743946, 24.487744], [2.751354, 4.51049, 22.192006], [2.82484, 11.25187, 24.472327], [4.330103, 6.958367, 22.192518], [2.81993, 6.187416, 24.467594], [5.751746, 9.583907, 22.26957], [4.257338, 8.711646, 24.440099], [7.180309, 12.178071, 22.193654], [5.743497, 11.304974, 24.458112], [-0.113254, 4.485578, 26.795519], [8.018876, 9.71613, 1.149521], [1.356862, 7.044625, 26.806639], [0.702259, 2.058772, 1.12117], [2.801683, 9.577849, 26.78522], [2.147627, 4.62285, 1.144337], [4.268692, 12.112173, 26.804559], [3.631699, 7.150515, 1.149432], [4.283306, 7.018717, 26.782307], [3.629042, 2.063098, 1.132781], [5.750249, 9.576513, 26.765921], [5.055984, 4.58804, 1.071459], [7.21048, 12.122218, 26.802324], [6.552953, 7.178186, 1.142885], [2.120627, 7.987658, 3.459559], [7.981563, 9.726849, 5.869666], [2.158083, 2.870846, 3.476531], [0.829727, 1.904048, 5.976024], [3.640958, 5.457373, 3.465607], [2.23439, 4.571779, 5.774874], [5.104236, 7.997612, 3.510325], [3.593012, 7.16387, 5.743196], [5.066224, 2.938389, 3.459458], [5.259245, 9.687315, 5.822209], [6.498589, 5.414405, 3.298252], [5.200328, 4.722846, 5.743812], [8.019669, 8.022625, 3.483265], [6.450075, 7.165036, 6.048529], [1.241443, 5.93072, 19.794745], [6.924772, 8.272427, 17.524269], [4.007973, 4.952385, 19.792863], [2.315229, 4.679864, 17.483486], [0.899432, 8.883397, 19.791821], [6.501676, 11.253305, 17.519806], [3.480827, 7.863267, 19.772708], [1.844124, 7.561226, 17.496589], [6.199532, 6.664252, 19.754947], [4.579754, 6.521585, 17.484298], [3.105473, 10.794247, 19.757489], [-0.01996, 2.852564, 17.502713], [5.854417, 9.637713, 19.688836], [4.142969, 9.403201, 17.513687], [1.253377, 6.011501, 15.164393], [6.90796, 8.342513, 12.891899], [3.972935, 4.931169, 15.167265], [2.306517, 4.6912, 12.862246], [8.165003, 11.463946, 15.167772], [6.487345, 11.232315, 12.885285], [3.54144, 7.840796, 15.17522], [1.886292, 7.610545, 12.875004], [6.273695, 6.746157, 15.174389], [4.598087, 6.509426, 12.873707], [1.664498, 3.120926, 15.158836], [-0.017939, 2.882179, 12.886472], [5.862304, 9.650349, 15.195636], [4.190844, 9.405487, 12.88739], [1.260891, 6.04098, 10.559571], [6.943681, 8.427761, 8.337759], [4.03573, 4.950582, 10.516664], [2.32197, 4.674653, 8.3726], [8.146868, 11.455006, 10.540453], [5.0663, 3.536629, 8.198171], [3.579354, 7.828257, 10.550973], [1.93648, 7.636639, 8.266249], [6.275332, 6.79211, 10.590014], [4.640664, 6.490882, 8.20841], [1.656491, 3.091606, 10.548143], [7.272263, 5.461241, 8.343686], [5.834, 9.707821, 10.557177], [4.130033, 9.363535, 8.25074], [0.532505, 3.669234, 4.749778]]}}, {"cell": "Σ7(0001) twist boundary with one B", "site": "interstitial, 6 neighbours at 2.16 Å and the next at 3.58", "energy_from_the_grain_eV": 0.089, "k_mesh": [5, 5, 1], "energy_eV": -210521.18860713052, "stress_GPa": [[-0.2133, 0.0573, 0.0638], [0.0573, -0.2785, 0.0172], [0.0638, 0.0172, -1.0001]], "total_site_moment_bohr_magnetons": 0.0, "start_made_by": "relaxation in the learned potential PET-MAD", "start_angstrom": {"symbols": ["Ti", "Ti", "Ti", "Ti", "Ti", "Ti", "Ti", "Ti", "Ti", "Ti", "Ti", "Ti", "Ti", "Ti", "Ti", "Ti", "Ti", "Ti", "Ti", "Ti", "Ti", "Ti", "Ti", "Ti", "Ti", "Ti", "Ti", "Ti", "Ti", "Ti", "Ti", "Ti", "Ti", "Ti", "Ti", "Ti", "Ti", "Ti", "Ti", "Ti", "Ti", "Ti", "Ti", "Ti", "Ti", "Ti", "Ti", "Ti", "Ti", "Ti", "Ti", "Ti", "Ti", "Ti", "Ti", "Ti", "Ti", "Ti", "Ti", "Ti", "Ti", "Ti", "Ti", "Ti", "Ti", "Ti", "Ti", "Ti", "Ti", "Ti", "Ti", "Ti", "Ti", "Ti", "Ti", "Ti", "Ti", "Ti", "Ti", "Ti", "Ti", "Ti", "Ti", "Ti", "B"], "cell": [[7.33775, 2.541871, 0.0], [1.46755, 7.625613, 0.0], [-0.807153, 4.109358, 27.962689]], "positions": [[0.019165, 4.522592, 22.16151], [5.84044, 6.285414, 24.459256], [1.468927, 7.148293, 22.172995], [-0.012229, 6.197107, 24.415619], [2.850137, 9.556649, 22.159356], [1.388586, 8.783252, 24.452174], [2.783146, 4.52924, 22.182035], [2.883126, 11.275013, 24.501185], [4.381255, 6.990945, 22.1749], [2.907623, 6.193019, 24.450784], [5.817166, 9.602827, 22.254143], [4.271931, 8.726432, 24.42439], [7.232348, 12.216476, 22.159551], [5.79775, 11.345504, 24.42011], [-0.044976, 4.525692, 26.819953], [8.076991, 9.736591, 1.18855], [1.444109, 7.054663, 26.730381], [0.755183, 2.06525, 1.281919], [2.869401, 9.605268, 26.834768], [2.248276, 4.672724, 1.314795], [4.339513, 12.143965, 26.831782], [3.681802, 7.195981, 1.187016], [4.350213, 7.066302, 26.821488], [3.692502, 2.118319, 1.176722], [5.78374, 9.589558, 26.693709], [5.162614, 4.657014, 1.173736], [7.276833, 12.197032, 26.726585], [6.587907, 7.207619, 1.278123], [2.191575, 7.97687, 3.549248], [8.01285, 9.739691, 5.846994], [2.234265, 2.91678, 3.588394], [0.799667, 2.045808, 5.848952], [3.760085, 5.535851, 3.584114], [2.21485, 4.659455, 5.754361], [5.124391, 8.069265, 3.557719], [3.650761, 7.271338, 5.833603], [5.14889, 2.98727, 3.507318], [5.24887, 9.733042, 5.826469], [6.64343, 5.479031, 3.55633], [5.181878, 4.705635, 5.849148], [8.044244, 8.065176, 3.592885], [6.56309, 7.113988, 5.835509], [1.193681, 5.914686, 19.761611], [6.869061, 8.247593, 17.501155], [3.974308, 4.93747, 19.76464], [2.265762, 4.649344, 17.464169], [0.852801, 8.864109, 19.744183], [6.447742, 11.22606, 17.500513], [3.429813, 7.831394, 19.763892], [1.795759, 7.530495, 17.46361], [6.158001, 6.652194, 19.743655], [4.527775, 6.494208, 17.464845], [3.057486, 10.791942, 19.7473], [-0.067345, 2.834033, 17.476673], [5.800858, 9.614986, 19.66818], [4.082363, 9.371903, 17.500453], [1.191249, 5.970673, 15.140172], [6.840767, 8.291609, 12.868332], [3.911435, 4.896963, 15.140963], [2.230706, 4.650274, 12.831064], [8.106133, 11.428793, 15.143316], [6.422337, 11.177794, 12.869923], [3.486515, 7.803866, 15.153085], [1.817101, 7.555077, 12.857154], [6.214915, 6.707205, 15.15135], [4.5455, 6.458417, 12.855418], [1.609678, 3.084489, 15.138581], [-0.074118, 2.833491, 12.865188], [5.801311, 9.612009, 15.17744], [4.120581, 9.36532, 12.86754], [1.162954, 6.01469, 10.507348], [6.838335, 8.347597, 8.246893], [3.949654, 4.890379, 10.508051], [2.231157, 4.647297, 8.340324], [8.099361, 11.428249, 10.531831], [4.97453, 3.470339, 8.261204], [3.504242, 7.768074, 10.543659], [1.874015, 7.610089, 8.264849], [6.236257, 6.731787, 10.544893], [4.602202, 6.430888, 8.244612], [1.584274, 3.036222, 10.507991], [7.179215, 5.398174, 8.264321], [5.766255, 9.612939, 10.544335], [4.057708, 9.324812, 8.243864], [0.750709, 3.805527, 0.022907]]}, "relaxed_by_dft_angstrom": {"symbols": ["Ti", "Ti", "Ti", "Ti", "Ti", "Ti", "Ti", "Ti", "Ti", "Ti", "Ti", "Ti", "Ti", "Ti", "Ti", "Ti", "Ti", "Ti", "Ti", "Ti", "Ti", "Ti", "Ti", "Ti", "Ti", "Ti", "Ti", "Ti", "Ti", "Ti", "Ti", "Ti", "Ti", "Ti", "Ti", "Ti", "Ti", "Ti", "Ti", "Ti", "Ti", "Ti", "Ti", "Ti", "Ti", "Ti", "Ti", "Ti", "Ti", "Ti", "Ti", "Ti", "Ti", "Ti", "Ti", "Ti", "Ti", "Ti", "Ti", "Ti", "Ti", "Ti", "Ti", "Ti", "Ti", "Ti", "Ti", "Ti", "Ti", "Ti", "Ti", "Ti", "Ti", "Ti", "Ti", "Ti", "Ti", "Ti", "Ti", "Ti", "Ti", "Ti", "Ti", "Ti", "B"], "cell": [[7.33775, 2.541871, 0.0], [1.46755, 7.625613, 0.0], [-0.807153, 4.109358, 27.962689]], "positions": [[0.019145, 4.523201, 22.147547], [5.834931, 6.295282, 24.448499], [1.465766, 7.150514, 22.187113], [0.000914, 6.183752, 24.42954], [2.83967, 9.555288, 22.151422], [1.3822, 8.789788, 24.468494], [2.773358, 4.527159, 22.169478], [2.886678, 11.269349, 24.485612], [4.374353, 6.983029, 22.150705], [2.923498, 6.19634, 24.433487], [5.811759, 9.59756, 22.268482], [4.264651, 8.711744, 24.41776], [7.221768, 12.219211, 22.161258], [5.78993, 11.351245, 24.426606], [-0.040663, 4.529611, 26.79894], [8.072679, 9.732672, 1.209563], [1.47019, 7.056267, 26.722799], [0.753794, 2.048997, 1.285882], [2.873945, 9.612041, 26.818069], [2.244493, 4.666357, 1.328361], [4.340269, 12.151035, 26.812875], [3.674957, 7.191717, 1.206126], [4.357059, 7.070565, 26.802378], [3.691747, 2.111247, 1.195628], [5.787523, 9.595926, 26.680142], [5.158071, 4.650242, 1.190435], [7.278222, 12.213285, 26.722621], [6.561825, 7.206016, 1.285705], [2.197084, 7.967001, 3.560005], [8.012871, 9.739082, 5.860957], [2.242086, 2.911037, 3.581898], [0.810248, 2.043072, 5.847246], [3.767364, 5.550538, 3.590744], [2.220257, 4.664723, 5.740021], [5.108517, 8.065943, 3.575017], [3.657663, 7.279254, 5.857799], [5.145338, 2.992934, 3.522892], [5.258658, 9.735124, 5.839026], [6.649816, 5.472495, 3.54001], [5.192346, 4.706995, 5.857082], [8.031102, 8.078531, 3.578964], [6.56625, 7.111768, 5.821391], [1.198141, 5.91631, 19.772956], [6.871656, 8.247663, 17.502162], [3.976473, 4.934727, 19.767319], [2.265696, 4.651648, 17.463972], [0.859521, 8.864794, 19.759623], [6.449892, 11.224586, 17.503646], [3.435423, 7.837995, 19.752542], [1.793925, 7.529691, 17.465522], [6.158911, 6.645118, 19.742948], [4.528266, 6.492473, 17.461072], [3.057738, 10.791832, 19.74376], [-0.066544, 2.8277, 17.480817], [5.80511, 9.61352, 19.677416], [4.090836, 9.374003, 17.497158], [1.191697, 5.969799, 15.141398], [6.840319, 8.292483, 12.867106], [3.910883, 4.893651, 15.142009], [2.229985, 4.652272, 12.829169], [8.105186, 11.425819, 15.144938], [6.422559, 11.178389, 12.86867], [3.484052, 7.802384, 15.153456], [1.817594, 7.556155, 12.854891], [6.214422, 6.706127, 15.153613], [4.547963, 6.459899, 12.855048], [1.609456, 3.083894, 15.139834], [-0.07317, 2.836464, 12.863566], [5.802031, 9.610011, 15.179335], [4.121133, 9.368632, 12.866495], [1.160359, 6.01462, 10.506341], [6.833874, 8.345973, 8.235548], [3.94118, 4.888279, 10.511346], [2.226906, 4.648762, 8.331088], [8.098559, 11.434582, 10.527687], [4.974277, 3.470451, 8.264744], [3.50375, 7.769809, 10.547431], [1.873105, 7.617165, 8.265556], [6.238091, 6.732591, 10.542982], [4.596592, 6.424288, 8.255962], [1.582124, 3.037696, 10.504858], [7.172495, 5.397489, 8.248881], [5.76632, 9.610635, 10.544531], [4.055543, 9.327556, 8.241185], [0.750709, 3.805527, 0.022907]]}}, {"cell": "Σ7(0001) twist boundary with one B", "site": "in place of one Ti, with the grains slid, 9 neighbours at 2.29–3.10 Å and the next at 3.91", "energy_from_the_grain_eV": 0.859, "k_mesh": [5, 5, 1], "energy_eV": -208016.05046942117, "stress_GPa": [[1.401, 0.2763, 0.1272], [0.2763, 1.0016, -0.242], [0.1272, -0.242, 0.8564]], "total_site_moment_bohr_magnetons": 0.0, "start_made_by": "relaxation in the learned potential PET-MAD", "start_angstrom": {"symbols": ["Ti", "Ti", "Ti", "Ti", "Ti", "Ti", "Ti", "Ti", "Ti", "Ti", "Ti", "Ti", "Ti", "Ti", "Ti", "Ti", "Ti", "Ti", "Ti", "Ti", "Ti", "Ti", "Ti", "Ti", "Ti", "Ti", "Ti", "Ti", "Ti", "Ti", "Ti", "Ti", "Ti", "Ti", "Ti", "Ti", "Ti", "Ti", "Ti", "Ti", "Ti", "Ti", "Ti", "Ti", "Ti", "Ti", "Ti", "Ti", "B", "Ti", "Ti", "Ti", "Ti", "Ti", "Ti", "Ti", "Ti", "Ti", "Ti", "Ti", "Ti", "Ti", "Ti", "Ti", "Ti", "Ti", "Ti", "Ti", "Ti", "Ti", "Ti", "Ti", "Ti", "Ti", "Ti", "Ti", "Ti", "Ti", "Ti", "Ti", "Ti", "Ti", "Ti", "Ti"], "cell": [[7.33775, 2.541871, 0.0], [1.46755, 7.625613, 0.0], [-0.807153, 4.109358, 27.962689]], "positions": [[-0.528931, 5.013235, 22.226646], [5.327335, 6.69412, 24.414329], [0.971523, 7.45454, 22.333294], [-0.469198, 6.612839, 24.519682], [2.303129, 10.023546, 22.219994], [0.943412, 9.202156, 24.541898], [2.50013, 4.845764, 22.236181], [2.428465, 11.717775, 24.484566], [3.864228, 7.476564, 21.406487], [2.481555, 6.621046, 24.415677], [5.404778, 10.027957, 22.181105], [3.839471, 9.144323, 24.38596], [6.903873, 12.637895, 22.243469], [5.371849, 11.711568, 24.509517], [-0.500916, 4.906047, 26.830097], [7.633857, 10.135207, 1.159537], [0.968918, 7.479375, 26.84254], [0.314101, 2.506626, 1.168952], [2.457339, 10.019255, 26.828212], [1.777867, 5.068149, 1.186745], [3.889447, 12.576056, 26.823041], [3.250528, 7.589982, 1.16912], [3.897664, 7.487427, 26.741693], [3.248165, 2.524591, 1.147725], [5.359493, 9.999288, 26.796077], [4.72051, 5.048672, 1.155378], [6.824329, 12.576551, 26.829007], [6.184358, 7.579961, 1.16025], [1.804586, 8.409702, 3.518514], [7.759292, 10.061686, 5.808685], [1.776531, 3.351782, 3.533281], [0.29767, 2.502816, 5.729744], [3.282166, 5.881264, 3.538219], [1.74634, 5.105683, 5.834874], [4.719783, 8.461785, 3.485471], [3.365806, 7.574522, 5.784896], [4.749816, 3.341362, 3.492903], [4.746586, 10.194701, 5.767851], [6.158439, 5.879247, 3.522], [4.680667, 4.914271, 5.848163], [7.627366, 8.430551, 3.51752], [6.099674, 7.569048, 5.785468], [1.842719, 5.757754, 19.750688], [7.376286, 7.832151, 17.557455], [4.278943, 4.235371, 19.921219], [2.684304, 4.22748, 17.529033], [1.252407, 8.486695, 19.815131], [6.890557, 10.795774, 17.577937], [3.491929, 7.973614, 19.126519], [2.27841, 7.115941, 17.422831], [6.866156, 6.199847, 19.851853], [4.864751, 6.209582, 17.905685], [3.59695, 10.225441, 19.803808], [0.397414, 2.327763, 17.556812], [6.042333, 8.87649, 19.74458], [4.607898, 8.915212, 17.424783], [1.62684, 5.523678, 15.140907], [7.276272, 7.881173, 12.898574], [4.379541, 4.508992, 15.268299], [2.705782, 4.238697, 12.868794], [8.559024, 11.021102, 15.160785], [6.86261, 10.789037, 12.891925], [3.967764, 7.354175, 15.206202], [2.258302, 7.148292, 12.875075], [6.625949, 6.289362, 15.269057], [4.9989, 6.048681, 12.925263], [2.046156, 2.66804, 15.180908], [0.381593, 2.457389, 12.898274], [6.294994, 9.238713, 15.194027], [4.564325, 8.954254, 12.883984], [1.612891, 5.565874, 10.537623], [7.342855, 7.916296, 8.231566], [4.390407, 4.542657, 10.541901], [2.750414, 4.214033, 8.243986], [8.522227, 11.025715, 10.537975], [5.314195, 3.221894, 8.251865], [3.908674, 7.40483, 10.553622], [2.151775, 7.124471, 8.271294], [6.662223, 6.340997, 10.543958], [4.979294, 6.201709, 8.250522], [2.078443, 2.64104, 10.517583], [7.711292, 4.976074, 8.367915], [6.238775, 9.22115, 10.530131], [4.598283, 8.888031, 8.199752]]}, "relaxed_by_dft_angstrom": {"symbols": ["Ti", "Ti", "Ti", "Ti", "Ti", "Ti", "Ti", "Ti", "Ti", "Ti", "Ti", "Ti", "Ti", "Ti", "Ti", "Ti", "Ti", "Ti", "Ti", "Ti", "Ti", "Ti", "Ti", "Ti", "Ti", "Ti", "Ti", "Ti", "Ti", "Ti", "Ti", "Ti", "Ti", "Ti", "Ti", "Ti", "Ti", "Ti", "Ti", "Ti", "Ti", "Ti", "Ti", "Ti", "Ti", "Ti", "Ti", "Ti", "B", "Ti", "Ti", "Ti", "Ti", "Ti", "Ti", "Ti", "Ti", "Ti", "Ti", "Ti", "Ti", "Ti", "Ti", "Ti", "Ti", "Ti", "Ti", "Ti", "Ti", "Ti", "Ti", "Ti", "Ti", "Ti", "Ti", "Ti", "Ti", "Ti", "Ti", "Ti", "Ti", "Ti", "Ti", "Ti"], "cell": [[7.33775, 2.541871, 0.0], [1.46755, 7.625613, 0.0], [-0.807153, 4.109358, 27.962689]], "positions": [[-0.511401, 5.036301, 22.270616], [5.302949, 6.677623, 24.382075], [0.933456, 7.513283, 22.241782], [-0.478744, 6.649702, 24.544537], [2.284569, 10.05873, 22.270249], [0.912599, 9.207966, 24.529672], [2.439807, 4.821441, 22.216369], [2.437395, 11.724749, 24.519825], [3.868647, 7.496504, 21.442906], [2.468633, 6.668997, 24.357138], [5.419074, 10.049818, 22.164152], [3.893491, 9.13814, 24.360869], [6.852088, 12.683656, 22.167057], [5.363115, 11.717775, 24.512017], [-0.514388, 4.911071, 26.839489], [7.638748, 10.130815, 1.145062], [0.974405, 7.471658, 26.8298], [0.316886, 2.511894, 1.180624], [2.476607, 10.014508, 26.824173], [1.781588, 5.066419, 1.158785], [3.898365, 12.599517, 26.811011], [3.254904, 7.596926, 1.161695], [3.899971, 7.491052, 26.716995], [3.262431, 2.529025, 1.139418], [5.359422, 10.013372, 26.798325], [4.726257, 5.040283, 1.142762], [6.830567, 12.57893, 26.812272], [6.175207, 7.584739, 1.161083], [1.79286, 8.395628, 3.533967], [7.705518, 10.06369, 5.804453], [1.814289, 3.37147, 3.526574], [0.320457, 2.502355, 5.718117], [3.260404, 5.886084, 3.514657], [1.760589, 5.107981, 5.805833], [4.722451, 8.462937, 3.492452], [3.339968, 7.574276, 5.782285], [4.750788, 3.342226, 3.491814], [4.749898, 10.180721, 5.799998], [6.155657, 5.907853, 3.532137], [4.675039, 4.962594, 5.797748], [7.638309, 8.412231, 3.501602], [6.127799, 7.578038, 5.826449], [1.911942, 5.742768, 19.760664], [7.34467, 7.831457, 17.537244], [4.313945, 4.147177, 19.877264], [2.648453, 4.210258, 17.541698], [1.248506, 8.49009, 19.817134], [6.912595, 10.741198, 17.538198], [3.484963, 7.921083, 19.165337], [2.276974, 7.104003, 17.397313], [6.933282, 6.245072, 19.918836], [4.845469, 6.226401, 18.007133], [3.593618, 10.185482, 19.887996], [0.359928, 2.342697, 17.535905], [6.077631, 8.846473, 19.797428], [4.616838, 8.949227, 17.438208], [1.608423, 5.524874, 15.151085], [7.273975, 7.864895, 12.896974], [4.368049, 4.503736, 15.294809], [2.718414, 4.228552, 12.893116], [8.563706, 11.019194, 15.143738], [6.867639, 10.794711, 12.888046], [3.99008, 7.338309, 15.241471], [2.261504, 7.14317, 12.870982], [6.624708, 6.272726, 15.267178], [4.991556, 6.043753, 12.937606], [2.033359, 2.657364, 15.200307], [0.383093, 2.459318, 12.865297], [6.280306, 9.232217, 15.184836], [4.553173, 8.955189, 12.88114], [1.637957, 5.552747, 10.559476], [7.343504, 7.93286, 8.269024], [4.371896, 4.521936, 10.558595], [2.735393, 4.23071, 8.232219], [8.537277, 10.99749, 10.512191], [5.317695, 3.191387, 8.263976], [3.913038, 7.398227, 10.55984], [2.197722, 7.116586, 8.231959], [6.640385, 6.335539, 10.530653], [4.98351, 6.144746, 8.24992], [2.089102, 2.674415, 10.514402], [7.71129, 4.979662, 8.331965], [6.234797, 9.218325, 10.537855], [4.581817, 8.895405, 8.237008]]}}], "run_times": ["r²SCAN lattice constants in the DFT code (2 atoms): 86 s on 16 vCPUs (Intel Xeon).", "r²SCAN equation of state in the DFT code (2 atoms): 23 s on 16 vCPUs (Intel Xeon).", "vibrations with the learned potential PET-MAD (96 atoms): 45 s on 16 vCPUs (AMD EPYC).", "search for sites, and vibrations, with the learned potential PET-MAD, 4 runs (84 to 112 atoms): 243 to 584 s each on 16 vCPUs (AMD EPYC, Intel Xeon).", "r²SCAN relaxation, 17 runs (84 to 113 atoms): 31 to 2,020 s each on 16 vCPUs (AMD EPYC, Intel Xeon).", "r²SCAN relaxation (97 atoms): 2,596 s on 60 vCPUs (Intel Xeon).", "search for the boundary's structure with the learned potential PET-MAD, 3 runs (84 to 112 atoms): 113 to 236 s each on 16 vCPUs (AMD EPYC, Intel Xeon)."]}